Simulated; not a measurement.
{"material": "O in Ni at 700 K", "family": "solutes at the grain boundaries of a chip's metals", "design": {"metal": "Ni", "solute": "O", "kelvin": 700}, "subject": "A solute's segregation to high-angle grain boundaries of a metal", "method": "The DFT code: r²SCAN with PAW at 420 eV and Gaussian smearing of 0.2 eV, extrapolated to none, with spin where the host is Ni, and a starting spin on solutes that may keep one. One solute lies in a cube of 108 atoms, or at one of three high-angle boundaries in a periodic bicrystal of 88 to 100. The learned potential PET-OMat (or PET-MAD, for O and F in Ni) picks up to four sites at each, and DFT relaxes them. The boundaries' widths, the harmonic vibrations and the thermal expansion come from such a potential. White and Coghlan's isotherm combines the sites. Each energy is corrected, from DFT's stress, for the strain that the cell would release if the grain could swell or the boundary widen. The boundary's stiffness is the potential's.", "check_against_measurements": {"summary": "Fourteen pairs, eleven in Cu or Ni and one each in Al, Pt and Nb, were compared with tracer diffusion, Auger spectra, microanalysis and boundary energies (among them Divinski and co-workers' on Ag, Bi, Ge and Ni in Cu), whose methods can differ by 0.3 eV, and by 0.9 for Fe in Cu. The change between two solutes, which was tested only in Cu and Ni, was 0.28 eV off, against 0.46 for predicting no change (in Cu alone, 0.27 against 0.34), with 17 of 18 large changes in the right direction, and our values were on average 0.2 eV too strong, and up to 0.5, or 0.7 for Co in Nb, a metal that isn't offered because one of our boundaries in it is unsound. The measured values were about 0.6 of ours, so the error grows with the strength, and none stronger than −1.1 eV was checked outside Fe. In Fe, which isn't offered, ten pairs did worse than predicting no change (0.55 against 0.35). Six more pairs, whose measurements are probably only bounds, came out 0.2 to 0.7 eV stronger than those, and nothing checks a solute in Ag, the deepest site or the added volume. The clean boundaries' energies, which the reports print, failed a check against hot metals (0.92 J/m² in Cu, against 0.63).", "properties": {"free energy of segregation to the boundaries": {"bar": "missed, with an error in a change of 0.28 eV on the fourteen pairs that we picked after seeing the measurements and before calculating, which is just at the bar and beats the 0.46 of predicting no change, and of 0.47 eV, with 12 of 18 large changes in the right direction, under the rules as first written, where predicting no change gives 0.39", "least_change_taken_as_resolved": "0.55 eV"}}, "failed": {"a clean boundary's energy": "an error in a change of 0.60 in the logarithm, against a bar of 0.30 and 0.50 for predicting no change"}}, "limits": "Three ordered boundaries stand for a polycrystal's. The sites fill independently, so solutes neither attract nor repel one another, beyond their own images 7 to 10 Å away. Whether the solute would dissolve or precipitate isn't tested. A site is set aside if the boundary rebuilds around it and stays so without the solute. In the small cell one grain can slide about 1 Å towards a solute. Such sites are kept, and their number is rough. A solute with no preference comes out near −0.05 eV, since the sites that are counted can make several monolayers. A solute with spin starts from one state in each cell, and no lower one is sought. In test cells of non-magnetic metals, of which only Cu's had a grain boundary, other starts lowered none by more than 0.13 eV, except Co in Au (0.7 eV).", "values": [{"property": "volume that one dissolved atom adds", "value": 12.342, "unit": "Å³"}, {"property": "free energy of segregation to the boundaries", "value": -1.43, "unit": "eV"}, {"property": "segregation energy at the deepest site that was calculated", "value": -1.776, "unit": "eV"}], "free_energy_of_segregation_eV_by_kelvin": {"400": -1.547, "500": -1.494, "600": -1.457, "700": -1.43, "800": -1.407, "900": -1.386}, "report": "Ni is fcc here, with a = 3.478 Å and a bulk modulus of 220 GPa, and is ferromagnetic, with 0.80 µB an atom.\nIn the grain, O (interstitial, 4 neighbours at 1.77 Å and the next at 2.92) changes the volume by +12.34 Å³, or +117% of one Ni atom's. The learned potential PET-MAD relaxed that cell, and r²SCAN relaxed it further.\nAnother site there (interstitial, 6 neighbours at 1.88 Å and the next at 3.05, +0.2 µB) is 0.13 eV higher.\nAnother site there (in place of one Ni, 3 neighbours at 1.86 Å and the next at 2.64) is 0.24 eV higher.\nThe energy to move one O from the grain to each site, without vibrations, so that a negative one attracts it. The learned potential PET-MAD picked and first relaxed these sites, and r²SCAN in the DFT code relaxed them further wherever its forces asked for that. A site's number names a place in that clean boundary, and is the same for every solute in this metal. Its count can take in other sites that are nearly alike.\n  Σ5(210) tilt, clean 1.42 J/m² at 0 K:\n    -1.78 eV, counted as 14.8 sites/nm² (interstitial, 5 neighbours at 1.86–1.95 Å and the next at 2.92, +0.2 µB)\n    -1.28 eV, counted as 7.4 sites/nm² (interstitial, 6 neighbours at 1.94–1.97 Å and the next at 3.17, +0.2 µB)\n    -1.28 eV, counted as 7.4 sites/nm² (in place of one Ni, 0.6 Å from site 1, with like sites only 2.18 Å apart, 4 neighbours at 1.88–1.98 Å and the next at 2.62, +0.2 µB)\n    -1.07 eV, counted as 14.8 sites/nm² (interstitial, 5 neighbours at 1.83–2.31 Å and the next at 2.89)\n  Σ9(221) tilt, clean 1.30 J/m² at 0 K:\n    -1.34 eV, counted as 11.0 sites/nm² (interstitial, with like sites only 2.46 Å apart, 6 neighbours at 1.94–2.07 Å and the next at 2.64, +0.2 µB)\n    -1.32 eV, counted as 11.0 sites/nm² (interstitial, with like sites only 2.46 Å apart, 5 neighbours at 1.87–1.92 Å and the next at 2.81, +0.2 µB)\n    -1.20 eV, counted as 11.0 sites/nm² (interstitial, with like sites only 2.46 Å apart, 4 neighbours at 1.80–1.83 Å and the next at 2.73)\n    -0.85 eV, counted as 11.0 sites/nm² (in place of one Ni, 0.8 Å from site 1, with like sites only 2.46 Å apart, 4 neighbours at 1.86–1.98 Å and the next at 2.61)\n  Σ5(100) twist, clean 1.24 J/m² at 0 K:\n    -1.34 eV, counted as 26.4 sites/nm² (interstitial, with like sites only 2.08 Å apart, 4 neighbours at 1.84–1.86 Å and the next at 2.56)\n    -1.27 eV, counted as 13.2 sites/nm² (interstitial, with like sites only 2.21 Å apart, 6 neighbours at 1.91–2.04 Å and the next at 2.59, +0.2 µB)\n    -1.20 eV, counted as 6.6 sites/nm² (interstitial, 4 neighbours at 1.79 Å and the next at 2.94, +0.2 µB)\n    -0.95 eV, counted as 26.4 sites/nm² (in place of one Ni, 1.1 Å from site 1, with like sites only 2.27 Å apart, 4 neighbours at 1.90–1.97 Å and the next at 2.63, +0.2 µB)\nTo the three boundaries together, at 700 K and a quarter of a monolayer, the free energy of segregation is -1.43 eV. It would be -1.51 without the vibrations and thermal expansion, which are the learned potential's, on the structures that it relaxed.", "cells": [{"cell": "clean grain", "dft_version": "0.2.0", "k_mesh": [6, 6, 6], "energy_eV": -631290.782181443, "stress_GPa": [[-0.0694, 0.0, 0.0], [0.0, -0.0694, -0.0], [0.0, -0.0, -0.0694]], "total_site_moment_bohr_magnetons": 86.29, "start_made_by": "the ideal lattice", "start_angstrom": {"symbols": ["Ni", "Ni", "Ni", "Ni", "Ni", "Ni", "Ni", "Ni", "Ni", "Ni", "Ni", "Ni", "Ni", "Ni", "Ni", "Ni", "Ni", "Ni", "Ni", "Ni", "Ni", "Ni", "Ni", "Ni", "Ni", "Ni", "Ni", "Ni", "Ni", "Ni", "Ni", "Ni", "Ni", "Ni", "Ni", "Ni", "Ni", "Ni", "Ni", "Ni", "Ni", "Ni", "Ni", "Ni", "Ni", "Ni", "Ni", "Ni", "Ni", "Ni", "Ni", "Ni", "Ni", "Ni", "Ni", "Ni", "Ni", "Ni", "Ni", "Ni", "Ni", "Ni", "Ni", "Ni", "Ni", "Ni", "Ni", "Ni", "Ni", "Ni", "Ni", "Ni", "Ni", "Ni", "Ni", "Ni", "Ni", "Ni", "Ni", "Ni", "Ni", "Ni", "Ni", "Ni", "Ni", "Ni", "Ni", "Ni", "Ni", "Ni", "Ni", "Ni", "Ni", "Ni", "Ni", "Ni", "Ni", "Ni", "Ni", "Ni", "Ni", "Ni", "Ni", "Ni", "Ni", "Ni", "Ni", "Ni"], "cell": [[10.4352, 0.0, 0.0], [0.0, 10.4352, 0.0], [0.0, 0.0, 10.4352]], "positions": [[0.0, 0.0, 0.0], [0.0, 1.7392, 1.7392], [1.7392, 0.0, 1.7392], [1.7392, 1.7392, 0.0], [0.0, 0.0, 3.4784], [0.0, 1.7392, 5.2176], [1.7392, 0.0, 5.2176], [1.7392, 1.7392, 3.4784], [0.0, 0.0, 6.9568], [0.0, 1.7392, 8.696], [1.7392, 0.0, 8.696], [1.7392, 1.7392, 6.9568], [0.0, 3.4784, 0.0], [0.0, 5.2176, 1.7392], [1.7392, 3.4784, 1.7392], [1.7392, 5.2176, 0.0], [0.0, 3.4784, 3.4784], [0.0, 5.2176, 5.2176], [1.7392, 3.4784, 5.2176], [1.7392, 5.2176, 3.4784], [0.0, 3.4784, 6.9568], [0.0, 5.2176, 8.696], [1.7392, 3.4784, 8.696], [1.7392, 5.2176, 6.9568], [0.0, 6.9568, 0.0], [0.0, 8.696, 1.7392], [1.7392, 6.9568, 1.7392], [1.7392, 8.696, 0.0], [0.0, 6.9568, 3.4784], [0.0, 8.696, 5.2176], [1.7392, 6.9568, 5.2176], [1.7392, 8.696, 3.4784], [0.0, 6.9568, 6.9568], [0.0, 8.696, 8.696], [1.7392, 6.9568, 8.696], [1.7392, 8.696, 6.9568], [3.4784, 0.0, 0.0], [3.4784, 1.7392, 1.7392], [5.2176, 0.0, 1.7392], [5.2176, 1.7392, 0.0], [3.4784, 0.0, 3.4784], [3.4784, 1.7392, 5.2176], [5.2176, 0.0, 5.2176], [5.2176, 1.7392, 3.4784], [3.4784, 0.0, 6.9568], [3.4784, 1.7392, 8.696], [5.2176, 0.0, 8.696], [5.2176, 1.7392, 6.9568], [3.4784, 3.4784, 0.0], [3.4784, 5.2176, 1.7392], [5.2176, 3.4784, 1.7392], [5.2176, 5.2176, 0.0], [3.4784, 3.4784, 3.4784], [3.4784, 5.2176, 5.2176], [5.2176, 3.4784, 5.2176], [5.2176, 5.2176, 3.4784], [3.4784, 3.4784, 6.9568], [3.4784, 5.2176, 8.696], [5.2176, 3.4784, 8.696], [5.2176, 5.2176, 6.9568], [3.4784, 6.9568, 0.0], [3.4784, 8.696, 1.7392], [5.2176, 6.9568, 1.7392], [5.2176, 8.696, 0.0], [3.4784, 6.9568, 3.4784], [3.4784, 8.696, 5.2176], [5.2176, 6.9568, 5.2176], [5.2176, 8.696, 3.4784], [3.4784, 6.9568, 6.9568], [3.4784, 8.696, 8.696], [5.2176, 6.9568, 8.696], [5.2176, 8.696, 6.9568], [6.9568, 0.0, 0.0], [6.9568, 1.7392, 1.7392], [8.696, 0.0, 1.7392], [8.696, 1.7392, 0.0], [6.9568, 0.0, 3.4784], [6.9568, 1.7392, 5.2176], [8.696, 0.0, 5.2176], [8.696, 1.7392, 3.4784], [6.9568, 0.0, 6.9568], [6.9568, 1.7392, 8.696], [8.696, 0.0, 8.696], [8.696, 1.7392, 6.9568], [6.9568, 3.4784, 0.0], [6.9568, 5.2176, 1.7392], [8.696, 3.4784, 1.7392], [8.696, 5.2176, 0.0], [6.9568, 3.4784, 3.4784], [6.9568, 5.2176, 5.2176], [8.696, 3.4784, 5.2176], [8.696, 5.2176, 3.4784], [6.9568, 3.4784, 6.9568], [6.9568, 5.2176, 8.696], [8.696, 3.4784, 8.696], [8.696, 5.2176, 6.9568], [6.9568, 6.9568, 0.0], [6.9568, 8.696, 1.7392], [8.696, 6.9568, 1.7392], [8.696, 8.696, 0.0], [6.9568, 6.9568, 3.4784], [6.9568, 8.696, 5.2176], [8.696, 6.9568, 5.2176], [8.696, 8.696, 3.4784], [6.9568, 6.9568, 6.9568], [6.9568, 8.696, 8.696], [8.696, 6.9568, 8.696], [8.696, 8.696, 6.9568]]}, "relaxed_by_dft_angstrom": {"symbols": ["Ni", "Ni", "Ni", "Ni", "Ni", "Ni", "Ni", "Ni", "Ni", "Ni", "Ni", "Ni", "Ni", "Ni", "Ni", "Ni", "Ni", "Ni", "Ni", "Ni", "Ni", "Ni", "Ni", "Ni", "Ni", "Ni", "Ni", "Ni", "Ni", "Ni", "Ni", "Ni", "Ni", "Ni", "Ni", "Ni", "Ni", "Ni", "Ni", "Ni", "Ni", "Ni", "Ni", "Ni", "Ni", "Ni", "Ni", "Ni", "Ni", "Ni", "Ni", "Ni", "Ni", "Ni", "Ni", "Ni", "Ni", "Ni", "Ni", "Ni", "Ni", "Ni", "Ni", "Ni", "Ni", "Ni", "Ni", "Ni", "Ni", "Ni", "Ni", "Ni", "Ni", "Ni", "Ni", "Ni", "Ni", "Ni", "Ni", "Ni", "Ni", "Ni", "Ni", "Ni", "Ni", "Ni", "Ni", "Ni", "Ni", "Ni", "Ni", "Ni", "Ni", "Ni", "Ni", "Ni", "Ni", "Ni", "Ni", "Ni", "Ni", "Ni", "Ni", "Ni", "Ni", "Ni", "Ni", "Ni"], "cell": [[10.4352, 0.0, 0.0], [0.0, 10.4352, 0.0], [0.0, 0.0, 10.4352]], "positions": [[-0.0, -0.0, -0.0], [-0.0, 1.7392, 1.7392], [1.7392, -0.0, 1.7392], [1.7392, 1.7392, -0.0], [-0.0, -0.0, 3.4784], [-0.0, 1.7392, 5.2176], [1.7392, -0.0, 5.2176], [1.7392, 1.7392, 3.4784], [-0.0, -0.0, 6.9568], [-0.0, 1.7392, 8.696], [1.7392, -0.0, 8.696], [1.7392, 1.7392, 6.9568], [-0.0, 3.4784, -0.0], [-0.0, 5.2176, 1.7392], [1.7392, 3.4784, 1.7392], [1.7392, 5.2176, -0.0], [-0.0, 3.4784, 3.4784], [-0.0, 5.2176, 5.2176], [1.7392, 3.4784, 5.2176], [1.7392, 5.2176, 3.4784], [-0.0, 3.4784, 6.9568], [-0.0, 5.2176, 8.696], [1.7392, 3.4784, 8.696], [1.7392, 5.2176, 6.9568], [-0.0, 6.9568, -0.0], [-0.0, 8.696, 1.7392], [1.7392, 6.9568, 1.7392], [1.7392, 8.696, -0.0], [-0.0, 6.9568, 3.4784], [-0.0, 8.696, 5.2176], [1.7392, 6.9568, 5.2176], [1.7392, 8.696, 3.4784], [-0.0, 6.9568, 6.9568], [-0.0, 8.696, 8.696], [1.7392, 6.9568, 8.696], [1.7392, 8.696, 6.9568], [3.4784, -0.0, -0.0], [3.4784, 1.7392, 1.7392], [5.2176, -0.0, 1.7392], [5.2176, 1.7392, -0.0], [3.4784, -0.0, 3.4784], [3.4784, 1.7392, 5.2176], [5.2176, -0.0, 5.2176], [5.2176, 1.7392, 3.4784], [3.4784, -0.0, 6.9568], [3.4784, 1.7392, 8.696], [5.2176, -0.0, 8.696], [5.2176, 1.7392, 6.9568], [3.4784, 3.4784, -0.0], [3.4784, 5.2176, 1.7392], [5.2176, 3.4784, 1.7392], [5.2176, 5.2176, -0.0], [3.4784, 3.4784, 3.4784], [3.4784, 5.2176, 5.2176], [5.2176, 3.4784, 5.2176], [5.2176, 5.2176, 3.4784], [3.4784, 3.4784, 6.9568], [3.4784, 5.2176, 8.696], [5.2176, 3.4784, 8.696], [5.2176, 5.2176, 6.9568], [3.4784, 6.9568, -0.0], [3.4784, 8.696, 1.7392], [5.2176, 6.9568, 1.7392], [5.2176, 8.696, -0.0], [3.4784, 6.9568, 3.4784], [3.4784, 8.696, 5.2176], [5.2176, 6.9568, 5.2176], [5.2176, 8.696, 3.4784], [3.4784, 6.9568, 6.9568], [3.4784, 8.696, 8.696], [5.2176, 6.9568, 8.696], [5.2176, 8.696, 6.9568], [6.9568, -0.0, -0.0], [6.9568, 1.7392, 1.7392], [8.696, -0.0, 1.7392], [8.696, 1.7392, -0.0], [6.9568, -0.0, 3.4784], [6.9568, 1.7392, 5.2176], [8.696, -0.0, 5.2176], [8.696, 1.7392, 3.4784], [6.9568, -0.0, 6.9568], [6.9568, 1.7392, 8.696], [8.696, -0.0, 8.696], [8.696, 1.7392, 6.9568], [6.9568, 3.4784, -0.0], [6.9568, 5.2176, 1.7392], [8.696, 3.4784, 1.7392], [8.696, 5.2176, -0.0], [6.9568, 3.4784, 3.4784], [6.9568, 5.2176, 5.2176], [8.696, 3.4784, 5.2176], [8.696, 5.2176, 3.4784], [6.9568, 3.4784, 6.9568], [6.9568, 5.2176, 8.696], [8.696, 3.4784, 8.696], [8.696, 5.2176, 6.9568], [6.9568, 6.9568, -0.0], [6.9568, 8.696, 1.7392], [8.696, 6.9568, 1.7392], [8.696, 8.696, -0.0], [6.9568, 6.9568, 3.4784], [6.9568, 8.696, 5.2176], [8.696, 6.9568, 5.2176], [8.696, 8.696, 3.4784], [6.9568, 6.9568, 6.9568], [6.9568, 8.696, 8.696], [8.696, 6.9568, 8.696], [8.696, 8.696, 6.9568]]}}, {"cell": "grain with one O", "site": "interstitial, 4 neighbours at 1.77 Å and the next at 2.92", "energy_from_the_grain_eV": 0.0, "dft_version": "0.2.0", "k_mesh": [6, 6, 6], "energy_eV": -631856.2105345757, "stress_GPa": [[-2.461, -0.0, 0.0], [-0.0, -2.461, 0.0], [0.0, 0.0, -2.461]], "total_site_moment_bohr_magnetons": 86.11, "start_made_by": "relaxation in the learned potential PET-MAD", "start_angstrom": {"symbols": ["Ni", "Ni", "Ni", "Ni", "Ni", "Ni", "Ni", "Ni", "Ni", "Ni", "Ni", "Ni", "Ni", "Ni", "Ni", "Ni", "Ni", "Ni", "Ni", "Ni", "Ni", "Ni", "Ni", "Ni", "Ni", "Ni", "Ni", "Ni", "Ni", "Ni", "Ni", "Ni", "Ni", "Ni", "Ni", "Ni", "Ni", "Ni", "Ni", "Ni", "Ni", "Ni", "Ni", "Ni", "Ni", "Ni", "Ni", "Ni", "Ni", "Ni", "Ni", "Ni", "Ni", "Ni", "Ni", "Ni", "Ni", "Ni", "Ni", "Ni", "Ni", "Ni", "Ni", "Ni", "Ni", "Ni", "Ni", "Ni", "Ni", "Ni", "Ni", "Ni", "Ni", "Ni", "Ni", "Ni", "Ni", "Ni", "Ni", "Ni", "Ni", "Ni", "Ni", "Ni", "Ni", "Ni", "Ni", "Ni", "Ni", "Ni", "Ni", "Ni", "Ni", "Ni", "Ni", "Ni", "Ni", "Ni", "Ni", "Ni", "Ni", "Ni", "Ni", "Ni", "Ni", "Ni", "Ni", "Ni", "O"], "cell": [[10.4352, 0.0, 0.0], [0.0, 10.4352, 0.0], [0.0, 0.0, 10.4352]], "positions": [[-0.141808, -0.140336, -0.137704], [-0.141808, 1.885198, 1.88783], [1.883726, -0.140336, 1.88783], [1.883726, 1.885198, -0.137704], [-0.010969, -0.009497, 3.51384], [-0.001927, 1.745317, 5.225484], [1.743845, -0.000455, 5.225484], [1.752887, 1.754359, 3.51384], [-0.001927, -0.000455, 6.959842], [-0.010969, 1.754359, 8.671486], [1.752887, -0.009497, 8.671486], [1.743845, 1.745317, 6.959842], [-0.010969, 3.511208, -0.006865], [-0.001927, 5.222852, 1.74795], [1.752887, 3.511208, 1.756992], [1.743845, 5.222852, 0.002177], [-0.013318, 3.534081, 3.536714], [-0.002384, 5.232012, 5.234644], [1.745261, 3.489484, 5.231638], [1.745261, 5.229006, 3.492116], [-0.003343, 3.489484, 6.953688], [-0.003343, 5.229006, 8.69321], [1.755236, 3.534081, 8.648613], [1.744301, 5.232012, 6.950682], [-0.001927, 6.95721, 0.002177], [-0.010969, 8.668854, 1.756992], [1.743845, 6.95721, 1.74795], [1.752887, 8.668854, -0.006865], [-0.003343, 6.951056, 3.492116], [-0.003343, 8.690578, 5.231638], [1.744301, 6.94805, 5.234644], [1.755236, 8.645981, 3.536714], [-0.002384, 6.94805, 6.950682], [-0.013318, 8.645981, 8.648613], [1.745261, 6.951056, 8.69321], [1.745261, 8.690578, 6.953688], [3.509736, -0.009497, -0.006865], [3.509736, 1.754359, 1.756992], [5.22138, -0.000455, 1.74795], [5.22138, 1.745317, 0.002177], [3.532609, -0.011846, 3.536714], [3.488012, 1.746733, 5.231638], [5.23054, -0.000911, 5.234644], [5.227534, 1.746733, 3.492116], [3.488012, -0.001871, 6.953688], [3.532609, 1.756708, 8.648613], [5.227534, -0.001871, 8.69321], [5.23054, 1.745773, 6.950682], [3.532609, 3.534081, -0.009213], [3.488012, 5.229006, 1.749365], [5.227534, 3.489484, 1.749365], [5.23054, 5.232012, 0.001721], [3.4867, 3.488172, 3.490804], [3.485892, 5.221711, 5.224344], [5.220239, 3.487364, 5.224344], [5.220239, 5.221711, 3.489996], [3.492132, 3.493604, 6.947559], [3.492132, 5.235135, 8.68909], [5.233663, 3.493604, 8.68909], [5.223456, 5.224928, 6.957766], [3.488012, 6.951056, 0.000761], [3.532609, 8.645981, 1.75934], [5.23054, 6.94805, 1.748406], [5.227534, 8.690578, 0.000761], [3.492132, 6.944927, 3.496236], [3.492132, 8.686458, 5.237767], [5.223456, 6.955134, 5.22756], [5.233663, 8.686458, 3.496236], [3.485892, 6.958351, 6.960983], [3.4867, 8.69189, 8.694522], [5.220239, 6.958351, 8.695331], [5.220239, 8.692698, 6.960983], [6.955738, -0.000455, 0.002177], [6.955738, 1.745317, 1.74795], [8.667382, -0.009497, 1.756992], [8.667382, 1.754359, -0.006865], [6.949584, -0.001871, 3.492116], [6.946578, 1.745773, 5.234644], [8.689106, -0.001871, 5.231638], [8.644509, 1.756708, 3.536714], [6.946578, -0.000911, 6.950682], [6.949584, 1.746733, 8.69321], [8.644509, -0.011846, 8.648613], [8.689106, 1.746733, 6.953688], [6.949584, 3.489484, 0.000761], [6.946578, 5.232012, 1.748406], [8.644509, 3.534081, 1.75934], [8.689106, 5.229006, 0.000761], [6.943455, 3.493604, 3.496236], [6.953662, 5.224928, 5.22756], [8.684986, 3.493604, 5.237767], [8.684986, 5.235135, 3.496236], [6.956879, 3.487364, 6.960983], [6.956879, 5.221711, 8.695331], [8.690418, 3.488172, 8.694522], [8.691226, 5.221711, 6.960983], [6.946578, 6.94805, 0.001721], [6.949584, 8.690578, 1.749365], [8.689106, 6.951056, 1.749365], [8.644509, 8.645981, -0.009213], [6.956879, 6.958351, 3.489996], [6.956879, 8.692698, 5.224344], [8.691226, 6.958351, 5.224344], [8.690418, 8.69189, 3.490804], [6.953662, 6.955134, 6.957766], [6.943455, 8.686458, 8.68909], [8.684986, 6.944927, 8.68909], [8.684986, 8.686458, 6.947559], [0.870959, 0.872431, 0.875063]]}, "relaxed_by_dft_angstrom": {"symbols": ["Ni", "Ni", "Ni", "Ni", "Ni", "Ni", "Ni", "Ni", "Ni", "Ni", "Ni", "Ni", "Ni", "Ni", "Ni", "Ni", "Ni", "Ni", "Ni", "Ni", "Ni", "Ni", "Ni", "Ni", "Ni", "Ni", "Ni", "Ni", "Ni", "Ni", "Ni", "Ni", "Ni", "Ni", "Ni", "Ni", "Ni", "Ni", "Ni", "Ni", "Ni", "Ni", "Ni", "Ni", "Ni", "Ni", "Ni", "Ni", "Ni", "Ni", "Ni", "Ni", "Ni", "Ni", "Ni", "Ni", "Ni", "Ni", "Ni", "Ni", "Ni", "Ni", "Ni", "Ni", "Ni", "Ni", "Ni", "Ni", "Ni", "Ni", "Ni", "Ni", "Ni", "Ni", "Ni", "Ni", "Ni", "Ni", "Ni", "Ni", "Ni", "Ni", "Ni", "Ni", "Ni", "Ni", "Ni", "Ni", "Ni", "Ni", "Ni", "Ni", "Ni", "Ni", "Ni", "Ni", "Ni", "Ni", "Ni", "Ni", "Ni", "Ni", "Ni", "Ni", "Ni", "Ni", "Ni", "Ni", "O"], "cell": [[10.4352, 0.0, 0.0], [0.0, 10.4352, 0.0], [0.0, 0.0, 10.4352]], "positions": [[-0.151792, -0.15032, -0.147688], [-0.151792, 1.895182, 1.897814], [1.89371, -0.15032, 1.897814], [1.89371, 1.895182, -0.147688], [-0.009744, -0.008272, 3.514881], [-0.001812, 1.745202, 5.224526], [1.74373, -0.00034, 5.224526], [1.751662, 1.753134, 3.514881], [-0.001812, -0.00034, 6.960801], [-0.009744, 1.753134, 8.670446], [1.751662, -0.008272, 8.670446], [1.74373, 1.745202, 6.960801], [-0.009744, 3.512248, -0.00564], [-0.001812, 5.221893, 1.747834], [1.751662, 3.512248, 1.755766], [1.74373, 5.221893, 0.002292], [-0.00796, 3.532173, 3.534805], [-0.004092, 5.232358, 5.23499], [1.743981, 3.489337, 5.230291], [1.743981, 5.227658, 3.491969], [-0.002063, 3.489337, 6.955036], [-0.002063, 5.227658, 8.693357], [1.749878, 3.532173, 8.650522], [1.746009, 5.232358, 6.950336], [-0.001812, 6.958169, 0.002292], [-0.009744, 8.667814, 1.755766], [1.74373, 6.958169, 1.747834], [1.751662, 8.667814, -0.00564], [-0.002063, 6.952404, 3.491969], [-0.002063, 8.690725, 5.230291], [1.746009, 6.947704, 5.23499], [1.749878, 8.647889, 3.534805], [-0.004092, 6.947704, 6.950336], [-0.00796, 8.647889, 8.650522], [1.743981, 6.952404, 8.693357], [1.743981, 8.690725, 6.955036], [3.510776, -0.008272, -0.00564], [3.510776, 1.753134, 1.755766], [5.220421, -0.00034, 1.747834], [5.220421, 1.745202, 0.002292], [3.530701, -0.006488, 3.534805], [3.487865, 1.745453, 5.230291], [5.230886, -0.002619, 5.23499], [5.226186, 1.745453, 3.491969], [3.487865, -0.000591, 6.955036], [3.530701, 1.75135, 8.650522], [5.226186, -0.000591, 8.693357], [5.230886, 1.747481, 6.950336], [3.530701, 3.532173, -0.003856], [3.487865, 5.227658, 1.748085], [5.226186, 3.489337, 1.748085], [5.230886, 5.232358, 1.3e-05], [3.482098, 3.48357, 3.486202], [3.485787, 5.220817, 5.223449], [5.219345, 3.487259, 5.223449], [5.219345, 5.220817, 3.489892], [3.489182, 3.490654, 6.950781], [3.489182, 5.231913, 8.692041], [5.230441, 3.490654, 8.692041], [5.221816, 5.223288, 6.959406], [3.487865, 6.952404, 0.002041], [3.530701, 8.647889, 1.753982], [5.230886, 6.947704, 1.750114], [5.226186, 8.690725, 0.002041], [3.489182, 6.948149, 3.493286], [3.489182, 8.689408, 5.234545], [5.221816, 6.956774, 5.22592], [5.230441, 8.689408, 3.493286], [3.485787, 6.959245, 6.961877], [3.482098, 8.696492, 8.699124], [5.219345, 6.959245, 8.695435], [5.219345, 8.692803, 6.961877], [6.956697, -0.00034, 0.002292], [6.956697, 1.745202, 1.747834], [8.666342, -0.008272, 1.755766], [8.666342, 1.753134, -0.00564], [6.950932, -0.000591, 3.491969], [6.946232, 1.747481, 5.23499], [8.689253, -0.000591, 5.230291], [8.646417, 1.75135, 3.534805], [6.946232, -0.002619, 6.950336], [6.950932, 1.745453, 8.693357], [8.646417, -0.006488, 8.650522], [8.689253, 1.745453, 6.955036], [6.950932, 3.489337, 0.002041], [6.946232, 5.232358, 1.750114], [8.646417, 3.532173, 1.753982], [8.689253, 5.227658, 0.002041], [6.946677, 3.490654, 3.493286], [6.955302, 5.223288, 5.22592], [8.687936, 3.490654, 5.234545], [8.687936, 5.231913, 3.493286], [6.957773, 3.487259, 6.961877], [6.957773, 5.220817, 8.695435], [8.69502, 3.48357, 8.699124], [8.691331, 5.220817, 6.961877], [6.946232, 6.947704, 1.3e-05], [6.950932, 8.690725, 1.748085], [8.689253, 6.952404, 1.748085], [8.646417, 8.647889, -0.003856], [6.957773, 6.959245, 3.489892], [6.957773, 8.692803, 5.223449], [8.691331, 6.959245, 5.223449], [8.69502, 8.696492, 3.486202], [6.955302, 6.956774, 6.959406], [6.946677, 8.689408, 8.692041], [8.687936, 6.948149, 8.692041], [8.687936, 8.689408, 6.950781], [0.870959, 0.872431, 0.875063]]}}, {"cell": "grain with one O", "site": "interstitial, 6 neighbours at 1.88 Å and the next at 3.05, +0.2 µB", "energy_from_the_grain_eV": 0.135, "dft_version": "0.2.0", "k_mesh": [6, 6, 6], "energy_eV": -631856.1045056361, "stress_GPa": [[-2.0511, -0.0, -0.0], [-0.0, -2.0511, -0.0], [-0.0, -0.0, -2.0511]], "total_site_moment_bohr_magnetons": 86.24, "start_made_by": "relaxation in the learned potential PET-MAD", "start_angstrom": {"symbols": ["Ni", "Ni", "Ni", "Ni", "Ni", "Ni", "Ni", "Ni", "Ni", "Ni", "Ni", "Ni", "Ni", "Ni", "Ni", "Ni", "Ni", "Ni", "Ni", "Ni", "Ni", "Ni", "Ni", "Ni", "Ni", "Ni", "Ni", "Ni", "Ni", "Ni", "Ni", "Ni", "Ni", "Ni", "Ni", "Ni", "Ni", "Ni", "Ni", "Ni", "Ni", "Ni", "Ni", "Ni", "Ni", "Ni", "Ni", "Ni", "Ni", "Ni", "Ni", "Ni", "Ni", "Ni", "Ni", "Ni", "Ni", "Ni", "Ni", "Ni", "Ni", "Ni", "Ni", "Ni", "Ni", "Ni", "Ni", "Ni", "Ni", "Ni", "Ni", "Ni", "Ni", "Ni", "Ni", "Ni", "Ni", "Ni", "Ni", "Ni", "Ni", "Ni", "Ni", "Ni", "Ni", "Ni", "Ni", "Ni", "Ni", "Ni", "Ni", "Ni", "Ni", "Ni", "Ni", "Ni", "Ni", "Ni", "Ni", "Ni", "Ni", "Ni", "Ni", "Ni", "Ni", "Ni", "Ni", "Ni", "O"], "cell": [[10.4352, 0.0, 0.0], [0.0, 10.4352, 0.0], [0.0, 0.0, 10.4352]], "positions": [[-0.129797, 0.002831, 0.005463], [-0.025933, 1.769323, 1.771955], [1.740559, 0.002831, 1.875819], [1.740559, 1.873187, 0.005463], [-0.020892, 0.002831, 3.508087], [-0.006302, 1.749692, 5.223063], [1.740559, 0.002831, 5.223063], [1.740559, 1.764282, 3.508087], [-0.020892, 0.002831, 6.938039], [-0.025933, 1.769323, 8.674172], [1.740559, 0.002831, 8.570307], [1.740559, 1.764282, 6.938039], [-0.020892, 3.505455, 0.005463], [-0.006302, 5.220431, 1.752324], [1.740559, 3.505455, 1.766914], [1.740559, 5.220431, 0.005463], [-0.005878, 3.491765, 3.494397], [-0.003638, 5.220431, 5.223063], [1.740559, 3.49076, 5.223063], [1.740559, 5.220431, 3.493392], [-0.005878, 3.491765, 6.95173], [-0.006302, 5.220431, 8.693803], [1.740559, 3.505455, 8.679212], [1.740559, 5.220431, 6.952734], [-0.020892, 6.935407, 0.005463], [-0.025933, 8.671539, 1.771955], [1.740559, 6.935407, 1.766914], [1.740559, 8.567675, 0.005463], [-0.005878, 6.949098, 3.494397], [-0.006302, 8.691171, 5.223063], [1.740559, 6.950102, 5.223063], [1.740559, 8.67658, 3.508087], [-0.005878, 6.949098, 6.95173], [-0.025933, 8.671539, 8.674172], [1.740559, 6.935407, 8.679212], [1.740559, 8.67658, 6.938039], [3.610915, 0.002831, 0.005463], [3.50705, 1.769323, 1.771955], [5.243183, 0.002831, 1.766914], [5.243183, 1.764282, 0.005463], [3.50201, 0.002831, 3.508087], [3.487419, 1.749692, 5.223063], [5.228488, 0.002831, 5.223063], [5.229492, 1.749268, 3.494397], [3.50201, 0.002831, 6.938039], [3.50705, 1.769323, 8.674172], [5.243183, 0.002831, 8.679212], [5.229492, 1.749268, 6.95173], [3.50201, 3.505455, 0.005463], [3.487419, 5.220431, 1.752324], [5.229492, 3.491765, 1.7519], [5.228488, 5.220431, 0.005463], [3.486996, 3.491765, 3.494397], [3.484756, 5.220431, 5.223063], [5.22393, 3.486202, 5.223063], [5.22393, 5.220431, 3.488834], [3.486996, 3.491765, 6.95173], [3.487419, 5.220431, 8.693803], [5.229492, 3.491765, 8.694226], [5.22393, 5.220431, 6.957292], [3.50201, 6.935407, 0.005463], [3.50705, 8.671539, 1.771955], [5.229492, 6.949098, 1.7519], [5.243183, 8.67658, 0.005463], [3.486996, 6.949098, 3.494397], [3.487419, 8.691171, 5.223063], [5.22393, 6.95466, 5.223063], [5.229492, 8.691594, 3.494397], [3.486996, 6.949098, 6.95173], [3.50705, 8.671539, 8.674172], [5.229492, 6.949098, 8.694226], [5.229492, 8.691594, 6.95173], [6.958159, 0.002831, 0.005463], [6.958159, 1.749692, 1.752324], [8.673135, 0.002831, 1.766914], [8.673135, 1.764282, 0.005463], [6.958159, 0.002831, 3.493392], [6.958159, 1.747028, 5.223063], [8.68783, 0.002831, 5.223063], [8.686825, 1.749268, 3.494397], [6.958159, 0.002831, 6.952734], [6.958159, 1.749692, 8.693803], [8.673135, 0.002831, 8.679212], [8.686825, 1.749268, 6.95173], [6.958159, 3.49076, 0.005463], [6.958159, 5.220431, 1.74966], [8.686825, 3.491765, 1.7519], [8.68783, 5.220431, 0.005463], [6.958159, 3.486202, 3.488834], [6.958159, 5.220431, 5.223063], [8.692388, 3.486202, 5.223063], [8.692388, 5.220431, 3.488834], [6.958159, 3.486202, 6.957292], [6.958159, 5.220431, 8.696466], [8.686825, 3.491765, 8.694226], [8.692388, 5.220431, 6.957292], [6.958159, 6.950102, 0.005463], [6.958159, 8.691171, 1.752324], [8.686825, 6.949098, 1.7519], [8.673135, 8.67658, 0.005463], [6.958159, 6.95466, 3.488834], [6.958159, 8.693834, 5.223063], [8.692388, 6.95466, 5.223063], [8.686825, 8.691594, 3.494397], [6.958159, 6.95466, 6.957292], [6.958159, 8.691171, 8.693803], [8.686825, 6.949098, 8.694226], [8.686825, 8.691594, 6.95173], [1.740559, 0.002831, 0.005463]]}, "relaxed_by_dft_angstrom": {"symbols": ["Ni", "Ni", "Ni", "Ni", "Ni", "Ni", "Ni", "Ni", "Ni", "Ni", "Ni", "Ni", "Ni", "Ni", "Ni", "Ni", "Ni", "Ni", "Ni", "Ni", "Ni", "Ni", "Ni", "Ni", "Ni", "Ni", "Ni", "Ni", "Ni", "Ni", "Ni", "Ni", "Ni", "Ni", "Ni", "Ni", "Ni", "Ni", "Ni", "Ni", "Ni", "Ni", "Ni", "Ni", "Ni", "Ni", "Ni", "Ni", "Ni", "Ni", "Ni", "Ni", "Ni", "Ni", "Ni", "Ni", "Ni", "Ni", "Ni", "Ni", "Ni", "Ni", "Ni", "Ni", "Ni", "Ni", "Ni", "Ni", "Ni", "Ni", "Ni", "Ni", "Ni", "Ni", "Ni", "Ni", "Ni", "Ni", "Ni", "Ni", "Ni", "Ni", "Ni", "Ni", "Ni", "Ni", "Ni", "Ni", "Ni", "Ni", "Ni", "Ni", "Ni", "Ni", "Ni", "Ni", "Ni", "Ni", "Ni", "Ni", "Ni", "Ni", "Ni", "Ni", "Ni", "Ni", "Ni", "Ni", "O"], "cell": [[10.4352, 0.0, 0.0], [0.0, 10.4352, 0.0], [0.0, 0.0, 10.4352]], "positions": [[-0.144026, 0.002831, 0.005463], [-0.022901, 1.766291, 1.768923], [1.740559, 0.002831, 1.890048], [1.740559, 1.887416, 0.005463], [-0.017992, 0.002831, 3.508794], [-0.007292, 1.750682, 5.223063], [1.740559, 0.002831, 5.223063], [1.740559, 1.761382, 3.508794], [-0.017992, 0.002831, 6.937332], [-0.022901, 1.766291, 8.677203], [1.740559, 0.002831, 8.556078], [1.740559, 1.761382, 6.937332], [-0.017992, 3.506162, 0.005463], [-0.007292, 5.220431, 1.753314], [1.740559, 3.506162, 1.764014], [1.740559, 5.220431, 0.005463], [-0.003455, 3.488904, 3.491536], [-0.002595, 5.220431, 5.223063], [1.740559, 3.488382, 5.223063], [1.740559, 5.220431, 3.491014], [-0.003455, 3.488904, 6.95459], [-0.007292, 5.220431, 8.692812], [1.740559, 3.506162, 8.682112], [1.740559, 5.220431, 6.955112], [-0.017992, 6.9347, 0.005463], [-0.022901, 8.674571, 1.768923], [1.740559, 6.9347, 1.764014], [1.740559, 8.553446, 0.005463], [-0.003455, 6.951958, 3.491536], [-0.007292, 8.69018, 5.223063], [1.740559, 6.95248, 5.223063], [1.740559, 8.67948, 3.508794], [-0.003455, 6.951958, 6.95459], [-0.022901, 8.674571, 8.677203], [1.740559, 6.9347, 8.682112], [1.740559, 8.67948, 6.937332], [3.625144, 0.002831, 0.005463], [3.504019, 1.766291, 1.768923], [5.24389, 0.002831, 1.764014], [5.24389, 1.761382, 0.005463], [3.49911, 0.002831, 3.508794], [3.48841, 1.750682, 5.223063], [5.22611, 0.002831, 5.223063], [5.226632, 1.746845, 3.491536], [3.49911, 0.002831, 6.937332], [3.504019, 1.766291, 8.677203], [5.24389, 0.002831, 8.682112], [5.226632, 1.746845, 6.95459], [3.49911, 3.506162, 0.005463], [3.48841, 5.220431, 1.753314], [5.226632, 3.488904, 1.749477], [5.22611, 5.220431, 0.005463], [3.484572, 3.488904, 3.491536], [3.483713, 5.220431, 5.223063], [5.222862, 3.485134, 5.223063], [5.222862, 5.220431, 3.487766], [3.484572, 3.488904, 6.95459], [3.48841, 5.220431, 8.692812], [5.226632, 3.488904, 8.69665], [5.222862, 5.220431, 6.95836], [3.49911, 6.9347, 0.005463], [3.504019, 8.674571, 1.768923], [5.226632, 6.951958, 1.749477], [5.24389, 8.67948, 0.005463], [3.484572, 6.951958, 3.491536], [3.48841, 8.69018, 5.223063], [5.222862, 6.955728, 5.223063], [5.226632, 8.694018, 3.491536], [3.484572, 6.951958, 6.95459], [3.504019, 8.674571, 8.677203], [5.226632, 6.951958, 8.69665], [5.226632, 8.694018, 6.95459], [6.958159, 0.002831, 0.005463], [6.958159, 1.750682, 1.753314], [8.672428, 0.002831, 1.764014], [8.672428, 1.761382, 0.005463], [6.958159, 0.002831, 3.491014], [6.958159, 1.745985, 5.223063], [8.690208, 0.002831, 5.223063], [8.689686, 1.746845, 3.491536], [6.958159, 0.002831, 6.955112], [6.958159, 1.750682, 8.692812], [8.672428, 0.002831, 8.682112], [8.689686, 1.746845, 6.95459], [6.958159, 3.488382, 0.005463], [6.958159, 5.220431, 1.748617], [8.689686, 3.488904, 1.749477], [8.690208, 5.220431, 0.005463], [6.958159, 3.485134, 3.487766], [6.958159, 5.220431, 5.223063], [8.693456, 3.485134, 5.223063], [8.693456, 5.220431, 3.487766], [6.958159, 3.485134, 6.95836], [6.958159, 5.220431, 8.697509], [8.689686, 3.488904, 8.69665], [8.693456, 5.220431, 6.95836], [6.958159, 6.95248, 0.005463], [6.958159, 8.69018, 1.753314], [8.689686, 6.951958, 1.749477], [8.672428, 8.67948, 0.005463], [6.958159, 6.955728, 3.487766], [6.958159, 8.694877, 5.223063], [8.693456, 6.955728, 5.223063], [8.689686, 8.694018, 3.491536], [6.958159, 6.955728, 6.95836], [6.958159, 8.69018, 8.692812], [8.689686, 6.951958, 8.69665], [8.689686, 8.694018, 6.95459], [1.740559, 0.002831, 0.005463]]}}, {"cell": "grain with one O", "site": "in place of one Ni, 3 neighbours at 1.86 Å and the next at 2.64", "energy_from_the_grain_eV": 0.243, "dft_version": "0.2.0", "k_mesh": [6, 6, 6], "energy_eV": -626010.7730443644, "stress_GPa": [[-0.4169, -0.0631, -0.0631], [-0.0631, -0.4169, 0.0631], [-0.0631, 0.0631, -0.4169]], "total_site_moment_bohr_magnetons": 85.68, "start_made_by": "relaxation in the learned potential PET-MAD", "start_angstrom": {"symbols": ["O", "Ni", "Ni", "Ni", "Ni", "Ni", "Ni", "Ni", "Ni", "Ni", "Ni", "Ni", "Ni", "Ni", "Ni", "Ni", "Ni", "Ni", "Ni", "Ni", "Ni", "Ni", "Ni", "Ni", "Ni", "Ni", "Ni", "Ni", "Ni", "Ni", "Ni", "Ni", "Ni", "Ni", "Ni", "Ni", "Ni", "Ni", "Ni", "Ni", "Ni", "Ni", "Ni", "Ni", "Ni", "Ni", "Ni", "Ni", "Ni", "Ni", "Ni", "Ni", "Ni", "Ni", "Ni", "Ni", "Ni", "Ni", "Ni", "Ni", "Ni", "Ni", "Ni", "Ni", "Ni", "Ni", "Ni", "Ni", "Ni", "Ni", "Ni", "Ni", "Ni", "Ni", "Ni", "Ni", "Ni", "Ni", "Ni", "Ni", "Ni", "Ni", "Ni", "Ni", "Ni", "Ni", "Ni", "Ni", "Ni", "Ni", "Ni", "Ni", "Ni", "Ni", "Ni", "Ni", "Ni", "Ni", "Ni", "Ni", "Ni", "Ni", "Ni", "Ni", "Ni", "Ni", "Ni", "Ni"], "cell": [[10.4352, 0.0, 0.0], [0.0, 10.4352, 0.0], [0.0, 0.0, 10.4352]], "positions": [[0.549037, -0.545392, -0.54212], [-0.00582, 1.729883, 1.733155], [1.741824, 0.023434, 1.774301], [1.741824, 1.771029, 0.026707], [-0.006345, 0.00999, 3.478082], [-0.006692, 1.750951, 5.221883], [1.735105, 0.010297, 5.226095], [1.73294, 1.749354, 3.487487], [-0.017011, 0.020656, 6.948115], [-0.01979, 1.771029, 8.700293], [1.75863, 0.064463, 8.683487], [1.736702, 1.764923, 6.952629], [-0.006345, 3.47481, 0.013262], [-0.006692, 5.218611, 1.754223], [1.73294, 3.484215, 1.752626], [1.735105, 5.222823, 0.013569], [-0.006055, 3.483749, 3.487021], [-0.006401, 5.219989, 5.223261], [1.736196, 3.488734, 5.22403], [1.736196, 5.220758, 3.492006], [-0.006864, 3.492912, 6.959701], [-0.006653, 5.222823, 8.707012], [1.735632, 3.488191, 8.706485], [1.733304, 5.225528, 6.965782], [-0.017011, 6.944843, 0.023928], [-0.01979, 8.697021, 1.774301], [1.736702, 6.949357, 1.768195], [1.75863, 8.680215, 0.067735], [-0.006864, 6.956429, 3.496184], [-0.006653, 8.70374, 5.226095], [1.733304, 6.96251, 5.2288], [1.735632, 8.703213, 3.491463], [-0.012218, 6.961765, 6.965037], [-0.060819, 8.680215, 8.683487], [1.738899, 6.953787, 8.703217], [1.738899, 8.699945, 6.957059], [3.494002, 0.020656, 0.023928], [3.481545, 1.753018, 1.75629], [5.220233, 0.010336, 1.754223], [5.220233, 1.750951, 0.013609], [3.482416, 0.010508, 3.496184], [3.478136, 1.750425, 5.2253], [5.218856, 0.010045, 5.223261], [5.218177, 1.749661, 3.48857], [3.47708, 0.015863, 6.965037], [3.489488, 1.764923, 8.705415], [5.216022, 0.010297, 8.707012], [5.216816, 1.750425, 6.96398], [3.482416, 3.492912, 0.01378], [3.478136, 5.222028, 1.753697], [5.218177, 3.485298, 1.752933], [5.218856, 5.219989, 0.013317], [3.475723, 3.486405, 3.489677], [3.475151, 5.225383, 5.228655], [5.215481, 3.487356, 5.226635], [5.215481, 5.223363, 3.490628], [3.476923, 3.492395, 6.965194], [3.476335, 5.225528, 8.708813], [5.218086, 3.488734, 8.70592], [5.213462, 5.225383, 6.966965], [3.47708, 6.961765, 0.019135], [3.489488, 8.702143, 1.768195], [5.216816, 6.960708, 1.753697], [5.216022, 8.70374, 0.013569], [3.476923, 6.961922, 3.495667], [3.476335, 8.70554, 5.2288], [5.213462, 6.963693, 5.228655], [5.218086, 8.702648, 3.492006], [3.476684, 6.96216, 6.965432], [3.485057, 8.699945, 8.703217], [5.213316, 6.96251, 8.708813], [5.213316, 8.70554, 6.965782], [6.964035, 0.00999, 0.013262], [6.961165, 1.743259, 1.746531], [8.708962, 0.009464, 1.733155], [8.708962, 1.729883, 0.012736], [6.955096, 0.0097, 3.487021], [6.953546, 1.749661, 5.22394], [8.687894, 0.010336, 5.221883], [8.695585, 1.743259, 3.480952], [6.945932, 0.010508, 6.959701], [6.95463, 1.749354, 8.709177], [8.667815, 0.023434, 8.700293], [8.685826, 1.753018, 6.960572], [6.955096, 3.483749, 0.012972], [6.953546, 5.220668, 1.752933], [8.695585, 3.47768, 1.746531], [8.687894, 5.218611, 0.013609], [6.956484, 3.482361, 3.485633], [6.951489, 5.223363, 5.226635], [8.689184, 3.485298, 5.22394], [8.689184, 5.220668, 3.48857], [6.95244, 3.486405, 6.966394], [6.950111, 5.220758, 8.70592], [8.68949, 3.484215, 8.709177], [8.688419, 5.222028, 6.96398], [6.945932, 6.956429, 0.01378], [6.95463, 8.705905, 1.752626], [8.685826, 6.9573, 1.75629], [8.667815, 8.697021, 0.026707], [6.95244, 6.963122, 3.489677], [6.950111, 8.702648, 5.22403], [8.688419, 6.960708, 5.2253], [8.68949, 8.705905, 3.487487], [6.94645, 6.961922, 6.965194], [6.950653, 8.703213, 8.706485], [8.673922, 6.949357, 8.705415], [8.673922, 8.702143, 6.952629]]}, "relaxed_by_dft_angstrom": {"symbols": ["O", "Ni", "Ni", "Ni", "Ni", "Ni", "Ni", "Ni", "Ni", "Ni", "Ni", "Ni", "Ni", "Ni", "Ni", "Ni", "Ni", "Ni", "Ni", "Ni", "Ni", "Ni", "Ni", "Ni", "Ni", "Ni", "Ni", "Ni", "Ni", "Ni", "Ni", "Ni", "Ni", "Ni", "Ni", "Ni", "Ni", "Ni", "Ni", "Ni", "Ni", "Ni", "Ni", "Ni", "Ni", "Ni", "Ni", "Ni", "Ni", "Ni", "Ni", "Ni", "Ni", "Ni", "Ni", "Ni", "Ni", "Ni", "Ni", "Ni", "Ni", "Ni", "Ni", "Ni", "Ni", "Ni", "Ni", "Ni", "Ni", "Ni", "Ni", "Ni", "Ni", "Ni", "Ni", "Ni", "Ni", "Ni", "Ni", "Ni", "Ni", "Ni", "Ni", "Ni", "Ni", "Ni", "Ni", "Ni", "Ni", "Ni", "Ni", "Ni", "Ni", "Ni", "Ni", "Ni", "Ni", "Ni", "Ni", "Ni", "Ni", "Ni", "Ni", "Ni", "Ni", "Ni", "Ni", "Ni"], "cell": [[10.4352, 0.0, 0.0], [0.0, 10.4352, 0.0], [0.0, 0.0, 10.4352]], "positions": [[0.499282, -0.495638, -0.492365], [-0.00635, 1.737536, 1.740808], [1.742778, 0.021932, 1.772926], [1.742778, 1.769654, 0.025205], [-0.006695, 0.01034, 3.475412], [-0.005433, 1.750372, 5.2227], [1.735505, 0.008454, 5.228198], [1.734641, 1.745768, 3.486639], [-0.018565, 0.02221, 6.948593], [-0.018288, 1.769654, 8.699338], [1.755056, 0.056356, 8.68706], [1.738617, 1.753812, 6.957322], [-0.006695, 3.47214, 0.013612], [-0.005433, 5.219428, 1.753644], [1.734641, 3.483367, 1.74904], [1.735505, 5.224926, 0.011726], [-0.004464, 3.484102, 3.487374], [-0.004292, 5.217522, 5.220794], [1.738207, 3.487122, 5.22639], [1.738207, 5.223118, 3.490394], [-0.00368, 3.489734, 6.95992], [-0.00481, 5.224926, 8.706612], [1.736433, 3.484534, 8.705683], [1.734551, 5.225852, 6.966583], [-0.018565, 6.945321, 0.025482], [-0.018288, 8.696066, 1.772926], [1.738617, 6.95405, 1.757084], [1.755056, 8.683788, 0.059628], [-0.00368, 6.956648, 3.493006], [-0.00481, 8.70334, 5.228198], [1.734551, 6.963311, 5.229124], [1.736433, 8.702411, 3.487806], [-0.005505, 6.960865, 6.964137], [-0.052711, 8.683788, 8.68706], [1.738736, 6.956647, 8.70338], [1.738736, 8.700108, 6.959919], [3.493524, 0.02221, 0.025482], [3.47863, 1.751355, 1.754627], [5.219416, 0.009078, 1.753644], [5.219416, 1.750372, 0.01235], [3.482197, 0.007325, 3.493006], [3.477475, 1.748114, 5.226361], [5.221323, 0.007937, 5.220794], [5.216663, 1.749966, 3.489557], [3.47798, 0.009149, 6.964137], [3.484794, 1.753812, 8.7035], [5.213918, 0.008454, 8.706612], [5.215755, 1.748114, 6.964642], [3.482197, 3.489734, 0.010597], [3.477475, 5.223089, 1.751386], [5.216663, 3.486285, 1.753239], [5.221323, 5.217522, 0.011209], [3.474281, 3.486415, 3.489687], [3.476142, 5.224679, 5.227951], [5.214891, 3.485866, 5.227225], [5.214891, 5.223953, 3.489138], [3.47668, 3.489132, 6.965436], [3.475534, 5.225852, 8.707566], [5.215727, 3.487122, 8.70391], [5.214166, 5.224679, 6.965974], [3.47798, 6.960865, 0.012421], [3.484794, 8.700228, 1.757084], [5.215755, 6.96137, 1.751386], [5.213918, 8.70334, 0.011726], [3.47668, 6.962164, 3.492404], [3.475534, 8.704294, 5.229124], [5.214166, 6.962702, 5.227951], [5.215727, 8.700638, 3.490394], [3.476343, 6.962501, 6.965773], [3.482197, 8.700108, 8.70338], [5.212993, 6.963311, 8.707566], [5.212993, 8.704294, 6.966583], [6.966705, 0.01034, 0.013612], [6.958855, 1.744785, 1.748057], [8.701308, 0.009994, 1.740808], [8.701308, 1.737536, 0.013266], [6.954742, 0.008108, 3.487374], [6.952559, 1.749966, 5.225454], [8.688472, 0.009078, 5.2227], [8.694059, 1.744785, 3.483262], [6.949111, 0.007325, 6.95992], [6.955477, 1.745768, 8.707476], [8.66919, 0.021932, 8.699338], [8.687489, 1.751355, 6.963487], [6.954742, 3.484102, 0.01138], [6.952559, 5.222181, 1.753239], [8.694059, 3.47999, 1.748057], [8.688472, 5.219428, 0.01235], [6.955944, 3.4829, 3.486172], [6.952978, 5.223953, 5.227225], [8.688878, 3.486285, 5.225454], [8.688878, 5.222181, 3.489557], [6.952429, 3.486415, 6.967835], [6.951723, 5.223118, 8.70391], [8.693076, 3.483367, 8.707476], [8.690731, 5.223089, 6.964642], [6.949111, 6.956648, 0.010597], [6.955477, 8.704204, 1.74904], [8.687489, 6.960215, 1.754627], [8.66919, 8.696066, 0.025205], [6.952429, 6.964563, 3.489687], [6.951723, 8.700638, 5.22639], [8.690731, 6.96137, 5.226361], [8.693076, 8.704204, 3.486639], [6.949713, 6.962164, 6.965436], [6.95431, 8.702411, 8.705683], [8.685033, 6.95405, 8.7035], [8.685033, 8.700228, 6.957322]]}}, {"cell": "clean Σ5(210) tilt boundary", "dft_version": "0.2.0", "k_mesh": [5, 4, 2], "energy_eV": -514375.4687607335, "stress_GPa": [[2.1371, 0.0001, -0.1348], [0.0001, 3.2277, -0.0637], [-0.1348, -0.0637, -0.5934]], "total_site_moment_bohr_magnetons": 72.12, "start_made_by": "relaxation in the learned potential PET-OMat", "start_angstrom": {"symbols": ["Ni", "Ni", "Ni", "Ni", "Ni", "Ni", "Ni", "Ni", "Ni", "Ni", "Ni", "Ni", "Ni", "Ni", "Ni", "Ni", "Ni", "Ni", "Ni", "Ni", "Ni", "Ni", "Ni", "Ni", "Ni", "Ni", "Ni", "Ni", "Ni", "Ni", "Ni", "Ni", "Ni", "Ni", "Ni", "Ni", "Ni", "Ni", "Ni", "Ni", "Ni", "Ni", "Ni", "Ni", "Ni", "Ni", "Ni", "Ni", "Ni", "Ni", "Ni", "Ni", "Ni", "Ni", "Ni", "Ni", "Ni", "Ni", "Ni", "Ni", "Ni", "Ni", "Ni", "Ni", "Ni", "Ni", "Ni", "Ni", "Ni", "Ni", "Ni", "Ni", "Ni", "Ni", "Ni", "Ni", "Ni", "Ni", "Ni", "Ni", "Ni", "Ni", "Ni", "Ni", "Ni", "Ni", "Ni", "Ni"], "cell": [[6.9568, 0.0, 0.0], [0.0, 7.777939, -0.0], [-0.028987, 1.490772, 17.769768]], "positions": [[1.725689, 1.976491, 14.00694], [3.465594, 3.524766, 14.529342], [1.725414, 5.067471, 15.390601], [1.724205, 2.766764, 16.230009], [3.46329, 4.294978, 16.908952], [6.940482, 1.99427, 17.748361], [1.750888, 2.046204, 0.839851], [3.490792, 3.594479, 1.362253], [3.485547, 1.214253, 2.464736], [1.741833, 2.018969, 4.109696], [1.741341, 7.460923, 3.548519], [6.948535, 8.245686, 12.904457], [1.735941, 1.999016, 11.820674], [3.474649, 3.552001, 11.259497], [3.475516, 1.204352, 10.425096], [1.737266, 2.798121, 9.601908], [1.737673, 8.230225, 8.861344], [3.477462, 2.002513, 8.084547], [1.73902, 3.568457, 7.284646], [1.739609, 1.229714, 6.507849], [3.479215, 2.772849, 5.767285], [3.480165, 0.477648, 4.944097], [3.464889, 5.86546, 14.00694], [5.204794, 7.413736, 14.529342], [3.464614, 8.956441, 15.390601], [3.463405, 6.655733, 16.230009], [5.20249, 8.183947, 16.908952], [1.722882, 5.88324, 17.748361], [3.490088, 5.935173, 0.839851], [5.229992, 7.483448, 1.362253], [5.224747, 5.103223, 2.464736], [3.481033, 5.907939, 4.109696], [3.480541, 3.571954, 3.548519], [1.730935, 4.356716, 12.904457], [3.475141, 5.887986, 11.820674], [5.213849, 7.44097, 11.259497], [5.214716, 5.093322, 10.425096], [3.476466, 6.68709, 9.601908], [3.476873, 4.341256, 8.861344], [5.216662, 5.891482, 8.084547], [3.47822, 7.457426, 7.284646], [3.478809, 5.118683, 6.507849], [5.218415, 6.661819, 5.767285], [5.219365, 4.366617, 4.944097], [5.204089, 1.976491, 14.00694], [6.943994, 3.524766, 14.529342], [5.203814, 5.067471, 15.390601], [5.202605, 2.766764, 16.230009], [6.94169, 4.294978, 16.908952], [3.462082, 1.99427, 17.748361], [5.229288, 2.046204, 0.839851], [6.969192, 3.594479, 1.362253], [6.963947, 1.214253, 2.464736], [5.220233, 2.018969, 4.109696], [5.219741, 7.460923, 3.548519], [3.470135, 8.245686, 12.904457], [5.214341, 1.999016, 11.820674], [6.953049, 3.552001, 11.259497], [6.953916, 1.204352, 10.425096], [5.215666, 2.798121, 9.601908], [5.216073, 8.230225, 8.861344], [6.955862, 2.002513, 8.084547], [5.21742, 3.568457, 7.284646], [5.218009, 1.229714, 6.507849], [6.957615, 2.772849, 5.767285], [6.958565, 0.477648, 4.944097], [6.943289, 5.86546, 14.00694], [1.726394, 7.413736, 14.529342], [6.943014, 8.956441, 15.390601], [6.941805, 6.655733, 16.230009], [1.72409, 8.183947, 16.908952], [5.201282, 5.88324, 17.748361], [6.968488, 5.935173, 0.839851], [1.751592, 7.483448, 1.362253], [1.746347, 5.103223, 2.464736], [6.959433, 5.907939, 4.109696], [6.958941, 3.571954, 3.548519], [5.209335, 4.356716, 12.904457], [6.953541, 5.887986, 11.820674], [1.735449, 7.44097, 11.259497], [1.736316, 5.093322, 10.425096], [6.954866, 6.68709, 9.601908], [6.955273, 4.341256, 8.861344], [1.738262, 5.891482, 8.084547], [6.95662, 7.457426, 7.284646], [6.957209, 5.118683, 6.507849], [1.740015, 6.661819, 5.767285], [1.740965, 4.366617, 4.944097]]}, "relaxed_by_dft_angstrom": {"symbols": ["Ni", "Ni", "Ni", "Ni", "Ni", "Ni", "Ni", "Ni", "Ni", "Ni", "Ni", "Ni", "Ni", "Ni", "Ni", "Ni", "Ni", "Ni", "Ni", "Ni", "Ni", "Ni", "Ni", "Ni", "Ni", "Ni", "Ni", "Ni", "Ni", "Ni", "Ni", "Ni", "Ni", "Ni", "Ni", "Ni", "Ni", "Ni", "Ni", "Ni", "Ni", "Ni", "Ni", "Ni", "Ni", "Ni", "Ni", "Ni", "Ni", "Ni", "Ni", "Ni", "Ni", "Ni", "Ni", "Ni", "Ni", "Ni", "Ni", "Ni", "Ni", "Ni", "Ni", "Ni", "Ni", "Ni", "Ni", "Ni", "Ni", "Ni", "Ni", "Ni", "Ni", "Ni", "Ni", "Ni", "Ni", "Ni", "Ni", "Ni", "Ni", "Ni", "Ni", "Ni", "Ni", "Ni", "Ni", "Ni"], "cell": [[6.9568, 0.0, 0.0], [0.0, 7.777939, 0.0], [-0.028987, 1.490772, 17.769768]], "positions": [[1.725985, 1.972552, 14.000252], [3.465675, 3.532944, 14.53777], [1.725301, 5.07047, 15.395501], [1.724402, 2.764962, 16.223142], [3.463093, 4.296779, 16.915819], [6.940594, 1.991271, 17.74346], [1.750807, 2.038026, 0.831423], [3.490496, 3.598417, 1.368941], [3.485881, 1.221099, 2.466996], [1.742325, 2.009432, 4.12137], [1.741879, 7.462393, 3.549347], [6.948201, 8.238841, 12.902197], [1.735403, 1.997546, 11.819846], [3.474157, 3.561537, 11.247823], [3.475233, 1.210341, 10.416541], [1.736974, 2.797215, 9.600503], [1.737571, 8.229402, 8.856808], [3.477402, 2.004237, 8.085435], [1.739079, 3.566733, 7.283758], [1.739711, 1.230537, 6.512385], [3.479508, 2.773755, 5.76869], [3.480449, 0.471659, 4.952652], [3.465185, 5.861522, 14.000252], [5.204875, 7.421913, 14.53777], [3.464501, 8.95944, 15.395501], [3.463602, 6.653932, 16.223142], [5.202293, 8.185749, 16.915819], [1.722994, 5.880241, 17.74346], [3.490007, 5.926995, 0.831423], [5.229696, 7.487387, 1.368941], [5.225081, 5.110068, 2.466996], [3.481525, 5.898402, 4.12137], [3.481079, 3.573424, 3.549347], [1.730601, 4.349871, 12.902197], [3.474603, 5.886515, 11.819846], [5.213357, 7.450507, 11.247823], [5.214433, 5.09931, 10.416541], [3.476174, 6.686184, 9.600503], [3.476771, 4.340433, 8.856808], [5.216602, 5.893207, 8.085435], [3.478279, 7.455702, 7.283758], [3.478911, 5.119506, 6.512385], [5.218708, 6.662724, 5.76869], [5.219649, 4.360629, 4.952652], [5.204385, 1.972552, 14.000252], [6.944075, 3.532944, 14.53777], [5.203701, 5.07047, 15.395501], [5.202802, 2.764962, 16.223142], [6.941493, 4.296779, 16.915819], [3.462194, 1.991271, 17.74346], [5.229207, 2.038026, 0.831423], [6.968896, 3.598417, 1.368941], [6.964281, 1.221099, 2.466996], [5.220725, 2.009432, 4.12137], [5.220279, 7.462393, 3.549347], [3.469801, 8.238841, 12.902197], [5.213803, 1.997546, 11.819846], [6.952557, 3.561537, 11.247823], [6.953633, 1.210341, 10.416541], [5.215374, 2.797215, 9.600503], [5.215971, 8.229402, 8.856808], [6.955802, 2.004237, 8.085435], [5.217479, 3.566733, 7.283758], [5.218111, 1.230537, 6.512385], [6.957908, 2.773755, 5.76869], [6.958849, 0.471659, 4.952652], [6.943585, 5.861522, 14.000252], [1.726475, 7.421913, 14.53777], [6.942901, 8.95944, 15.395501], [6.942002, 6.653932, 16.223142], [1.723893, 8.185749, 16.915819], [5.201394, 5.880241, 17.74346], [6.968407, 5.926995, 0.831423], [1.751296, 7.487387, 1.368941], [1.746681, 5.110068, 2.466996], [6.959925, 5.898402, 4.12137], [6.959479, 3.573424, 3.549347], [5.209001, 4.349871, 12.902197], [6.953003, 5.886515, 11.819846], [1.734957, 7.450507, 11.247823], [1.736033, 5.09931, 10.416541], [6.954574, 6.686184, 9.600503], [6.955171, 4.340433, 8.856808], [1.738202, 5.893207, 8.085435], [6.956679, 7.455702, 7.283758], [6.957311, 5.119506, 6.512385], [1.740308, 6.662724, 5.76869], [1.741249, 4.360629, 4.952652]]}}, {"cell": "Σ5(210) tilt boundary with one O", "site": "interstitial, 5 neighbours at 1.86–1.95 Å and the next at 2.92, +0.2 µB", "energy_from_the_grain_eV": -1.776, "dft_version": "0.2.0", "k_mesh": [5, 4, 2], "energy_eV": -514942.7441173623, "stress_GPa": [[0.4999, -0.1852, -0.1369], [-0.1852, 1.3166, -0.071], [-0.1369, -0.071, -2.0042]], "total_site_moment_bohr_magnetons": 72.11, "start_made_by": "relaxation in the learned potential PET-MAD", "start_angstrom": {"symbols": ["Ni", "Ni", "Ni", "Ni", "Ni", "Ni", "Ni", "Ni", "Ni", "Ni", "Ni", "Ni", "Ni", "Ni", "Ni", "Ni", "Ni", "Ni", "Ni", "Ni", "Ni", "Ni", "Ni", "Ni", "Ni", "Ni", "Ni", "Ni", "Ni", "Ni", "Ni", "Ni", "Ni", "Ni", "Ni", "Ni", "Ni", "Ni", "Ni", "Ni", "Ni", "Ni", "Ni", "Ni", "Ni", "Ni", "Ni", "Ni", "Ni", "Ni", "Ni", "Ni", "Ni", "Ni", "Ni", "Ni", "Ni", "Ni", "Ni", "Ni", "Ni", "Ni", "Ni", "Ni", "Ni", "Ni", "Ni", "Ni", "Ni", "Ni", "Ni", "Ni", "Ni", "Ni", "Ni", "Ni", "Ni", "Ni", "Ni", "Ni", "Ni", "Ni", "Ni", "Ni", "Ni", "Ni", "Ni", "Ni", "O"], "cell": [[6.9568, 0.0, 0.0], [0.0, 7.777939, 0.0], [-0.028987, 1.490772, 17.769768]], "positions": [[1.770328, 2.012013, 14.031139], [3.465226, 3.544838, 14.609432], [1.716321, 5.047271, 15.446832], [1.717443, 2.757602, 16.268485], [3.46004, 4.292079, 16.960106], [6.927221, 1.994241, 17.775519], [1.739453, 2.045949, 0.863621], [3.480261, 3.607754, 1.3884], [3.475406, 1.220951, 2.485534], [1.73364, 2.011709, 4.122265], [1.733724, 7.463182, 3.562428], [7.079689, 8.500023, 12.90874], [1.785637, 2.029674, 11.804621], [3.475147, 3.565614, 11.18679], [3.470017, 1.204804, 10.377544], [1.731961, 2.777196, 9.569819], [1.730258, 8.219226, 8.824762], [3.471556, 1.99627, 8.060735], [1.727828, 3.559482, 7.269788], [1.73059, 1.225193, 6.501694], [3.471027, 2.770172, 5.763607], [3.470655, 0.470259, 4.955108], [3.410743, 5.8398, 14.015419], [5.147044, 7.42201, 14.56851], [3.458425, 8.963724, 15.445688], [3.452973, 6.645981, 16.251745], [5.18427, 8.186833, 16.968443], [1.713067, 5.883094, 17.766897], [3.480207, 5.933564, 0.862853], [5.2209, 7.496736, 1.399859], [5.217234, 5.109779, 2.479703], [3.472616, 5.899922, 4.122073], [3.471796, 3.576543, 3.559888], [1.757967, 4.296898, 12.910651], [3.41755, 5.856085, 11.817546], [5.155489, 7.440209, 11.225933], [5.19622, 5.075516, 10.39795], [3.467709, 6.665324, 9.582772], [3.474742, 4.325094, 8.819498], [5.208493, 5.881492, 8.07472], [3.469685, 7.445836, 7.271499], [3.470286, 5.113238, 6.500937], [5.210024, 6.655471, 5.770045], [5.212189, 4.359601, 4.950721], [5.159974, 1.983321, 14.017089], [6.933577, 3.488183, 14.576662], [5.183546, 5.057672, 15.423668], [5.193301, 2.757905, 16.258754], [6.925398, 4.294631, 16.940097], [3.454426, 1.996903, 17.782111], [5.22242, 2.045056, 0.868575], [6.958498, 3.606912, 1.381612], [6.957922, 1.220182, 2.48472], [5.212497, 2.012628, 4.118087], [5.211789, 7.463513, 3.569063], [3.379107, 8.245417, 12.910765], [5.167925, 1.998639, 11.813899], [6.944798, 3.505137, 11.223633], [6.948665, 1.212694, 10.391126], [5.208734, 2.779626, 9.577623], [5.203038, 8.219712, 8.822532], [6.945106, 1.99339, 8.06585], [5.214699, 3.55818, 7.266746], [5.209951, 1.225462, 6.495973], [6.950022, 2.769217, 5.762142], [6.951204, 0.469211, 4.955236], [6.995363, 5.767794, 14.051489], [1.729422, 7.440672, 14.614134], [6.933671, 8.972109, 15.43354], [6.928718, 6.65772, 16.254715], [1.7145, 8.186004, 16.956772], [5.189974, 5.881333, 17.764477], [6.956204, 5.932724, 0.857751], [1.739432, 7.49417, 1.390055], [1.736822, 5.110139, 2.478991], [6.951584, 5.899793, 4.122272], [6.952301, 3.575524, 3.555199], [5.155391, 4.23492, 12.909621], [7.015177, 5.778337, 11.774158], [1.741775, 7.462774, 11.180961], [1.731191, 5.065121, 10.373204], [6.9459, 6.678038, 9.57823], [6.94288, 4.327136, 8.842266], [1.729237, 5.882198, 8.070208], [6.946425, 7.446353, 7.272986], [6.948325, 5.113653, 6.504391], [1.731059, 6.65689, 5.76804], [1.731264, 4.360167, 4.951799], [6.075919, 7.000436, 12.897168]]}, "relaxed_by_dft_angstrom": {"symbols": ["Ni", "Ni", "Ni", "Ni", "Ni", "Ni", "Ni", "Ni", "Ni", "Ni", "Ni", "Ni", "Ni", "Ni", "Ni", "Ni", "Ni", "Ni", "Ni", "Ni", "Ni", "Ni", "Ni", "Ni", "Ni", "Ni", "Ni", "Ni", "Ni", "Ni", "Ni", "Ni", "Ni", "Ni", "Ni", "Ni", "Ni", "Ni", "Ni", "Ni", "Ni", "Ni", "Ni", "Ni", "Ni", "Ni", "Ni", "Ni", "Ni", "Ni", "Ni", "Ni", "Ni", "Ni", "Ni", "Ni", "Ni", "Ni", "Ni", "Ni", "Ni", "Ni", "Ni", "Ni", "Ni", "Ni", "Ni", "Ni", "Ni", "Ni", "Ni", "Ni", "Ni", "Ni", "Ni", "Ni", "Ni", "Ni", "Ni", "Ni", "Ni", "Ni", "Ni", "Ni", "Ni", "Ni", "Ni", "Ni", "O"], "cell": [[6.9568, 0.0, 0.0], [0.0, 7.777939, 0.0], [-0.028987, 1.490772, 17.769768]], "positions": [[1.785341, 2.024809, 14.031347], [3.465149, 3.554861, 14.602519], [1.713764, 5.057318, 15.450257], [1.718426, 2.763645, 16.265239], [3.461508, 4.291665, 16.958472], [6.930713, 1.993621, 17.773386], [1.741373, 2.040622, 0.864405], [3.482762, 3.603629, 1.386948], [3.477811, 1.212138, 2.480798], [1.735365, 2.004454, 4.118738], [1.734218, 7.455697, 3.559323], [7.056875, 8.600092, 12.909732], [1.795627, 2.036683, 11.805015], [3.473885, 3.571949, 11.199358], [3.466286, 1.204075, 10.383473], [1.732342, 2.781353, 9.575841], [1.726059, 8.216852, 8.835976], [3.47245, 1.989949, 8.068534], [1.730136, 3.556154, 7.271786], [1.732319, 1.219812, 6.503579], [3.472416, 2.764081, 5.765294], [3.472833, 0.464759, 4.953196], [3.413975, 5.844425, 14.014519], [5.134484, 7.421534, 14.571302], [3.453895, 8.964764, 15.44406], [3.452747, 6.646402, 16.250053], [5.20349, 8.180064, 16.934908], [1.712911, 5.879658, 17.768941], [3.482264, 5.928791, 0.853273], [5.220795, 7.484216, 1.38666], [5.217438, 5.104253, 2.477386], [3.473351, 5.894056, 4.11909], [3.472042, 3.567685, 3.558253], [1.748239, 4.318299, 12.909546], [3.421843, 5.857219, 11.818068], [5.144999, 7.439458, 11.227652], [5.20008, 5.076259, 10.403963], [3.467889, 6.664788, 9.58596], [3.476348, 4.323274, 8.824758], [5.208746, 5.881558, 8.079123], [3.473419, 7.445244, 7.277747], [3.471334, 5.110408, 6.502222], [5.211722, 6.653224, 5.768152], [5.211686, 4.355312, 4.949768], [5.152659, 2.003112, 14.019392], [6.935723, 3.483234, 14.565274], [5.186782, 5.060575, 15.421412], [5.193519, 2.757268, 16.259747], [6.92494, 4.292264, 16.933389], [3.454296, 1.990191, 17.774659], [5.222332, 2.037635, 0.866014], [6.957036, 3.5976, 1.379664], [6.957249, 1.212407, 2.482455], [5.212234, 2.004489, 4.117255], [5.213257, 7.454464, 3.559616], [3.377828, 8.247837, 12.910835], [5.163967, 2.018206, 11.813242], [6.946791, 3.501436, 11.233548], [6.950786, 1.209915, 10.402829], [5.208348, 2.778166, 9.579125], [5.215449, 8.211047, 8.853838], [6.946103, 1.990799, 8.06875], [5.214967, 3.555163, 7.270084], [5.211136, 1.220184, 6.501553], [6.950742, 2.764413, 5.762599], [6.951604, 0.465708, 4.95293], [6.987238, 5.770916, 14.042154], [1.728258, 7.43043, 14.599969], [6.938558, 8.971793, 15.421065], [6.933798, 6.653673, 16.242625], [1.710072, 8.18382, 16.946021], [5.191001, 5.881643, 17.761829], [6.958481, 5.926321, 0.851187], [1.741231, 7.485905, 1.385964], [1.735108, 5.104117, 2.477007], [6.952516, 5.892823, 4.121658], [6.95243, 3.567504, 3.554427], [5.149793, 4.262447, 12.911693], [7.007456, 5.782486, 11.78971], [1.740949, 7.44978, 11.196202], [1.727927, 5.073688, 10.372547], [6.94936, 6.674818, 9.593459], [6.942408, 4.324038, 8.850031], [1.729898, 5.879271, 8.072349], [6.946896, 7.443572, 7.278014], [6.948817, 5.108725, 6.50744], [1.731361, 6.65291, 5.768181], [1.733169, 4.355672, 4.950787], [6.05636, 7.034275, 12.897561]]}}, {"cell": "Σ5(210) tilt boundary with one O", "site": "interstitial, 6 neighbours at 1.94–1.97 Å and the next at 3.17, +0.2 µB", "energy_from_the_grain_eV": -1.283, "dft_version": "0.2.0", "k_mesh": [5, 4, 2], "energy_eV": -514942.2257244741, "stress_GPa": [[0.7463, 0.0, -0.1037], [0.0, 1.5084, -0.1031], [-0.1037, -0.1031, -2.6786]], "total_site_moment_bohr_magnetons": 71.74, "start_made_by": "relaxation in the learned potential PET-MAD", "start_angstrom": {"symbols": ["Ni", "Ni", "Ni", "Ni", "Ni", "Ni", "Ni", "Ni", "Ni", "Ni", "Ni", "Ni", "Ni", "Ni", "Ni", "Ni", "Ni", "Ni", "Ni", "Ni", "Ni", "Ni", "Ni", "Ni", "Ni", "Ni", "Ni", "Ni", "Ni", "Ni", "Ni", "Ni", "Ni", "Ni", "Ni", "Ni", "Ni", "Ni", "Ni", "Ni", "Ni", "Ni", "Ni", "Ni", "Ni", "Ni", "Ni", "Ni", "Ni", "Ni", "Ni", "Ni", "Ni", "Ni", "Ni", "Ni", "Ni", "Ni", "Ni", "Ni", "Ni", "Ni", "Ni", "Ni", "Ni", "Ni", "Ni", "Ni", "Ni", "Ni", "Ni", "Ni", "Ni", "Ni", "Ni", "Ni", "Ni", "Ni", "Ni", "Ni", "Ni", "Ni", "Ni", "Ni", "Ni", "Ni", "Ni", "Ni", "O"], "cell": [[6.9568, 0.0, 0.0], [0.0, 7.777939, 0.0], [-0.028987, 1.490772, 17.769768]], "positions": [[1.727022, 1.970099, 13.982932], [3.464786, 3.532803, 14.515431], [1.725917, 5.077181, 15.382243], [1.725341, 2.767022, 16.186797], [3.459532, 4.312499, 16.890253], [6.924367, 1.986042, 17.687101], [1.753045, 2.085561, 0.740006], [3.519728, 3.644199, 1.362448], [3.675516, 1.330937, 2.467727], [1.741257, 2.046662, 4.227925], [1.74045, 7.392497, 3.607927], [6.947684, 8.237863, 12.893222], [1.73531, 1.988369, 11.814146], [3.474177, 3.551652, 11.261114], [3.473797, 1.20401, 10.426857], [1.736049, 2.797838, 9.613564], [1.736383, 8.226988, 8.887252], [3.473356, 2.00817, 8.113116], [1.737861, 3.575433, 7.309164], [1.738206, 1.231916, 6.560971], [3.473697, 2.789792, 5.806542], [3.496295, 0.463962, 5.017549], [3.466755, 5.859642, 13.993954], [5.205588, 7.419133, 14.514516], [3.466441, 8.957155, 15.361744], [3.464286, 6.662286, 16.19845], [5.203652, 8.195335, 16.884589], [1.72441, 5.90604, 17.734935], [3.513968, 5.928852, 0.789815], [5.23155, 7.491545, 1.354776], [5.226372, 5.154041, 2.473326], [3.501103, 5.897354, 4.176974], [3.510915, 3.616399, 3.57036], [1.731539, 4.350039, 12.90007], [3.475635, 5.874767, 11.823299], [5.213108, 7.439207, 11.261983], [5.213763, 5.091149, 10.430824], [3.475471, 6.682372, 9.621596], [3.475141, 4.340539, 8.881317], [5.215249, 5.893369, 8.114974], [3.476406, 7.456269, 7.326639], [3.476107, 5.127759, 6.552059], [5.217386, 6.672792, 5.809949], [5.218287, 4.378596, 5.004697], [5.205169, 1.969739, 13.978822], [6.946921, 3.532749, 14.515255], [5.204602, 5.074766, 15.379189], [5.20443, 2.775118, 16.170532], [6.946997, 4.312453, 16.890564], [3.482276, 1.98659, 17.686009], [5.231762, 2.069473, 0.7131], [6.942904, 3.644878, 1.362518], [6.773401, 1.332022, 2.476179], [5.21894, 2.033029, 4.252329], [5.219687, 7.459923, 3.571161], [3.472349, 8.2379, 12.893066], [5.21408, 1.987904, 11.81147], [6.952173, 3.551826, 11.260878], [6.95369, 1.204037, 10.4267], [5.214446, 2.797109, 9.611518], [5.214713, 8.227144, 8.887417], [6.957257, 2.008053, 8.1129], [5.216173, 3.57308, 7.312723], [5.216526, 1.237709, 6.575921], [6.960762, 2.790244, 5.806853], [6.940048, 0.463714, 5.018544], [6.943733, 5.86005, 13.994138], [1.727417, 7.418911, 14.505865], [6.942688, 8.956939, 15.36161], [6.943401, 6.662385, 16.199233], [1.725039, 8.186135, 16.87202], [5.202521, 5.899284, 17.706138], [6.948569, 5.929888, 0.791358], [1.755121, 7.429055, 1.30656], [1.747531, 5.104007, 2.471963], [6.93811, 5.897068, 4.178052], [6.928941, 3.616929, 3.570858], [5.210035, 4.34875, 12.900585], [6.952025, 5.874786, 11.823448], [1.734706, 7.438876, 11.264641], [1.735302, 5.091344, 10.433648], [6.953357, 6.682316, 9.62175], [6.954552, 4.340507, 8.881244], [1.736946, 5.893511, 8.119674], [6.95572, 7.456107, 7.326978], [6.957322, 5.127806, 6.552109], [1.738949, 6.664845, 5.817606], [1.740584, 4.383349, 4.973369], [1.745121, 1.148565, 2.471198]]}, "relaxed_by_dft_angstrom": {"symbols": ["Ni", "Ni", "Ni", "Ni", "Ni", "Ni", "Ni", "Ni", "Ni", "Ni", "Ni", "Ni", "Ni", "Ni", "Ni", "Ni", "Ni", "Ni", "Ni", "Ni", "Ni", "Ni", "Ni", "Ni", "Ni", "Ni", "Ni", "Ni", "Ni", "Ni", "Ni", "Ni", "Ni", "Ni", "Ni", "Ni", "Ni", "Ni", "Ni", "Ni", "Ni", "Ni", "Ni", "Ni", "Ni", "Ni", "Ni", "Ni", "Ni", "Ni", "Ni", "Ni", "Ni", "Ni", "Ni", "Ni", "Ni", "Ni", "Ni", "Ni", "Ni", "Ni", "Ni", "Ni", "Ni", "Ni", "Ni", "Ni", "Ni", "Ni", "Ni", "Ni", "Ni", "Ni", "Ni", "Ni", "Ni", "Ni", "Ni", "Ni", "Ni", "Ni", "Ni", "Ni", "Ni", "Ni", "Ni", "Ni", "O"], "cell": [[6.9568, 0.0, 0.0], [0.0, 7.777939, 0.0], [-0.028987, 1.490772, 17.769768]], "positions": [[1.727337, 1.97301, 13.986672], [3.465921, 3.532241, 14.517023], [1.726754, 5.076647, 15.380227], [1.726145, 2.768887, 16.19226], [3.461248, 4.307643, 16.890888], [6.929937, 1.980242, 17.686536], [1.753501, 2.086564, 0.742212], [3.517189, 3.626666, 1.360658], [3.70721, 1.325035, 2.464776], [1.74008, 2.054998, 4.221547], [1.737698, 7.388319, 3.606489], [6.948481, 8.242333, 12.897296], [1.735081, 1.994836, 11.817898], [3.47454, 3.55706, 11.264162], [3.474423, 1.206352, 10.430073], [1.736279, 2.798533, 9.615352], [1.736699, 8.228105, 8.885237], [3.474673, 2.006865, 8.11085], [1.737939, 3.576014, 7.310252], [1.73826, 1.23532, 6.555144], [3.474449, 2.788059, 5.802304], [3.490607, 0.466349, 5.016509], [3.467303, 5.862024, 13.995322], [5.206134, 7.419656, 14.517146], [3.465223, 8.955737, 15.364339], [3.464354, 6.659618, 16.203344], [5.20434, 8.189499, 16.89024], [1.724484, 5.898576, 17.734788], [3.510325, 5.927311, 0.801288], [5.23104, 7.48507, 1.355033], [5.225153, 5.146075, 2.472784], [3.496094, 5.906888, 4.163623], [3.504611, 3.612126, 3.569067], [1.731103, 4.35382, 12.901471], [3.475862, 5.882318, 11.824249], [5.213016, 7.444848, 11.266462], [5.21391, 5.095082, 10.431138], [3.475379, 6.684604, 9.620802], [3.476059, 4.341482, 8.88082], [5.215694, 5.894022, 8.110942], [3.475205, 7.456648, 7.321925], [3.476413, 5.12571, 6.547062], [5.217007, 6.670317, 5.802315], [5.217816, 4.380542, 4.994471], [5.20575, 1.971268, 13.984256], [6.946558, 3.532346, 14.516946], [5.205277, 5.072771, 15.382198], [5.205007, 2.771366, 16.181123], [6.94687, 4.307359, 16.891177], [3.477686, 1.980771, 17.685158], [5.231712, 2.06124, 0.728213], [6.945382, 3.626396, 1.36107], [6.742132, 1.324551, 2.474738], [5.218101, 2.034925, 4.229817], [5.218534, 7.463967, 3.57025], [3.470418, 8.242132, 12.897156], [5.213335, 1.99479, 11.81615], [6.951469, 3.556993, 11.264299], [6.953387, 1.206399, 10.430162], [5.21473, 2.799061, 9.613876], [5.215175, 8.228658, 8.886629], [6.956568, 2.006819, 8.110782], [5.216262, 3.571096, 7.30707], [5.216418, 1.235457, 6.563858], [6.959896, 2.788321, 5.80245], [6.944055, 0.466955, 5.017412], [6.944085, 5.862224, 13.995381], [1.727821, 7.417577, 14.510623], [6.94537, 8.95578, 15.364532], [6.944669, 6.659638, 16.203558], [1.725733, 8.18183, 16.881841], [5.203413, 5.894896, 17.712999], [6.952252, 5.928228, 0.803105], [1.755553, 7.409284, 1.313309], [1.746597, 5.102314, 2.472377], [6.94116, 5.90611, 4.165118], [6.932879, 3.612257, 3.56945], [5.209382, 4.354068, 12.902128], [6.950918, 5.882196, 11.824351], [1.734522, 7.444375, 11.266234], [1.735511, 5.093528, 10.437466], [6.95401, 6.684556, 9.620989], [6.954275, 4.341445, 8.880908], [1.737208, 5.892515, 8.115354], [6.95731, 7.456607, 7.322011], [6.957082, 5.125651, 6.547219], [1.73875, 6.662753, 5.80503], [1.739786, 4.382428, 4.973651], [1.745922, 1.191055, 2.467407]]}}, {"cell": "Σ5(210) tilt boundary with one O", "site": "in place of one Ni, 0.6 Å from site 1, with like sites only 2.18 Å apart, 4 neighbours at 1.88–1.98 Å and the next at 2.62, +0.2 µB", "energy_from_the_grain_eV": -1.279, "dft_version": "0.2.0", "k_mesh": [5, 4, 2], "energy_eV": -509096.9359710392, "stress_GPa": [[2.0207, 0.0875, -0.1747], [0.0875, 2.7819, 0.1342], [-0.1747, 0.1342, 1.4974]], "total_site_moment_bohr_magnetons": 71.8, "start_made_by": "relaxation in the learned potential PET-MAD", "start_angstrom": {"symbols": ["Ni", "Ni", "Ni", "Ni", "Ni", "Ni", "Ni", "Ni", "Ni", "Ni", "Ni", "Ni", "Ni", "Ni", "Ni", "Ni", "Ni", "Ni", "Ni", "Ni", "Ni", "Ni", "Ni", "Ni", "Ni", "Ni", "Ni", "Ni", "Ni", "Ni", "Ni", "Ni", "Ni", "Ni", "Ni", "Ni", "Ni", "Ni", "Ni", "Ni", "Ni", "Ni", "Ni", "Ni", "Ni", "Ni", "Ni", "Ni", "Ni", "Ni", "Ni", "O", "Ni", "Ni", "Ni", "Ni", "Ni", "Ni", "Ni", "Ni", "Ni", "Ni", "Ni", "Ni", "Ni", "Ni", "Ni", "Ni", "Ni", "Ni", "Ni", "Ni", "Ni", "Ni", "Ni", "Ni", "Ni", "Ni", "Ni", "Ni", "Ni", "Ni", "Ni", "Ni", "Ni", "Ni", "Ni", "Ni"], "cell": [[6.9568, 0.0, 0.0], [0.0, 7.777939, 0.0], [-0.028987, 1.490772, 17.769768]], "positions": [[1.704071, 2.037341, 14.023893], [3.450265, 3.585404, 14.588888], [1.696035, 5.123856, 15.454782], [1.697101, 2.8191, 16.277397], [3.450869, 4.349364, 16.954026], [6.92452, 1.967917, 17.777547], [1.703175, 2.015744, 1.038519], [3.511496, 3.620725, 1.374236], [3.500797, 1.209809, 2.514736], [1.689899, 1.991389, 4.061138], [1.800962, 7.437884, 3.590514], [6.943648, 8.263726, 12.912796], [1.73169, 2.001175, 11.83141], [3.471209, 3.562418, 11.262242], [3.473858, 1.213054, 10.413146], [1.736512, 2.789018, 9.591828], [1.73928, 8.220439, 8.849504], [3.478478, 1.99416, 8.058809], [1.723295, 3.546903, 7.244739], [1.730092, 1.215661, 6.487572], [3.483545, 2.76402, 5.743515], [3.488729, 0.473462, 4.981306], [3.446885, 5.891753, 14.020126], [5.185727, 7.469728, 14.548465], [3.449207, 9.017661, 15.416849], [3.436488, 6.692026, 16.228949], [5.180998, 8.230933, 16.92221], [1.658584, 5.951042, 17.861295], [3.492034, 5.957835, 0.761317], [5.164729, 7.502077, 1.384171], [5.081015, 5.18618, 2.473688], [3.492918, 5.853208, 4.25029], [3.485189, 3.535884, 3.556566], [1.711612, 4.367988, 12.935818], [3.472744, 5.888415, 11.837375], [5.21051, 7.453769, 11.254652], [5.211788, 5.090613, 10.430339], [3.475738, 6.675533, 9.608866], [3.476878, 4.320468, 8.852888], [5.218623, 5.866792, 8.095252], [3.48026, 7.428918, 7.284579], [3.482344, 5.068423, 6.517969], [5.23157, 6.611309, 5.78534], [5.311761, 4.309125, 4.853848], [5.195258, 2.035119, 14.024903], [6.927843, 3.596362, 14.647765], [5.196493, 5.126091, 15.444869], [5.193549, 2.815694, 16.282694], [6.889813, 4.346927, 17.083016], [3.443154, 2.077519, 17.780974], [5.26858, 2.068646, 0.999542], [7.438134, 3.422114, 1.08284], [6.950746, 0.937087, 2.530075], [5.278684, 1.989332, 4.054874], [5.174377, 7.415886, 3.584096], [3.461957, 8.268687, 12.913401], [5.213134, 2.002161, 11.831622], [6.949683, 3.561827, 11.253564], [6.951933, 1.212989, 10.408469], [5.215222, 2.788906, 9.591176], [5.214934, 8.220124, 8.849713], [6.957478, 1.99763, 8.048115], [5.238207, 3.547399, 7.242827], [5.233658, 1.216822, 6.489045], [6.96216, 2.759204, 5.635516], [6.960286, 0.402732, 4.969172], [6.930732, 5.908687, 14.027641], [1.717317, 7.47042, 14.553764], [6.926813, 9.005291, 15.411523], [6.921858, 6.714663, 16.259262], [1.711963, 8.230509, 16.926181], [5.196519, 5.942389, 17.787696], [6.918967, 5.969607, 0.974342], [1.78513, 7.463137, 1.387529], [1.920577, 5.240052, 2.51559], [6.964741, 5.85736, 4.006478], [6.945319, 3.545001, 2.947563], [5.210728, 4.369148, 12.935721], [6.950559, 5.887509, 11.839609], [1.732763, 7.45316, 11.253427], [1.735006, 5.090621, 10.430657], [6.953899, 6.675583, 9.611729], [6.955311, 4.324636, 8.854307], [1.737424, 5.867236, 8.095583], [6.958741, 7.429614, 7.294568], [6.96046, 5.090867, 6.488634], [1.734489, 6.612641, 5.785526], [1.666467, 4.310684, 4.862856]]}, "relaxed_by_dft_angstrom": {"symbols": ["Ni", "Ni", "Ni", "Ni", "Ni", "Ni", "Ni", "Ni", "Ni", "Ni", "Ni", "Ni", "Ni", "Ni", "Ni", "Ni", "Ni", "Ni", "Ni", "Ni", "Ni", "Ni", "Ni", "Ni", "Ni", "Ni", "Ni", "Ni", "Ni", "Ni", "Ni", "Ni", "Ni", "Ni", "Ni", "Ni", "Ni", "Ni", "Ni", "Ni", "Ni", "Ni", "Ni", "Ni", "Ni", "Ni", "Ni", "Ni", "Ni", "Ni", "Ni", "O", "Ni", "Ni", "Ni", "Ni", "Ni", "Ni", "Ni", "Ni", "Ni", "Ni", "Ni", "Ni", "Ni", "Ni", "Ni", "Ni", "Ni", "Ni", "Ni", "Ni", "Ni", "Ni", "Ni", "Ni", "Ni", "Ni", "Ni", "Ni", "Ni", "Ni", "Ni", "Ni", "Ni", "Ni", "Ni", "Ni"], "cell": [[6.9568, 0.0, 0.0], [0.0, 7.777939, 0.0], [-0.028987, 1.490772, 17.769768]], "positions": [[1.708653, 2.032155, 14.025349], [3.4559, 3.573891, 14.585614], [1.708141, 5.114135, 15.451989], [1.709365, 2.814793, 16.28383], [3.459074, 4.339399, 16.958463], [6.927826, 1.983384, 17.78871], [1.758741, 2.015111, 1.003768], [3.535386, 3.64678, 1.389259], [3.494764, 1.184832, 2.506485], [1.70782, 1.998107, 4.067054], [1.775618, 7.431619, 3.581713], [6.944546, 8.259494, 12.913852], [1.727376, 1.99929, 11.830599], [3.46867, 3.560318, 11.262895], [3.471337, 1.209423, 10.418929], [1.733253, 2.78883, 9.594146], [1.735265, 8.222042, 8.851448], [3.474011, 1.994201, 8.066752], [1.725618, 3.549445, 7.251899], [1.727445, 1.218476, 6.489491], [3.476377, 2.75748, 5.749147], [3.48086, 0.463854, 4.966804], [3.451612, 5.889031, 14.025124], [5.191968, 7.464853, 14.55262], [3.456835, 9.008601, 15.420787], [3.440127, 6.687756, 16.244089], [5.198246, 8.224278, 16.927012], [1.693134, 5.956004, 17.837495], [3.49555, 5.953359, 0.79287], [5.186623, 7.490852, 1.382739], [5.110482, 5.189476, 2.483938], [3.47973, 5.866178, 4.200513], [3.474665, 3.55306, 3.558991], [1.712481, 4.360403, 12.933986], [3.470746, 5.886461, 11.83809], [5.208135, 7.452609, 11.256634], [5.2087, 5.092193, 10.425376], [3.472225, 6.676154, 9.605473], [3.472417, 4.323879, 8.854144], [5.209978, 5.87184, 8.084847], [3.474998, 7.437719, 7.281024], [3.475403, 5.085359, 6.505035], [5.227523, 6.629551, 5.778876], [5.281787, 4.326693, 4.86606], [5.200195, 2.031153, 14.024273], [6.93474, 3.591937, 14.649757], [5.198906, 5.118425, 15.444271], [5.20119, 2.811682, 16.282344], [6.894617, 4.344137, 17.079374], [3.45453, 2.04838, 17.778242], [5.225933, 2.061806, 0.976142], [7.467999, 3.413231, 1.111296], [6.957908, 0.953453, 2.532134], [5.241169, 1.997073, 4.057338], [5.184704, 7.421991, 3.577412], [3.463188, 8.264096, 12.916852], [5.213366, 2.000335, 11.830256], [6.948113, 3.563107, 11.248082], [6.94938, 1.210811, 10.406576], [5.211259, 2.788935, 9.593525], [5.210808, 8.221261, 8.851138], [6.952053, 2.001512, 8.049502], [5.223425, 3.54969, 7.247774], [5.225884, 1.220574, 6.490636], [6.956308, 2.774314, 5.642304], [6.954039, 0.43862, 4.956251], [6.934437, 5.900922, 14.030061], [1.7214, 7.463563, 14.560726], [6.931643, 9.006598, 15.415311], [6.924824, 6.707579, 16.258596], [1.713291, 8.227221, 16.925863], [5.19438, 5.942723, 17.783433], [6.932346, 5.974379, 0.932016], [1.784162, 7.457221, 1.38522], [1.882125, 5.221956, 2.509659], [6.954509, 5.866002, 4.043979], [6.921972, 3.512318, 3.006889], [5.210281, 4.362967, 12.931029], [6.948754, 5.885188, 11.837895], [1.731578, 7.45242, 11.256242], [1.732835, 5.092604, 10.426044], [6.950366, 6.674307, 9.607471], [6.950832, 4.329099, 8.847351], [1.736806, 5.872296, 8.084985], [6.953631, 7.437062, 7.290634], [6.953877, 5.092029, 6.486242], [1.724832, 6.629696, 5.778517], [1.680187, 4.32228, 4.874287]]}}, {"cell": "Σ5(210) tilt boundary with one O", "site": "interstitial, 5 neighbours at 1.83–2.31 Å and the next at 2.89", "energy_from_the_grain_eV": -1.075, "dft_version": "0.2.0", "k_mesh": [5, 4, 2], "energy_eV": -514942.01537922246, "stress_GPa": [[0.0022, -0.4724, 0.9595], [-0.4724, 1.0505, 0.3631], [0.9595, 0.3631, -2.7149]], "total_site_moment_bohr_magnetons": 71.69, "start_made_by": "relaxation in the learned potential PET-MAD", "start_angstrom": {"symbols": ["Ni", "Ni", "Ni", "Ni", "Ni", "Ni", "Ni", "Ni", "Ni", "Ni", "Ni", "Ni", "Ni", "Ni", "Ni", "Ni", "Ni", "Ni", "Ni", "Ni", "Ni", "Ni", "Ni", "Ni", "Ni", "Ni", "Ni", "Ni", "Ni", "Ni", "Ni", "Ni", "Ni", "Ni", "Ni", "Ni", "Ni", "Ni", "Ni", "Ni", "Ni", "Ni", "Ni", "Ni", "Ni", "Ni", "Ni", "Ni", "Ni", "Ni", "Ni", "Ni", "Ni", "Ni", "Ni", "Ni", "Ni", "Ni", "Ni", "Ni", "Ni", "Ni", "Ni", "Ni", "Ni", "Ni", "Ni", "Ni", "Ni", "Ni", "Ni", "Ni", "Ni", "Ni", "Ni", "Ni", "Ni", "Ni", "Ni", "Ni", "Ni", "Ni", "Ni", "Ni", "Ni", "Ni", "Ni", "Ni", "O"], "cell": [[6.9568, 0.0, 0.0], [0.0, 7.777939, 0.0], [-0.028987, 1.490772, 17.769768]], "positions": [[1.70274, 1.918849, 14.026813], [3.37936, 3.444319, 14.715652], [1.680244, 5.014188, 15.454119], [1.663203, 2.692375, 16.278614], [3.408048, 4.24325, 16.9894], [6.89234, 1.937145, 17.77241], [1.715303, 1.995265, 0.86378], [3.453597, 3.565984, 1.402829], [3.475318, 1.209873, 2.470275], [1.752449, 2.044672, 4.100787], [1.753627, 7.497755, 3.54648], [6.949185, 8.36183, 12.905555], [1.850211, 2.0284, 11.833589], [3.480899, 3.616553, 11.143916], [3.551101, 1.288146, 10.346491], [1.776338, 2.817764, 9.564933], [1.777632, 8.277925, 8.798662], [3.519325, 2.046614, 8.047302], [1.763023, 3.602206, 7.256008], [1.762614, 1.26896, 6.483292], [3.501413, 2.8065, 5.758319], [3.497185, 0.508802, 4.937689], [3.409485, 5.834246, 14.050659], [5.194272, 7.352377, 14.554936], [3.405289, 8.859722, 15.426485], [3.414158, 6.594126, 16.264474], [5.160545, 8.125236, 16.931783], [1.679513, 5.833524, 17.780077], [3.453963, 5.885564, 0.84874], [5.18856, 7.440837, 1.376344], [5.216061, 5.104338, 2.476488], [3.491475, 5.936256, 4.100022], [3.492858, 3.609694, 3.5662], [1.837752, 4.285189, 12.955348], [3.425802, 5.941771, 11.83342], [5.225931, 7.518895, 11.210557], [5.205673, 5.202431, 10.341439], [3.50725, 6.738819, 9.558319], [3.504553, 4.379077, 8.791229], [5.24504, 5.937572, 8.047326], [3.511138, 7.49949, 7.249905], [3.502741, 5.159347, 6.47839], [5.240309, 6.699486, 5.746045], [5.236778, 4.396019, 4.944148], [5.129412, 1.879302, 14.043328], [6.901494, 3.436209, 14.621612], [5.140076, 5.01817, 15.477007], [5.155753, 2.7001, 16.265596], [6.895581, 4.241111, 16.957748], [3.419479, 1.933238, 17.760611], [5.192236, 1.996069, 0.857704], [6.930644, 3.557235, 1.391865], [6.951258, 1.210177, 2.471404], [5.23075, 2.044962, 4.101927], [5.23258, 7.497947, 3.545986], [3.472736, 8.197975, 12.921012], [5.216568, 2.021033, 11.826151], [7.088113, 3.517888, 11.196195], [6.999102, 1.23543, 10.408668], [5.268291, 2.841926, 9.574737], [5.261844, 8.267131, 8.822718], [6.986231, 2.040473, 8.06437], [5.250195, 3.605974, 7.259751], [5.247042, 1.26858, 6.485281], [6.978958, 2.806482, 5.757525], [6.974681, 0.507684, 4.938204], [6.885125, 5.729873, 14.05437], [1.642245, 7.353627, 14.52135], [6.902434, 8.896725, 15.422063], [6.897939, 6.592684, 16.248373], [1.672241, 8.119652, 16.932862], [5.162637, 5.837353, 17.7823], [6.93341, 5.88381, 0.841802], [1.712811, 7.44259, 1.375798], [1.73293, 5.104884, 2.475921], [6.96981, 5.935295, 4.102666], [6.971796, 3.607454, 3.559294], [4.897307, 4.138335, 13.130591], [7.241179, 6.1862, 11.894942], [1.865964, 7.595776, 11.137653], [1.781767, 5.155353, 10.350371], [7.006947, 6.736713, 9.568358], [6.996749, 4.385273, 8.807305], [1.770279, 5.940052, 8.041357], [6.982234, 7.493807, 7.25306], [6.98049, 5.159852, 6.482575], [1.762137, 6.700466, 5.747923], [1.755431, 4.396545, 4.944684], [6.062924, 4.84179, 11.925784]]}, "relaxed_by_dft_angstrom": {"symbols": ["Ni", "Ni", "Ni", "Ni", "Ni", "Ni", "Ni", "Ni", "Ni", "Ni", "Ni", "Ni", "Ni", "Ni", "Ni", "Ni", "Ni", "Ni", "Ni", "Ni", "Ni", "Ni", "Ni", "Ni", "Ni", "Ni", "Ni", "Ni", "Ni", "Ni", "Ni", "Ni", "Ni", "Ni", "Ni", "Ni", "Ni", "Ni", "Ni", "Ni", "Ni", "Ni", "Ni", "Ni", "Ni", "Ni", "Ni", "Ni", "Ni", "Ni", "Ni", "Ni", "Ni", "Ni", "Ni", "Ni", "Ni", "Ni", "Ni", "Ni", "Ni", "Ni", "Ni", "Ni", "Ni", "Ni", "Ni", "Ni", "Ni", "Ni", "Ni", "Ni", "Ni", "Ni", "Ni", "Ni", "Ni", "Ni", "Ni", "Ni", "Ni", "Ni", "Ni", "Ni", "Ni", "Ni", "Ni", "Ni", "O"], "cell": [[6.9568, 0.0, 0.0], [0.0, 7.777939, 0.0], [-0.028987, 1.490772, 17.769768]], "positions": [[1.67683, 1.927432, 14.023628], [3.342947, 3.44406, 14.707873], [1.647067, 5.009639, 15.436994], [1.63717, 2.684401, 16.281745], [3.381143, 4.235311, 16.979822], [6.87135, 1.930057, 17.772181], [1.698217, 1.987564, 0.863156], [3.434107, 3.555736, 1.396123], [3.470975, 1.203994, 2.469411], [1.760539, 2.043809, 4.092728], [1.763379, 7.497636, 3.545768], [6.920371, 8.379808, 12.913389], [1.84237, 2.036363, 11.82714], [3.487407, 3.607188, 11.16608], [3.573638, 1.300202, 10.349602], [1.79084, 2.828221, 9.561913], [1.795836, 8.285596, 8.802658], [3.537074, 2.049026, 8.047967], [1.781074, 3.607453, 7.260488], [1.777818, 1.273484, 6.482797], [3.513089, 2.811441, 5.754735], [3.50649, 0.510357, 4.936922], [3.389357, 5.818929, 14.05277], [5.164731, 7.350509, 14.546768], [3.381529, 8.863487, 15.420136], [3.394893, 6.592929, 16.255483], [5.140995, 8.121127, 16.925878], [1.661355, 5.827684, 17.77074], [3.438707, 5.880209, 0.844091], [5.172444, 7.427257, 1.378775], [5.213781, 5.101024, 2.472418], [3.498006, 5.933054, 4.097188], [3.503211, 3.609223, 3.558578], [1.847929, 4.287384, 12.943892], [3.435691, 5.935914, 11.833794], [5.246988, 7.515497, 11.231165], [5.234693, 5.197098, 10.382195], [3.540676, 6.741665, 9.56507], [3.534883, 4.383103, 8.808336], [5.267952, 5.936007, 8.056894], [3.525557, 7.498781, 7.254808], [3.51682, 5.161749, 6.484506], [5.251174, 6.700951, 5.748849], [5.246738, 4.398936, 4.942449], [5.101479, 1.893657, 14.037168], [6.879041, 3.432031, 14.626275], [5.112375, 5.005381, 15.473257], [5.134276, 2.694824, 16.261589], [6.873882, 4.235353, 16.95493], [3.400229, 1.926286, 17.761878], [5.175089, 1.989048, 0.853256], [6.911498, 3.547068, 1.389866], [6.945432, 1.203939, 2.473006], [5.238545, 2.042853, 4.099087], [5.241007, 7.4961, 3.549289], [3.461314, 8.209616, 12.916795], [5.231412, 2.036622, 11.820665], [7.092296, 3.529425, 11.197761], [7.00995, 1.237475, 10.409295], [5.283961, 2.847797, 9.574937], [5.278384, 8.267826, 8.827633], [7.00151, 2.043612, 8.065043], [5.263059, 3.610821, 7.261358], [5.260084, 1.270126, 6.486671], [6.992062, 2.810855, 5.755946], [6.986556, 0.509286, 4.938806], [6.835477, 5.727575, 14.028243], [1.617726, 7.34446, 14.499216], [6.87947, 8.895784, 15.41321], [6.873137, 6.577921, 16.220467], [1.650336, 8.111888, 16.922798], [5.142548, 5.831582, 17.7777], [6.916709, 5.873046, 0.823872], [1.689628, 7.426024, 1.375297], [1.726832, 5.100781, 2.469414], [6.978401, 5.933403, 4.102754], [6.980477, 3.608785, 3.556926], [4.875187, 4.142456, 13.14518], [7.329374, 6.236483, 11.916311], [1.908307, 7.59502, 11.107687], [1.803241, 5.152139, 10.343001], [7.017619, 6.734218, 9.577821], [7.009683, 4.39018, 8.819], [1.78623, 5.940015, 8.049312], [6.999427, 7.496072, 7.259617], [6.996492, 5.161456, 6.486201], [1.775144, 6.702509, 5.749621], [1.767746, 4.398302, 4.940874], [6.113635, 4.869202, 12.013112]]}}, {"cell": "clean Σ9(221) tilt boundary", "dft_version": "0.2.0", "k_mesh": [5, 5, 2], "energy_eV": -561138.5082560682, "stress_GPa": [[1.4584, -0.0, 0.0], [-0.0, -0.1694, -0.0], [0.0, -0.0, -0.5328]], "total_site_moment_bohr_magnetons": 76.3, "start_made_by": "relaxation in the learned potential PET-OMat", "start_angstrom": {"symbols": ["Ni", "Ni", "Ni", "Ni", "Ni", "Ni", "Ni", "Ni", "Ni", "Ni", "Ni", "Ni", "Ni", "Ni", "Ni", "Ni", "Ni", "Ni", "Ni", "Ni", "Ni", "Ni", "Ni", "Ni", "Ni", "Ni", "Ni", "Ni", "Ni", "Ni", "Ni", "Ni", "Ni", "Ni", "Ni", "Ni", "Ni", "Ni", "Ni", "Ni", "Ni", "Ni", "Ni", "Ni", "Ni", "Ni", "Ni", "Ni", "Ni", "Ni", "Ni", "Ni", "Ni", "Ni", "Ni", "Ni", "Ni", "Ni", "Ni", "Ni", "Ni", "Ni", "Ni", "Ni", "Ni", "Ni", "Ni", "Ni", "Ni", "Ni", "Ni", "Ni", "Ni", "Ni", "Ni", "Ni", "Ni", "Ni", "Ni", "Ni", "Ni", "Ni", "Ni", "Ni", "Ni", "Ni", "Ni", "Ni", "Ni", "Ni", "Ni", "Ni", "Ni", "Ni", "Ni", "Ni"], "cell": [[7.378801, -0.0, -0.0], [0.0, 7.378801, -0.0], [0.0, 0.0, 19.057389]], "positions": [[3.07473, 4.954453, 14.376013], [4.304531, 1.265053, 15.427289], [3.07473, 3.251976, 15.909833], [4.304531, 5.379614, 16.408877], [3.07473, 7.372618, 17.054974], [4.304531, 2.057032, 17.678856], [3.07473, 4.133414, 18.191449], [4.304531, 6.157367, 18.790021], [0.61513, 0.814702, 0.331964], [1.84493, 2.904012, 0.885254], [0.61513, 4.940148, 1.484586], [1.84493, 6.964101, 2.083158], [0.61513, 1.661682, 2.595752], [1.84493, 3.724896, 3.219634], [0.61513, 5.717901, 3.86573], [1.84493, 0.466738, 4.364774], [1.84493, 6.941376, 13.893469], [3.07473, 1.690213, 13.394425], [1.84493, 3.683218, 12.748328], [3.07473, 5.746432, 12.124446], [1.84493, 0.444014, 11.611853], [3.07473, 2.467966, 11.013281], [1.84493, 4.504102, 10.413949], [3.07473, 6.593412, 9.860659], [1.84493, 1.250748, 9.261327], [3.07473, 3.2747, 8.662755], [1.84493, 5.351082, 8.150161], [3.07473, 0.035496, 7.526279], [1.84493, 2.0285, 6.880183], [3.07473, 4.156139, 6.381139], [1.84493, 6.143061, 5.898594], [3.07473, 2.453661, 4.847318], [5.534331, 4.954453, 14.376013], [6.764131, 1.265053, 15.427289], [5.534331, 3.251976, 15.909833], [6.764131, 5.379614, 16.408877], [5.534331, 7.372618, 17.054974], [6.764131, 2.057032, 17.678856], [5.534331, 4.133414, 18.191449], [6.764131, 6.157367, 18.790021], [3.07473, 0.814702, 0.331964], [4.304531, 2.904012, 0.885254], [3.07473, 4.940148, 1.484586], [4.304531, 6.964101, 2.083158], [3.07473, 1.661682, 2.595752], [4.304531, 3.724896, 3.219634], [3.07473, 5.717901, 3.86573], [4.304531, 0.466738, 4.364774], [4.304531, 6.941376, 13.893469], [5.534331, 1.690213, 13.394425], [4.304531, 3.683218, 12.748328], [5.534331, 5.746432, 12.124446], [4.304531, 0.444014, 11.611853], [5.534331, 2.467966, 11.013281], [4.304531, 4.504102, 10.413949], [5.534331, 6.593412, 9.860659], [4.304531, 1.250748, 9.261327], [5.534331, 3.2747, 8.662755], [4.304531, 5.351082, 8.150161], [5.534331, 0.035496, 7.526279], [4.304531, 2.0285, 6.880183], [5.534331, 4.156139, 6.381139], [4.304531, 6.143061, 5.898594], [5.534331, 2.453661, 4.847318], [0.61513, 4.954453, 14.376013], [1.84493, 1.265053, 15.427289], [0.61513, 3.251976, 15.909833], [1.84493, 5.379614, 16.408877], [0.61513, 7.372618, 17.054974], [1.84493, 2.057032, 17.678856], [0.61513, 4.133414, 18.191449], [1.84493, 6.157367, 18.790021], [5.534331, 0.814702, 0.331964], [6.764131, 2.904012, 0.885254], [5.534331, 4.940148, 1.484586], [6.764131, 6.964101, 2.083158], [5.534331, 1.661682, 2.595752], [6.764131, 3.724896, 3.219634], [5.534331, 5.717901, 3.86573], [6.764131, 0.466738, 4.364774], [6.764131, 6.941376, 13.893469], [0.61513, 1.690213, 13.394425], [6.764131, 3.683218, 12.748328], [0.61513, 5.746432, 12.124446], [6.764131, 0.444014, 11.611853], [0.61513, 2.467966, 11.013281], [6.764131, 4.504102, 10.413949], [0.61513, 6.593412, 9.860659], [6.764131, 1.250748, 9.261327], [0.61513, 3.2747, 8.662755], [6.764131, 5.351082, 8.150161], [0.61513, 0.035496, 7.526279], [6.764131, 2.0285, 6.880183], [0.61513, 4.156139, 6.381139], [6.764131, 6.143061, 5.898594], [0.61513, 2.453661, 4.847318]]}, "relaxed_by_dft_angstrom": {"symbols": ["Ni", "Ni", "Ni", "Ni", "Ni", "Ni", "Ni", "Ni", "Ni", "Ni", "Ni", "Ni", "Ni", "Ni", "Ni", "Ni", "Ni", "Ni", "Ni", "Ni", "Ni", "Ni", "Ni", "Ni", "Ni", "Ni", "Ni", "Ni", "Ni", "Ni", "Ni", "Ni", "Ni", "Ni", "Ni", "Ni", "Ni", "Ni", "Ni", "Ni", "Ni", "Ni", "Ni", "Ni", "Ni", "Ni", "Ni", "Ni", "Ni", "Ni", "Ni", "Ni", "Ni", "Ni", "Ni", "Ni", "Ni", "Ni", "Ni", "Ni", "Ni", "Ni", "Ni", "Ni", "Ni", "Ni", "Ni", "Ni", "Ni", "Ni", "Ni", "Ni", "Ni", "Ni", "Ni", "Ni", "Ni", "Ni", "Ni", "Ni", "Ni", "Ni", "Ni", "Ni", "Ni", "Ni", "Ni", "Ni", "Ni", "Ni", "Ni", "Ni", "Ni", "Ni", "Ni", "Ni"], "cell": [[7.378801, 0.0, 0.0], [0.0, 7.378801, 0.0], [0.0, 0.0, 19.057389]], "positions": [[3.07473, 4.957067, 14.374823], [4.304531, 1.267666, 15.428479], [3.07473, 3.258985, 15.918489], [4.304531, 5.375549, 16.419784], [3.07473, 7.376169, 17.06123], [4.304531, 2.056796, 17.678115], [3.07473, 4.130511, 18.196071], [4.304531, 6.160526, 18.795124], [0.61513, 0.817953, 0.330651], [1.84493, 2.90076, 0.886568], [0.61513, 4.936989, 1.479484], [1.84493, 6.967003, 2.078536], [0.61513, 1.661918, 2.596492], [1.84493, 3.721346, 3.213377], [0.61513, 5.721965, 3.854824], [1.84493, 0.459728, 4.356119], [1.84493, 6.948386, 13.884813], [3.07473, 1.686149, 13.383518], [1.84493, 3.686769, 12.742072], [3.07473, 5.746197, 12.125187], [1.84493, 0.441111, 11.607231], [3.07473, 2.471125, 11.008178], [1.84493, 4.507354, 10.415262], [3.07473, 6.590161, 9.859345], [1.84493, 1.247589, 9.266429], [3.07473, 3.277603, 8.667377], [1.84493, 5.351318, 8.149421], [3.07473, 0.031945, 7.532536], [1.84493, 2.032565, 6.891089], [3.07473, 4.149129, 6.389794], [1.84493, 6.140448, 5.899784], [3.07473, 2.451047, 4.846129], [5.534331, 4.957067, 14.374823], [6.764131, 1.267666, 15.428479], [5.534331, 3.258985, 15.918489], [6.764131, 5.375549, 16.419784], [5.534331, 7.376169, 17.06123], [6.764131, 2.056796, 17.678115], [5.534331, 4.130511, 18.196071], [6.764131, 6.160526, 18.795124], [3.07473, 0.817953, 0.330651], [4.304531, 2.90076, 0.886568], [3.07473, 4.936989, 1.479484], [4.304531, 6.967003, 2.078536], [3.07473, 1.661918, 2.596492], [4.304531, 3.721346, 3.213377], [3.07473, 5.721965, 3.854824], [4.304531, 0.459728, 4.356119], [4.304531, 6.948386, 13.884813], [5.534331, 1.686149, 13.383518], [4.304531, 3.686769, 12.742072], [5.534331, 5.746197, 12.125187], [4.304531, 0.441111, 11.607231], [5.534331, 2.471125, 11.008178], [4.304531, 4.507354, 10.415262], [5.534331, 6.590161, 9.859345], [4.304531, 1.247589, 9.266429], [5.534331, 3.277603, 8.667377], [4.304531, 5.351318, 8.149421], [5.534331, 0.031945, 7.532536], [4.304531, 2.032565, 6.891089], [5.534331, 4.149129, 6.389794], [4.304531, 6.140448, 5.899784], [5.534331, 2.451047, 4.846129], [0.61513, 4.957067, 14.374823], [1.84493, 1.267666, 15.428479], [0.61513, 3.258985, 15.918489], [1.84493, 5.375549, 16.419784], [0.61513, 7.376169, 17.06123], [1.84493, 2.056796, 17.678115], [0.61513, 4.130511, 18.196071], [1.84493, 6.160526, 18.795124], [5.534331, 0.817953, 0.330651], [6.764131, 2.90076, 0.886568], [5.534331, 4.936989, 1.479484], [6.764131, 6.967003, 2.078536], [5.534331, 1.661918, 2.596492], [6.764131, 3.721346, 3.213377], [5.534331, 5.721965, 3.854824], [6.764131, 0.459728, 4.356119], [6.764131, 6.948386, 13.884813], [0.61513, 1.686149, 13.383518], [6.764131, 3.686769, 12.742072], [0.61513, 5.746197, 12.125187], [6.764131, 0.441111, 11.607231], [0.61513, 2.471125, 11.008178], [6.764131, 4.507354, 10.415262], [0.61513, 6.590161, 9.859345], [6.764131, 1.247589, 9.266429], [0.61513, 3.277603, 8.667377], [6.764131, 5.351318, 8.149421], [0.61513, 0.031945, 7.532536], [6.764131, 2.032565, 6.891089], [0.61513, 4.149129, 6.389794], [6.764131, 6.140448, 5.899784], [0.61513, 2.451047, 4.846129]]}}, {"cell": "Σ9(221) tilt boundary with one O", "site": "interstitial, with like sites only 2.46 Å apart, 6 neighbours at 1.94–2.07 Å and the next at 2.64, +0.2 µB", "energy_from_the_grain_eV": -1.339, "dft_version": "0.2.0", "k_mesh": [5, 5, 2], "energy_eV": -561705.3446793867, "stress_GPa": [[0.2343, -0.0, -0.0], [-0.0, -1.6128, 0.1956], [-0.0, 0.1956, -1.9523]], "total_site_moment_bohr_magnetons": 76.65, "start_made_by": "relaxation in the learned potential PET-MAD", "start_angstrom": {"symbols": ["Ni", "Ni", "Ni", "Ni", "Ni", "Ni", "Ni", "Ni", "Ni", "Ni", "Ni", "Ni", "Ni", "Ni", "Ni", "Ni", "Ni", "Ni", "Ni", "Ni", "Ni", "Ni", "Ni", "Ni", "Ni", "Ni", "Ni", "Ni", "Ni", "Ni", "Ni", "Ni", "Ni", "Ni", "Ni", "Ni", "Ni", "Ni", "Ni", "Ni", "Ni", "Ni", "Ni", "Ni", "Ni", "Ni", "Ni", "Ni", "Ni", "Ni", "Ni", "Ni", "Ni", "Ni", "Ni", "Ni", "Ni", "Ni", "Ni", "Ni", "Ni", "Ni", "Ni", "Ni", "Ni", "Ni", "Ni", "Ni", "Ni", "Ni", "Ni", "Ni", "Ni", "Ni", "Ni", "Ni", "Ni", "Ni", "Ni", "Ni", "Ni", "Ni", "Ni", "Ni", "Ni", "Ni", "Ni", "Ni", "Ni", "Ni", "Ni", "Ni", "Ni", "Ni", "Ni", "Ni", "O"], "cell": [[7.378801, 0.0, 0.0], [0.0, 7.378801, 0.0], [0.0, 0.0, 19.057389]], "positions": [[3.075205, 4.944945, 14.377959], [4.30532, 1.300049, 15.421929], [3.075205, 3.277616, 15.929955], [4.305226, 5.405838, 16.405058], [3.075205, 7.403677, 17.044194], [4.305057, 2.077547, 17.674435], [3.075205, 4.158798, 18.182037], [4.305474, 6.19269, 18.771539], [0.616523, 0.842705, 0.322215], [1.842406, 2.9262, 0.867421], [0.611793, 4.976665, 1.440014], [1.845785, 6.99647, 2.064869], [0.61419, 1.682323, 2.595861], [1.831296, 3.761234, 3.155633], [0.60737, 5.754264, 3.812759], [1.834113, 0.45513, 4.355797], [1.845663, 6.938582, 13.918808], [3.075205, 1.663208, 13.382199], [1.84482, 3.66766, 12.760389], [3.075205, 5.73458, 12.147885], [1.846635, 0.413369, 11.624409], [3.075205, 2.445894, 11.036809], [1.84213, 4.490446, 10.453999], [3.075205, 6.565088, 9.867069], [1.844078, 1.21156, 9.296907], [3.075205, 3.257297, 8.740269], [1.834081, 5.318429, 8.186437], [3.075205, -0.053794, 7.531543], [1.793558, 2.050486, 6.955338], [3.075205, 4.13949, 6.491095], [1.806475, 6.02436, 5.87404], [3.075205, 2.602699, 4.786098], [5.535716, 4.944204, 14.377276], [6.764605, 1.30158, 15.42239], [5.534926, 3.278238, 15.931891], [6.764605, 5.406788, 16.405647], [5.53428, 7.405144, 17.044168], [6.764605, 2.077368, 17.677175], [5.535491, 4.159246, 18.183508], [6.764605, 6.197119, 18.768114], [3.075205, 0.839229, 0.316551], [4.308003, 2.9262, 0.867421], [3.075205, 4.972581, 1.441337], [4.304624, 6.99647, 2.064869], [3.075205, 1.69098, 2.569181], [4.319113, 3.761234, 3.155633], [3.075205, 5.723404, 3.822848], [4.316296, 0.45513, 4.355797], [4.304746, 6.938582, 13.918808], [5.534635, 1.663559, 13.38047], [4.305589, 3.66766, 12.760389], [5.534824, 5.735713, 12.151501], [4.303774, 0.413369, 11.624409], [5.53581, 2.445725, 11.026441], [4.308279, 4.490446, 10.453999], [5.536454, 6.565085, 9.885571], [4.306331, 1.21156, 9.296907], [5.54299, 3.248559, 8.710027], [4.316328, 5.318429, 8.186437], [5.549104, -0.024094, 7.554097], [4.356851, 2.050486, 6.955338], [5.556645, 4.111823, 6.456455], [4.343934, 6.02436, 5.87404], [5.555318, 2.515079, 4.824228], [0.614693, 4.944204, 14.377276], [1.845089, 1.300049, 15.421929], [0.615484, 3.278238, 15.931891], [1.845183, 5.405838, 16.405058], [0.616129, 7.405144, 17.044168], [1.845352, 2.077547, 17.674435], [0.614918, 4.159246, 18.183508], [1.844935, 6.19269, 18.771539], [5.533886, 0.842705, 0.322215], [6.764605, 2.923014, 0.873392], [5.538616, 4.976665, 1.440014], [6.764605, 7.003061, 2.066234], [5.536219, 1.682323, 2.595861], [6.764605, 3.759726, 3.164671], [5.543039, 5.754264, 3.812759], [6.764605, 0.484196, 4.387028], [6.764605, 6.939584, 13.920167], [0.615774, 1.663559, 13.38047], [6.764605, 3.666651, 12.755576], [0.615585, 5.735713, 12.151501], [6.764605, 0.41781, 11.624871], [0.614599, 2.445725, 11.026441], [6.764605, 4.489857, 10.450041], [0.613955, 6.565085, 9.885571], [6.764605, 1.215361, 9.278903], [0.607419, 3.248559, 8.710027], [6.764605, 5.325705, 8.183474], [0.601305, -0.024094, 7.554097], [6.764605, 1.981694, 6.881985], [0.593764, 4.111823, 6.456455], [6.764605, 6.093034, 5.885997], [0.595091, 2.515079, 4.824228], [3.075205, 1.044352, 5.87105]]}, "relaxed_by_dft_angstrom": {"symbols": ["Ni", "Ni", "Ni", "Ni", "Ni", "Ni", "Ni", "Ni", "Ni", "Ni", "Ni", "Ni", "Ni", "Ni", "Ni", "Ni", "Ni", "Ni", "Ni", "Ni", "Ni", "Ni", "Ni", "Ni", "Ni", "Ni", "Ni", "Ni", "Ni", "Ni", "Ni", "Ni", "Ni", "Ni", "Ni", "Ni", "Ni", "Ni", "Ni", "Ni", "Ni", "Ni", "Ni", "Ni", "Ni", "Ni", "Ni", "Ni", "Ni", "Ni", "Ni", "Ni", "Ni", "Ni", "Ni", "Ni", "Ni", "Ni", "Ni", "Ni", "Ni", "Ni", "Ni", "Ni", "Ni", "Ni", "Ni", "Ni", "Ni", "Ni", "Ni", "Ni", "Ni", "Ni", "Ni", "Ni", "Ni", "Ni", "Ni", "Ni", "Ni", "Ni", "Ni", "Ni", "Ni", "Ni", "Ni", "Ni", "Ni", "Ni", "Ni", "Ni", "Ni", "Ni", "Ni", "Ni", "O"], "cell": [[7.378801, 0.0, 0.0], [0.0, 7.378801, 0.0], [0.0, 0.0, 19.057389]], "positions": [[3.075205, 4.953197, 14.381435], [4.305423, 1.287205, 15.424717], [3.075205, 3.269809, 15.920045], [4.304561, 5.393591, 16.412033], [3.075205, 7.394358, 17.048502], [4.305437, 2.071977, 17.671586], [3.075205, 4.148631, 18.184884], [4.306697, 6.179878, 18.777494], [0.616867, 0.83374, 0.318805], [1.841909, 2.919525, 0.867217], [0.612623, 4.961261, 1.45125], [1.843508, 6.985843, 2.065091], [0.614109, 1.676098, 2.584491], [1.832505, 3.751169, 3.171507], [0.611925, 5.747958, 3.822135], [1.836946, 0.461928, 4.33549], [1.846247, 6.944167, 13.90653], [3.075205, 1.673272, 13.387269], [1.845001, 3.675079, 12.762137], [3.075205, 5.736253, 12.147836], [1.847032, 0.425064, 11.623362], [3.075205, 2.454831, 11.034372], [1.842225, 4.495001, 10.448902], [3.075205, 6.573883, 9.873453], [1.84491, 1.223219, 9.291944], [3.075205, 3.260686, 8.722649], [1.835952, 5.32542, 8.18706], [3.075205, -0.058379, 7.552191], [1.783334, 2.071413, 6.951219], [3.075205, 4.157911, 6.464955], [1.804278, 6.050481, 5.878898], [3.075205, 2.600789, 4.788317], [5.535884, 4.954476, 14.380816], [6.764605, 1.287716, 15.426505], [5.535069, 3.270386, 15.920405], [6.764605, 5.395133, 16.411645], [5.533757, 7.394118, 17.048549], [6.764605, 2.072654, 17.673499], [5.536258, 4.148814, 18.183609], [6.764605, 6.183779, 18.775269], [3.075205, 0.83134, 0.313813], [4.3085, 2.919525, 0.867217], [3.075205, 4.959495, 1.451623], [4.306901, 6.985843, 2.065091], [3.075205, 1.686287, 2.561256], [4.317904, 3.751169, 3.171507], [3.075205, 5.728507, 3.832816], [4.313463, 0.461928, 4.33549], [4.304162, 6.944167, 13.90653], [5.534804, 1.672969, 13.386558], [4.305408, 3.675079, 12.762137], [5.53273, 5.740424, 12.148097], [4.303377, 0.425064, 11.623362], [5.536776, 2.455215, 11.026708], [4.308184, 4.495001, 10.448902], [5.53532, 6.574467, 9.883571], [4.305499, 1.223219, 9.291944], [5.535241, 3.257136, 8.704447], [4.314457, 5.32542, 8.18706], [5.555011, -0.013769, 7.555159], [4.367075, 2.071413, 6.951219], [5.549476, 4.122501, 6.440746], [4.346132, 6.050481, 5.878898], [5.552311, 2.495195, 4.825322], [0.614526, 4.954476, 14.380816], [1.844987, 1.287205, 15.424717], [0.61534, 3.270386, 15.920405], [1.845848, 5.393591, 16.412033], [0.616652, 7.394118, 17.048549], [1.844972, 2.071977, 17.671586], [0.614151, 4.148814, 18.183609], [1.843712, 6.179878, 18.777494], [5.533542, 0.83374, 0.318805], [6.764605, 2.914202, 0.875726], [5.537786, 4.961261, 1.45125], [6.764605, 6.990999, 2.065044], [5.5363, 1.676098, 2.584491], [6.764605, 3.754829, 3.182006], [5.538484, 5.747958, 3.822135], [6.764605, 0.478147, 4.36706], [6.764605, 6.945001, 13.90844], [0.615605, 1.672969, 13.386558], [6.764605, 3.674566, 12.756815], [0.61768, 5.740424, 12.148097], [6.764605, 0.427798, 11.62379], [0.613633, 2.455215, 11.026708], [6.764605, 4.500121, 10.449022], [0.615089, 6.574467, 9.883571], [6.764605, 1.225895, 9.277612], [0.615168, 3.257136, 8.704447], [6.764605, 5.329219, 8.179989], [0.595398, -0.013769, 7.555159], [6.764605, 2.006109, 6.898028], [0.600933, 4.122501, 6.440746], [6.764605, 6.111281, 5.889824], [0.598098, 2.495195, 4.825322], [3.075205, 0.988958, 5.913326]]}}, {"cell": "Σ9(221) tilt boundary with one O", "site": "interstitial, with like sites only 2.46 Å apart, 5 neighbours at 1.87–1.92 Å and the next at 2.81, +0.2 µB", "energy_from_the_grain_eV": -1.323, "dft_version": "0.2.0", "k_mesh": [5, 5, 2], "energy_eV": -561705.3234657097, "stress_GPa": [[0.0368, -0.0, -0.0], [-0.0, -1.9976, -0.1811], [-0.0, -0.1811, -2.124]], "total_site_moment_bohr_magnetons": 76.52, "start_made_by": "relaxation in the learned potential PET-MAD", "start_angstrom": {"symbols": ["Ni", "Ni", "Ni", "Ni", "Ni", "Ni", "Ni", "Ni", "Ni", "Ni", "Ni", "Ni", "Ni", "Ni", "Ni", "Ni", "Ni", "Ni", "Ni", "Ni", "Ni", "Ni", "Ni", "Ni", "Ni", "Ni", "Ni", "Ni", "Ni", "Ni", "Ni", "Ni", "Ni", "Ni", "Ni", "Ni", "Ni", "Ni", "Ni", "Ni", "Ni", "Ni", "Ni", "Ni", "Ni", "Ni", "Ni", "Ni", "Ni", "Ni", "Ni", "Ni", "Ni", "Ni", "Ni", "Ni", "Ni", "Ni", "Ni", "Ni", "Ni", "Ni", "Ni", "Ni", "Ni", "Ni", "Ni", "Ni", "Ni", "Ni", "Ni", "Ni", "Ni", "Ni", "Ni", "Ni", "Ni", "Ni", "Ni", "Ni", "Ni", "Ni", "Ni", "Ni", "Ni", "Ni", "Ni", "Ni", "Ni", "Ni", "Ni", "Ni", "Ni", "Ni", "Ni", "Ni", "O"], "cell": [[7.378801, 0.0, 0.0], [0.0, 7.378801, 0.0], [0.0, 0.0, 19.057389]], "positions": [[3.078392, 4.997279, 14.388226], [4.309319, 1.257552, 15.431777], [3.078392, 3.251128, 15.883896], [4.30841, 5.355083, 16.427412], [3.078392, 7.358456, 17.047012], [4.308919, 2.046146, 17.655543], [3.078392, 4.103145, 18.17626], [4.311396, 6.138501, 18.773405], [0.616857, 0.804126, 0.302328], [1.847852, 2.874818, 0.866364], [0.61317, 4.908213, 1.463232], [1.836708, 6.939772, 2.026853], [0.610477, 1.638949, 2.573673], [1.804741, 3.673344, 3.19069], [0.589415, 5.710285, 3.84854], [1.809454, 0.420795, 4.286548], [1.848746, 6.972945, 13.878466], [3.078392, 1.7226, 13.408059], [1.848593, 3.720751, 12.76994], [3.078392, 5.773971, 12.136788], [1.848819, 0.475288, 11.628088], [3.078392, 2.508364, 11.04383], [1.848631, 4.539227, 10.440715], [3.078392, 6.621009, 9.882811], [1.849209, 1.285834, 9.311939], [3.078392, 3.32144, 8.701992], [1.844169, 5.385641, 8.171538], [3.078392, 0.067607, 7.578348], [1.83086, 2.064364, 6.969558], [3.078392, 4.172873, 6.439325], [1.827194, 6.22017, 5.934625], [3.078392, 2.24414, 4.918782], [5.538693, 4.997377, 14.389553], [6.767793, 1.259469, 15.433815], [5.537884, 3.252918, 15.887495], [6.767793, 5.355224, 16.431426], [5.538716, 7.359397, 17.051232], [6.767793, 2.049348, 17.658506], [5.537868, 4.107143, 18.183296], [6.767793, 6.139512, 18.783583], [3.078392, 0.799129, 0.294172], [4.308933, 2.874818, 0.866364], [3.078392, 4.913567, 1.431745], [4.320077, 6.939772, 2.026853], [3.078392, 1.604853, 2.557741], [4.352043, 3.673344, 3.19069], [3.078392, 5.809023, 3.822614], [4.347331, 0.420795, 4.286548], [4.308039, 6.972945, 13.878466], [5.538046, 1.722411, 13.406016], [4.308191, 3.720751, 12.76994], [5.537962, 5.774197, 12.138358], [4.307966, 0.475288, 11.628088], [5.538405, 2.508701, 11.042796], [4.308154, 4.539227, 10.440715], [5.538248, 6.620354, 9.885395], [4.307575, 1.285834, 9.311939], [5.538494, 3.317634, 8.706479], [4.312615, 5.385641, 8.171538], [5.545382, 0.065938, 7.581761], [4.325924, 2.064364, 6.969558], [5.557906, 4.168603, 6.413863], [4.329591, 6.22017, 5.934625], [5.567494, 2.389166, 4.888461], [0.618092, 4.997377, 14.389553], [1.847465, 1.257552, 15.431777], [0.618901, 3.252918, 15.887495], [1.848375, 5.355083, 16.427412], [0.618068, 7.359397, 17.051232], [1.847866, 2.046146, 17.655543], [0.618917, 4.107143, 18.183296], [1.845389, 6.138501, 18.773405], [5.539928, 0.804126, 0.302328], [6.767793, 2.879327, 0.871092], [5.543615, 4.908213, 1.463232], [6.767793, 6.945347, 2.044307], [5.546308, 1.638949, 2.573673], [6.767793, 3.682815, 3.216666], [5.56737, 5.710285, 3.84854], [6.767793, 0.423278, 4.310845], [6.767793, 6.974094, 13.879732], [0.618739, 1.722411, 13.406016], [6.767793, 3.720924, 12.770249], [0.618823, 5.774197, 12.138358], [6.767793, 0.475489, 11.628841], [0.61838, 2.508701, 11.042796], [6.767793, 4.539858, 10.44156], [0.618536, 6.620354, 9.885395], [6.767793, 1.285437, 9.308435], [0.61829, 3.317634, 8.706479], [6.767793, 5.384598, 8.173407], [0.611403, 0.065938, 7.581761], [6.767793, 2.069684, 6.953435], [0.598879, 4.168603, 6.413863], [6.767793, 6.176833, 5.919891], [0.589291, 2.389166, 4.888461], [3.078392, 4.079581, 4.530687]]}, "relaxed_by_dft_angstrom": {"symbols": ["Ni", "Ni", "Ni", "Ni", "Ni", "Ni", "Ni", "Ni", "Ni", "Ni", "Ni", "Ni", "Ni", "Ni", "Ni", "Ni", "Ni", "Ni", "Ni", "Ni", "Ni", "Ni", "Ni", "Ni", "Ni", "Ni", "Ni", "Ni", "Ni", "Ni", "Ni", "Ni", "Ni", "Ni", "Ni", "Ni", "Ni", "Ni", "Ni", "Ni", "Ni", "Ni", "Ni", "Ni", "Ni", "Ni", "Ni", "Ni", "Ni", "Ni", "Ni", "Ni", "Ni", "Ni", "Ni", "Ni", "Ni", "Ni", "Ni", "Ni", "Ni", "Ni", "Ni", "Ni", "Ni", "Ni", "Ni", "Ni", "Ni", "Ni", "Ni", "Ni", "Ni", "Ni", "Ni", "Ni", "Ni", "Ni", "Ni", "Ni", "Ni", "Ni", "Ni", "Ni", "Ni", "Ni", "Ni", "Ni", "Ni", "Ni", "Ni", "Ni", "Ni", "Ni", "Ni", "Ni", "O"], "cell": [[7.378801, 0.0, 0.0], [0.0, 7.378801, 0.0], [0.0, 0.0, 19.057389]], "positions": [[3.078392, 4.982226, 14.385914], [4.309182, 1.272228, 15.428624], [3.078392, 3.257538, 15.902145], [4.308971, 5.360121, 16.424854], [3.078392, 7.362054, 17.040359], [4.309198, 2.045036, 17.660525], [3.078392, 4.109788, 18.182349], [4.311941, 6.145032, 18.774188], [0.616982, 0.806836, 0.305507], [1.846763, 2.876939, 0.869316], [0.615731, 4.910426, 1.46859], [1.839199, 6.949712, 2.030571], [0.611399, 1.644066, 2.577341], [1.803706, 3.675179, 3.192002], [0.591324, 5.715634, 3.843043], [1.815267, 0.425573, 4.299483], [1.848729, 6.966394, 13.895455], [3.078392, 1.712939, 13.400133], [1.848102, 3.714778, 12.762297], [3.078392, 5.774453, 12.142042], [1.847886, 0.46813, 11.628483], [3.078392, 2.497802, 11.041127], [1.849674, 4.536742, 10.442105], [3.078392, 6.619951, 9.882508], [1.84678, 1.275165, 9.301663], [3.078392, 3.30525, 8.711599], [1.842756, 5.383611, 8.178745], [3.078392, 0.063444, 7.562884], [1.835779, 2.070012, 6.958817], [3.078392, 4.182195, 6.463958], [1.830323, 6.205756, 5.929358], [3.078392, 2.260739, 4.92211], [5.539303, 4.9825, 14.386382], [6.767793, 1.273899, 15.430048], [5.537725, 3.25893, 15.903841], [6.767793, 5.362692, 16.427002], [5.539454, 7.364338, 17.046043], [6.767793, 2.049845, 17.664113], [5.537719, 4.113205, 18.188744], [6.767793, 6.140201, 18.786627], [3.078392, 0.800219, 0.298293], [4.310022, 2.876939, 0.869316], [3.078392, 4.914776, 1.432893], [4.317586, 6.949712, 2.030571], [3.078392, 1.612847, 2.557876], [4.353079, 3.675179, 3.192002], [3.078392, 5.823881, 3.797183], [4.341518, 0.425573, 4.299483], [4.308056, 6.966394, 13.895455], [5.538271, 1.713807, 13.399183], [4.308682, 3.714778, 12.762297], [5.537967, 5.775024, 12.142697], [4.308899, 0.46813, 11.628483], [5.538183, 2.500513, 11.033676], [4.30711, 4.536742, 10.442105], [5.538521, 6.619599, 9.883189], [4.310005, 1.275165, 9.301663], [5.537268, 3.312334, 8.70175], [4.314029, 5.383611, 8.178745], [5.54124, 0.061917, 7.561857], [4.321005, 2.070012, 6.958817], [5.555847, 4.164455, 6.417828], [4.326461, 6.205756, 5.929358], [5.566397, 2.388894, 4.882615], [0.617481, 4.9825, 14.386382], [1.847603, 1.272228, 15.428624], [0.61906, 3.25893, 15.903841], [1.847814, 5.360121, 16.424854], [0.617331, 7.364338, 17.046043], [1.847586, 2.045036, 17.660525], [0.619065, 4.113205, 18.188744], [1.844844, 6.145032, 18.774188], [5.539802, 0.806836, 0.305507], [6.767793, 2.882671, 0.874319], [5.541054, 4.910426, 1.46859], [6.767793, 6.954178, 2.043883], [5.545386, 1.644066, 2.577341], [6.767793, 3.688165, 3.222497], [5.565461, 5.715634, 3.843043], [6.767793, 0.418692, 4.315575], [6.767793, 6.967916, 13.894728], [0.618513, 1.713807, 13.399183], [6.767793, 3.714298, 12.759683], [0.618818, 5.775024, 12.142697], [6.767793, 0.470236, 11.627398], [0.618601, 2.500513, 11.033676], [6.767793, 4.538311, 10.440188], [0.618263, 6.619599, 9.883189], [6.767793, 1.276717, 9.294876], [0.619516, 3.312334, 8.70175], [6.767793, 5.38456, 8.175586], [0.615545, 0.061917, 7.561857], [6.767793, 2.069667, 6.945921], [0.600937, 4.164455, 6.417828], [6.767793, 6.157844, 5.91499], [0.590388, 2.388894, 4.882615], [3.078392, 4.104919, 4.54161]]}}, {"cell": "Σ9(221) tilt boundary with one O", "site": "interstitial, with like sites only 2.46 Å apart, 4 neighbours at 1.80–1.83 Å and the next at 2.73", "energy_from_the_grain_eV": -1.201, "dft_version": "0.2.0", "k_mesh": [5, 5, 2], "energy_eV": -561705.13346146, "stress_GPa": [[-0.0313, -0.0, -0.0], [-0.0, -1.804, -0.5507], [-0.0, -0.5507, -3.46]], "total_site_moment_bohr_magnetons": 76.18, "start_made_by": "relaxation in the learned potential PET-MAD", "start_angstrom": {"symbols": ["Ni", "Ni", "Ni", "Ni", "Ni", "Ni", "Ni", "Ni", "Ni", "Ni", "Ni", "Ni", "Ni", "Ni", "Ni", "Ni", "Ni", "Ni", "Ni", "Ni", "Ni", "Ni", "Ni", "Ni", "Ni", "Ni", "Ni", "Ni", "Ni", "Ni", "Ni", "Ni", "Ni", "Ni", "Ni", "Ni", "Ni", "Ni", "Ni", "Ni", "Ni", "Ni", "Ni", "Ni", "Ni", "Ni", "Ni", "Ni", "Ni", "Ni", "Ni", "Ni", "Ni", "Ni", "Ni", "Ni", "Ni", "Ni", "Ni", "Ni", "Ni", "Ni", "Ni", "Ni", "Ni", "Ni", "Ni", "Ni", "Ni", "Ni", "Ni", "Ni", "Ni", "Ni", "Ni", "Ni", "Ni", "Ni", "Ni", "Ni", "Ni", "Ni", "Ni", "Ni", "Ni", "Ni", "Ni", "Ni", "Ni", "Ni", "Ni", "Ni", "Ni", "Ni", "Ni", "Ni", "O"], "cell": [[7.378801, 0.0, 0.0], [0.0, 7.378801, 0.0], [0.0, 0.0, 19.057389]], "positions": [[3.070629, 5.005129, 14.394622], [4.305004, 1.254532, 15.434137], [3.074229, 3.244633, 15.87228], [4.305004, 5.34539, 16.418205], [3.074873, 7.3484, 17.03964], [4.305004, 2.03404, 17.646566], [3.073776, 4.093575, 18.162766], [4.305004, 6.116184, 18.751153], [0.615604, 0.779693, 0.306971], [1.84049, 2.866448, 0.84324], [0.615604, 4.918187, 1.422888], [1.85156, 6.913411, 2.054966], [0.615604, 1.626691, 2.558216], [1.817634, 3.692133, 3.138346], [0.615604, 5.665819, 3.867117], [1.819705, 0.416186, 4.278383], [1.846035, 6.981735, 13.879431], [3.073725, 1.731613, 13.419985], [1.841982, 3.730768, 12.780466], [3.073659, 5.782621, 12.151687], [1.844567, 0.487118, 11.632712], [3.070874, 2.520292, 11.070294], [1.837426, 4.558103, 10.457754], [3.072677, 6.621839, 9.904597], [1.843892, 1.299232, 9.310595], [3.06037, 3.344831, 8.760248], [1.836776, 5.393646, 8.173745], [3.064927, 0.048209, 7.620703], [1.824931, 2.102796, 6.956611], [3.062602, 4.194469, 6.443328], [1.848499, 6.197432, 5.918298], [2.958199, 2.524321, 4.798412], [5.53938, 5.005129, 14.394622], [6.767551, 1.253283, 15.43556], [5.53578, 3.244633, 15.87228], [6.765274, 5.348352, 16.427152], [5.535136, 7.3484, 17.03964], [6.766279, 2.034578, 17.652455], [5.536233, 4.093575, 18.162766], [6.760791, 6.130011, 18.769739], [3.074859, 0.778257, 0.289439], [4.305004, 2.860823, 0.833906], [3.069641, 4.890313, 1.434754], [4.305004, 6.883235, 2.001448], [3.067888, 1.626916, 2.531094], [4.305004, 3.669254, 3.127849], [3.061773, 5.608752, 3.870647], [4.305004, 0.282714, 4.147075], [4.305004, 6.973287, 13.892902], [5.536284, 1.731613, 13.419985], [4.305004, 3.72802, 12.791904], [5.53635, 5.782621, 12.151687], [4.305004, 0.478951, 11.656666], [5.539135, 2.520292, 11.070294], [4.305004, 4.551849, 10.47201], [5.537332, 6.621839, 9.904597], [4.305004, 1.282411, 9.380329], [5.549639, 3.344831, 8.760248], [4.305004, 5.381834, 8.190333], [5.545082, 0.048209, 7.620703], [4.305004, 2.12691, 7.16146], [5.547407, 4.194469, 6.443328], [4.305004, 6.153747, 5.926003], [5.65181, 2.524321, 4.798412], [0.615604, 5.01107, 14.392338], [1.842458, 1.253283, 15.43556], [0.615604, 3.248586, 15.87307], [1.844735, 5.348352, 16.427152], [0.615604, 7.349961, 17.049006], [1.84373, 2.034578, 17.652455], [0.615604, 4.098724, 18.166381], [1.849218, 6.130011, 18.769739], [5.53515, 0.778257, 0.289439], [6.769519, 2.866448, 0.84324], [5.540368, 4.890313, 1.434754], [6.758449, 6.913411, 2.054966], [5.542121, 1.626916, 2.531094], [6.792375, 3.692133, 3.138346], [5.548236, 5.608752, 3.870647], [6.790304, 0.416186, 4.278383], [6.763974, 6.981735, 13.879431], [0.615604, 1.73172, 13.411208], [6.768027, 3.730768, 12.780466], [0.615604, 5.7923, 12.144832], [6.765441, 0.487118, 11.632712], [0.615604, 2.520347, 11.045271], [6.772582, 4.558103, 10.457754], [0.615604, 6.637273, 9.881669], [6.766117, 1.299232, 9.310595], [0.615604, 3.339595, 8.706118], [6.773233, 5.393646, 8.173745], [0.615604, 0.080828, 7.561457], [6.785078, 2.102796, 6.956611], [0.615604, 4.185701, 6.374476], [6.76151, 6.197432, 5.918298], [0.615604, 2.436143, 4.84125], [4.305004, 1.537591, 5.457497]]}, "relaxed_by_dft_angstrom": {"symbols": ["Ni", "Ni", "Ni", "Ni", "Ni", "Ni", "Ni", "Ni", "Ni", "Ni", "Ni", "Ni", "Ni", "Ni", "Ni", "Ni", "Ni", "Ni", "Ni", "Ni", "Ni", "Ni", "Ni", "Ni", "Ni", "Ni", "Ni", "Ni", "Ni", "Ni", "Ni", "Ni", "Ni", "Ni", "Ni", "Ni", "Ni", "Ni", "Ni", "Ni", "Ni", "Ni", "Ni", "Ni", "Ni", "Ni", "Ni", "Ni", "Ni", "Ni", "Ni", "Ni", "Ni", "Ni", "Ni", "Ni", "Ni", "Ni", "Ni", "Ni", "Ni", "Ni", "Ni", "Ni", "Ni", "Ni", "Ni", "Ni", "Ni", "Ni", "Ni", "Ni", "Ni", "Ni", "Ni", "Ni", "Ni", "Ni", "Ni", "Ni", "Ni", "Ni", "Ni", "Ni", "Ni", "Ni", "Ni", "Ni", "Ni", "Ni", "Ni", "Ni", "Ni", "Ni", "Ni", "Ni", "O"], "cell": [[7.378801, 0.0, 0.0], [0.0, 7.378801, 0.0], [0.0, 0.0, 19.057389]], "positions": [[3.071313, 4.989692, 14.390816], [4.305004, 1.269089, 15.429877], [3.074185, 3.250515, 15.887805], [4.305004, 5.354432, 16.409816], [3.07376, 7.357318, 17.03417], [4.305004, 2.038153, 17.652732], [3.074545, 4.10144, 18.166747], [4.305004, 6.123353, 18.735191], [0.615604, 0.786576, 0.305553], [1.841748, 2.872361, 0.847847], [0.615604, 4.922426, 1.427866], [1.849045, 6.921699, 2.05532], [0.615604, 1.632999, 2.56171], [1.825639, 3.694801, 3.140637], [0.615604, 5.669976, 3.864866], [1.820121, 0.421874, 4.287213], [1.846315, 6.974356, 13.896013], [3.074239, 1.720965, 13.412094], [1.842909, 3.72166, 12.774335], [3.074278, 5.780176, 12.155736], [1.844283, 0.479695, 11.636194], [3.069833, 2.511393, 11.059173], [1.837138, 4.556601, 10.461576], [3.073415, 6.622318, 9.904971], [1.846055, 1.288684, 9.304245], [3.058343, 3.344398, 8.753378], [1.838906, 5.395107, 8.178002], [3.065668, 0.045482, 7.606494], [1.82117, 2.098999, 6.956079], [3.062414, 4.195858, 6.446688], [1.846457, 6.182956, 5.915256], [2.982202, 2.534015, 4.811995], [5.538696, 4.989692, 14.390816], [6.766787, 1.267179, 15.430298], [5.535824, 3.250515, 15.887805], [6.765506, 5.356138, 16.420915], [5.536249, 7.357318, 17.03417], [6.766254, 2.038282, 17.655469], [5.535464, 4.10144, 18.166747], [6.761715, 6.136493, 18.766272], [3.075247, 0.783252, 0.29149], [4.305004, 2.866619, 0.843915], [3.06933, 4.899903, 1.433548], [4.305004, 6.894351, 1.984271], [3.068256, 1.630621, 2.537619], [4.305004, 3.683294, 3.129423], [3.059831, 5.62834, 3.859817], [4.305004, 0.263979, 4.140701], [4.305004, 6.966486, 13.908958], [5.53577, 1.720965, 13.412094], [4.305004, 3.71965, 12.779577], [5.535731, 5.780176, 12.155736], [4.305004, 0.473711, 11.654701], [5.540176, 2.511393, 11.059173], [4.305004, 4.546529, 10.467239], [5.536594, 6.622318, 9.904971], [4.305004, 1.277882, 9.365284], [5.551666, 3.344398, 8.753378], [4.305004, 5.385352, 8.195611], [5.544341, 0.045482, 7.606494], [4.305004, 2.132394, 7.159219], [5.547595, 4.195858, 6.446688], [4.305004, 6.139352, 5.915697], [5.627807, 2.534015, 4.811995], [0.615604, 4.995107, 14.390537], [1.843222, 1.267179, 15.430298], [0.615604, 3.253601, 15.88684], [1.844503, 5.356138, 16.420915], [0.615604, 7.357539, 17.041469], [1.843754, 2.038282, 17.655469], [0.615604, 4.105304, 18.169677], [1.848294, 6.136493, 18.766272], [5.534762, 0.783252, 0.29149], [6.768261, 2.872361, 0.847847], [5.540679, 4.899903, 1.433548], [6.760964, 6.921699, 2.05532], [5.541752, 1.630621, 2.537619], [6.784369, 3.694801, 3.140637], [5.550178, 5.62834, 3.859817], [6.789888, 0.421874, 4.287213], [6.763694, 6.974356, 13.896013], [0.615604, 1.722463, 13.404964], [6.7671, 3.72166, 12.774335], [0.615604, 5.7898, 12.153968], [6.765726, 0.479695, 11.636194], [0.615604, 2.510975, 11.041036], [6.772871, 4.556601, 10.461576], [0.615604, 6.633521, 9.885561], [6.763954, 1.288684, 9.304245], [0.615604, 3.333295, 8.713859], [6.771103, 5.395107, 8.178002], [0.615604, 0.075277, 7.55193], [6.788839, 2.098999, 6.956079], [0.615604, 4.176849, 6.389793], [6.763552, 6.182956, 5.915256], [0.615604, 2.454783, 4.830657], [4.305004, 1.461953, 5.49069]]}}, {"cell": "Σ9(221) tilt boundary with one O", "site": "in place of one Ni, 0.8 Å from site 1, with like sites only 2.46 Å apart, 4 neighbours at 1.86–1.98 Å and the next at 2.61", "energy_from_the_grain_eV": -0.85, "dft_version": "0.2.0", "k_mesh": [5, 5, 2], "energy_eV": -555859.5725508843, "stress_GPa": [[1.0421, -0.0, -0.0], [-0.0, -0.3771, 1.2256], [-0.0, 1.2256, 0.8281]], "total_site_moment_bohr_magnetons": 75.98, "start_made_by": "relaxation in the learned potential PET-MAD", "start_angstrom": {"symbols": ["Ni", "Ni", "Ni", "Ni", "Ni", "Ni", "Ni", "Ni", "Ni", "Ni", "Ni", "Ni", "Ni", "Ni", "Ni", "Ni", "Ni", "Ni", "Ni", "Ni", "Ni", "Ni", "Ni", "Ni", "Ni", "Ni", "Ni", "Ni", "Ni", "Ni", "Ni", "Ni", "Ni", "Ni", "Ni", "Ni", "Ni", "Ni", "Ni", "Ni", "Ni", "Ni", "Ni", "Ni", "Ni", "Ni", "Ni", "Ni", "Ni", "Ni", "Ni", "Ni", "Ni", "Ni", "Ni", "Ni", "Ni", "Ni", "Ni", "Ni", "Ni", "Ni", "Ni", "O", "Ni", "Ni", "Ni", "Ni", "Ni", "Ni", "Ni", "Ni", "Ni", "Ni", "Ni", "Ni", "Ni", "Ni", "Ni", "Ni", "Ni", "Ni", "Ni", "Ni", "Ni", "Ni", "Ni", "Ni", "Ni", "Ni", "Ni", "Ni", "Ni", "Ni", "Ni", "Ni"], "cell": [[7.378801, 0.0, 0.0], [0.0, 7.378801, 0.0], [0.0, 0.0, 19.057389]], "positions": [[3.078585, 4.876616, 14.363923], [4.309487, 1.372811, 15.40492], [3.078685, 3.327874, 16.00997], [4.30757, 5.48171, 16.391133], [3.077144, 7.485274, 17.040379], [4.309524, 2.140209, 17.728989], [3.079273, 4.243702, 18.224069], [4.305074, 6.300252, 18.786679], [0.616641, 0.935768, 0.354777], [1.845874, 3.012065, 0.923492], [0.614294, 5.076758, 1.468655], [1.845874, 7.105474, 2.073756], [0.626962, 1.75202, 2.659601], [1.845874, 3.870517, 3.221692], [0.626951, 5.921535, 3.803349], [1.845874, 0.519855, 4.500995], [1.845874, 6.894114, 13.966254], [3.077201, 1.575919, 13.337558], [1.845874, 3.588453, 12.740517], [3.078578, 5.665837, 12.147138], [1.845874, 0.321948, 11.602977], [3.075056, 2.350991, 10.992671], [1.845874, 4.404568, 10.441966], [3.084906, 6.472505, 9.856947], [1.845874, 1.100036, 9.240341], [3.075038, 3.138945, 8.699256], [1.845874, 5.249075, 8.191181], [3.083584, -0.124106, 7.48765], [1.845874, 1.879256, 6.871369], [3.06581, 4.023451, 6.51988], [1.845874, 5.963705, 5.863626], [3.046274, 2.532572, 4.852782], [5.535275, 4.87466, 14.358843], [6.761063, 1.372811, 15.40492], [5.535275, 3.332782, 16.017872], [6.76298, 5.48171, 16.391133], [5.535275, 7.490439, 17.060774], [6.761026, 2.140209, 17.728989], [5.535275, 4.246857, 18.234341], [6.765476, 6.300252, 18.786679], [3.075108, 0.935768, 0.354777], [4.311561, 3.007675, 0.953614], [3.077455, 5.076758, 1.468655], [4.302552, 7.136246, 2.108401], [3.064786, 1.75202, 2.659601], [4.251843, 3.925812, 3.249241], [3.064798, 5.921535, 3.803349], [4.301734, 0.538937, 4.631238], [4.30726, 6.897274, 13.958943], [5.535275, 1.582509, 13.332506], [4.30616, 3.592241, 12.723065], [5.535275, 5.665676, 12.133948], [4.30873, 0.329437, 11.595226], [5.535275, 2.360545, 10.967598], [4.311318, 4.401146, 10.407016], [5.535275, 6.475181, 9.835823], [4.31017, 1.113645, 9.230572], [5.535275, 3.15031, 8.590064], [4.333039, 5.214066, 8.127702], [5.535275, -0.112294, 7.459168], [4.289427, 1.868495, 6.850017], [5.535275, 3.798031, 6.090711], [4.314577, 5.911112, 5.853186], [5.535275, 3.11731, 4.289308], [0.613164, 4.876616, 14.363923], [1.845874, 1.374839, 15.399797], [0.613064, 3.327874, 16.00997], [1.845874, 5.47585, 16.388679], [0.614605, 7.485274, 17.040379], [1.845874, 2.141654, 17.711096], [0.612476, 4.243702, 18.224069], [1.845874, 6.289698, 18.769142], [5.535275, 0.956805, 0.418162], [6.758989, 3.007675, 0.953614], [5.535275, 5.098502, 1.465094], [6.767998, 7.136246, 2.108401], [5.535275, 1.772284, 2.881958], [6.818707, 3.925812, 3.249241], [5.535275, 5.989325, 3.797623], [6.768816, 0.538937, 4.631238], [6.76329, 6.897274, 13.958943], [0.614547, 1.575919, 13.337558], [6.76439, 3.592241, 12.723065], [0.613171, 5.665837, 12.147138], [6.76182, 0.329437, 11.595226], [0.616693, 2.350991, 10.992671], [6.759232, 4.401146, 10.407016], [0.606843, 6.472505, 9.856947], [6.760379, 1.113645, 9.230572], [0.616711, 3.138945, 8.699256], [6.737511, 5.214066, 8.127702], [0.608165, -0.124106, 7.48765], [6.781123, 1.868495, 6.850017], [0.625939, 4.023451, 6.51988], [6.755973, 5.911112, 5.853186], [0.645474, 2.532572, 4.852782]]}, "relaxed_by_dft_angstrom": {"symbols": ["Ni", "Ni", "Ni", "Ni", "Ni", "Ni", "Ni", "Ni", "Ni", "Ni", "Ni", "Ni", "Ni", "Ni", "Ni", "Ni", "Ni", "Ni", "Ni", "Ni", "Ni", "Ni", "Ni", "Ni", "Ni", "Ni", "Ni", "Ni", "Ni", "Ni", "Ni", "Ni", "Ni", "Ni", "Ni", "Ni", "Ni", "Ni", "Ni", "Ni", "Ni", "Ni", "Ni", "Ni", "Ni", "Ni", "Ni", "Ni", "Ni", "Ni", "Ni", "Ni", "Ni", "Ni", "Ni", "Ni", "Ni", "Ni", "Ni", "Ni", "Ni", "Ni", "Ni", "O", "Ni", "Ni", "Ni", "Ni", "Ni", "Ni", "Ni", "Ni", "Ni", "Ni", "Ni", "Ni", "Ni", "Ni", "Ni", "Ni", "Ni", "Ni", "Ni", "Ni", "Ni", "Ni", "Ni", "Ni", "Ni", "Ni", "Ni", "Ni", "Ni", "Ni", "Ni", "Ni"], "cell": [[7.378801, 0.0, 0.0], [0.0, 7.378801, 0.0], [0.0, 0.0, 19.057389]], "positions": [[3.076969, 4.912738, 14.371375], [4.307666, 1.323777, 15.424127], [3.078165, 3.305439, 15.973194], [4.308138, 5.454062, 16.40855], [3.078309, 7.455628, 17.069194], [4.30866, 2.127255, 17.716386], [3.077513, 4.218479, 18.222436], [4.305368, 6.264541, 18.808742], [0.614117, 0.917128, 0.358389], [1.845874, 2.992679, 0.923855], [0.616429, 5.048524, 1.482936], [1.845874, 7.080528, 2.082835], [0.62479, 1.739504, 2.649692], [1.845874, 3.846331, 3.225505], [0.626667, 5.873246, 3.825492], [1.845874, 0.511229, 4.453285], [1.845874, 6.910881, 13.919316], [3.076559, 1.609289, 13.357862], [1.845874, 3.616847, 12.747702], [3.077446, 5.678237, 12.130363], [1.845874, 0.351392, 11.596334], [3.075963, 2.382429, 11.001722], [1.845874, 4.420191, 10.426606], [3.084569, 6.492902, 9.849955], [1.845874, 1.140279, 9.251207], [3.079372, 3.169108, 8.677818], [1.845874, 5.256381, 8.172843], [3.078032, -0.091673, 7.512094], [1.845874, 1.908037, 6.873698], [3.070406, 4.057911, 6.466713], [1.845874, 6.024956, 5.886856], [3.044678, 2.501589, 4.85939], [5.535275, 4.911754, 14.368701], [6.762884, 1.323777, 15.424127], [5.535275, 3.307646, 15.9775], [6.762412, 5.454062, 16.40855], [5.535275, 7.462266, 17.086476], [6.76189, 2.127255, 17.716386], [5.535275, 4.219645, 18.224078], [6.765182, 6.264541, 18.808742], [3.077632, 0.917128, 0.358389], [4.311197, 2.993363, 0.942944], [3.07532, 5.048524, 1.482936], [4.301965, 7.096719, 2.112327], [3.066959, 1.739504, 2.649692], [4.244728, 3.88981, 3.25087], [3.065082, 5.873246, 3.825492], [4.291758, 0.520343, 4.556527], [4.306288, 6.912324, 13.918806], [5.535275, 1.613023, 13.350782], [4.306219, 3.618908, 12.738961], [5.535275, 5.678974, 12.123625], [4.30683, 0.356955, 11.599212], [5.535275, 2.386408, 10.987898], [4.312444, 4.416614, 10.404483], [5.535275, 6.496154, 9.840882], [4.308026, 1.143716, 9.246335], [5.535275, 3.160996, 8.600214], [4.329506, 5.229332, 8.125193], [5.535275, -0.079193, 7.488247], [4.292889, 1.889864, 6.854696], [5.535275, 3.854022, 6.119757], [4.319367, 5.982671, 5.877135], [5.535275, 3.073761, 4.305405], [0.614779, 4.912738, 14.371375], [1.845874, 1.325456, 15.419255], [0.613584, 3.305439, 15.973194], [1.845874, 5.447342, 16.409038], [0.61344, 7.455628, 17.069194], [1.845874, 2.129698, 17.703538], [0.614236, 4.218479, 18.222436], [1.845874, 6.263027, 18.788367], [5.535275, 0.938217, 0.416113], [6.759353, 2.993363, 0.942944], [5.535275, 5.054258, 1.480309], [6.768585, 7.096719, 2.112327], [5.535275, 1.749588, 2.831153], [6.825822, 3.88981, 3.25087], [5.535275, 5.929251, 3.808554], [6.778792, 0.520343, 4.556527], [6.764262, 6.912324, 13.918806], [0.61519, 1.609289, 13.357862], [6.764331, 3.618908, 12.738961], [0.614302, 5.678237, 12.130363], [6.763719, 0.356955, 11.599212], [0.615786, 2.382429, 11.001722], [6.758106, 4.416614, 10.404483], [0.607179, 6.492902, 9.849955], [6.762524, 1.143716, 9.246335], [0.612377, 3.169108, 8.677818], [6.741044, 5.229332, 8.125193], [0.613717, -0.091673, 7.512094], [6.777661, 1.889864, 6.854696], [0.621343, 4.057911, 6.466713], [6.751183, 5.982671, 5.877135], [0.647071, 2.501589, 4.85939]]}}, {"cell": "clean Σ5(100) twist boundary", "dft_version": "0.2.0", "k_mesh": [4, 4, 2], "energy_eV": -584519.1276178955, "stress_GPa": [[1.8382, 0.0, -0.0], [0.0, 1.8382, -0.0], [-0.0, -0.0, 0.2944]], "total_site_moment_bohr_magnetons": 81.76, "start_made_by": "relaxation in the learned potential PET-OMat", "start_angstrom": {"symbols": ["Ni", "Ni", "Ni", "Ni", "Ni", "Ni", "Ni", "Ni", "Ni", "Ni", "Ni", "Ni", "Ni", "Ni", "Ni", "Ni", "Ni", "Ni", "Ni", "Ni", "Ni", "Ni", "Ni", "Ni", "Ni", "Ni", "Ni", "Ni", "Ni", "Ni", "Ni", "Ni", "Ni", "Ni", "Ni", "Ni", "Ni", "Ni", "Ni", "Ni", "Ni", "Ni", "Ni", "Ni", "Ni", "Ni", "Ni", "Ni", "Ni", "Ni", "Ni", "Ni", "Ni", "Ni", "Ni", "Ni", "Ni", "Ni", "Ni", "Ni", "Ni", "Ni", "Ni", "Ni", "Ni", "Ni", "Ni", "Ni", "Ni", "Ni", "Ni", "Ni", "Ni", "Ni", "Ni", "Ni", "Ni", "Ni", "Ni", "Ni", "Ni", "Ni", "Ni", "Ni", "Ni", "Ni", "Ni", "Ni", "Ni", "Ni", "Ni", "Ni", "Ni", "Ni", "Ni", "Ni", "Ni", "Ni", "Ni", "Ni"], "cell": [[7.378801, -2.4596, 0.0], [2.4596, 7.378801, 0.0], [0.0, 0.0, 17.910358]], "positions": [[7.440753, 2.481685, 14.490384], [2.401467, 2.464454, 14.490384], [2.470125, 4.872627, 14.490384], [4.92111, 2.47307, 14.270208], [7.372094, 0.073512, 14.490384], [8.627154, 3.716359, 16.165516], [3.704799, 3.686226, 16.165516], [6.13742, 1.259913, 16.165516], [1.215066, 1.22978, 16.165516], [8.61051, 1.243269, 16.227133], [7.38071, -2.446131, 0.010575], [7.368825, 0.003515, 0.010575], [7.370756, 2.484954, 0.010575], [2.471463, 2.461185, 0.010575], [2.473394, 4.942624, 0.010575], [1.215066, 1.22978, 1.765991], [8.61051, 1.243269, 1.704374], [8.627154, 3.716359, 1.765991], [3.704799, 3.686226, 1.765991], [6.13742, 1.259913, 1.765991], [2.401467, 2.464454, 3.441123], [2.470125, 4.872627, 3.441123], [7.38071, -2.446131, 3.661299], [7.372094, 0.073512, 3.441123], [7.440753, 2.481685, 3.441123], [2.750388, 5.713415, 12.396301], [7.091832, -0.767276, 12.396301], [6.599965, 2.761948, 12.396301], [8.61051, 1.243269, 12.616478], [3.242254, 2.184191, 12.396301], [6.909568, 1.00253, 10.72117], [1.472448, 2.001927, 10.72117], [8.369771, 2.944212, 10.72117], [2.932652, 3.943609, 10.72117], [7.38071, -2.446131, 10.659552], [8.61051, 1.243269, 8.965753], [3.184296, 2.223574, 8.965753], [2.711005, 5.655456, 8.965753], [7.131214, -0.709317, 8.965753], [6.657924, 2.722565, 8.965753], [2.932652, 3.943609, 7.210337], [4.92111, 2.47307, 7.271954], [6.909568, 1.00253, 7.210337], [1.472448, 2.001927, 7.210337], [8.369771, 2.944212, 7.210337], [7.091832, -0.767276, 5.535205], [6.599965, 2.761948, 5.535205], [8.61051, 1.243269, 5.315029], [3.242254, 2.184191, 5.535205], [2.750388, 5.713415, 5.535205], [2.521552, 0.022085, 14.490384], [7.320667, 4.924054, 14.490384], [4.929725, -0.046574, 14.490384], [7.38071, -2.446131, 14.270208], [4.912494, 4.992713, 14.490384], [3.707953, 1.256759, 16.165516], [6.164399, -1.232974, 16.165516], [3.67782, 6.179113, 16.165516], [6.134266, 3.68938, 16.165516], [3.69131, -1.216331, 16.227133], [4.92111, 2.47307, 0.010575], [4.909225, 4.922716, 0.010575], [2.451556, 0.025354, 0.010575], [7.390664, 4.920785, 0.010575], [4.932995, 0.023423, 0.010575], [6.134266, 3.68938, 1.765991], [3.69131, -1.216331, 1.704374], [3.707953, 1.256759, 1.765991], [6.164399, -1.232974, 1.765991], [3.67782, 6.179113, 1.765991], [7.320667, 4.924054, 3.441123], [4.929725, -0.046574, 3.441123], [4.92111, 2.47307, 3.661299], [4.912494, 4.992713, 3.441123], [2.521552, 0.022085, 3.441123], [5.209988, 0.794214, 12.396301], [4.632232, 4.151925, 12.396301], [1.680764, 0.302347, 12.396301], [3.69131, -1.216331, 12.616478], [8.161455, 4.643792, 12.396301], [4.449968, 5.921731, 10.72117], [6.391649, 4.461528, 10.72117], [3.450571, 0.484611, 10.72117], [5.392252, -0.975592, 10.72117], [4.92111, 2.47307, 10.659552], [3.69131, -1.216331, 8.965753], [8.103496, 4.683174, 8.965753], [5.170605, 0.736255, 8.965753], [4.671614, 4.209884, 8.965753], [1.738723, 0.262965, 8.965753], [5.392252, -0.975592, 7.210337], [7.38071, -2.446131, 7.271954], [4.449968, 5.921731, 7.210337], [6.391649, 4.461528, 7.210337], [3.450571, 0.484611, 7.210337], [4.632232, 4.151925, 5.535205], [1.680764, 0.302347, 5.535205], [3.69131, -1.216331, 5.315029], [8.161455, 4.643792, 5.535205], [5.209988, 0.794214, 5.535205]]}, "relaxed_by_dft_angstrom": {"symbols": ["Ni", "Ni", "Ni", "Ni", "Ni", "Ni", "Ni", "Ni", "Ni", "Ni", "Ni", "Ni", "Ni", "Ni", "Ni", "Ni", "Ni", "Ni", "Ni", "Ni", "Ni", "Ni", "Ni", "Ni", "Ni", "Ni", "Ni", "Ni", "Ni", "Ni", "Ni", "Ni", "Ni", "Ni", "Ni", "Ni", "Ni", "Ni", "Ni", "Ni", "Ni", "Ni", "Ni", "Ni", "Ni", "Ni", "Ni", "Ni", "Ni", "Ni", "Ni", "Ni", "Ni", "Ni", "Ni", "Ni", "Ni", "Ni", "Ni", "Ni", "Ni", "Ni", "Ni", "Ni", "Ni", "Ni", "Ni", "Ni", "Ni", "Ni", "Ni", "Ni", "Ni", "Ni", "Ni", "Ni", "Ni", "Ni", "Ni", "Ni", "Ni", "Ni", "Ni", "Ni", "Ni", "Ni", "Ni", "Ni", "Ni", "Ni", "Ni", "Ni", "Ni", "Ni", "Ni", "Ni", "Ni", "Ni", "Ni", "Ni"], "cell": [[7.378801, -2.4596, 0.0], [2.4596, 7.378801, 0.0], [0.0, 0.0, 17.910358]], "positions": [[7.438631, 2.476388, 14.48722], [2.403589, 2.469751, 14.48722], [2.464828, 4.874749, 14.48722], [4.92111, 2.47307, 14.270593], [7.377391, 0.07139, 14.48722], [8.626785, 3.713868, 16.164908], [3.702307, 3.686595, 16.164908], [6.139912, 1.259544, 16.164908], [1.215434, 1.232271, 16.164908], [8.61051, 1.24327, 16.226609], [7.38071, -2.446131, 0.010574], [7.368129, 0.004478, 0.010574], [7.371718, 2.485651, 0.010574], [2.470501, 2.460488, 0.010574], [2.474091, 4.941661, 0.010574], [1.215434, 1.232271, 1.766598], [8.61051, 1.24327, 1.704898], [8.626785, 3.713868, 1.766598], [3.702307, 3.686595, 1.766598], [6.139912, 1.259544, 1.766598], [2.403589, 2.469751, 3.444287], [2.464828, 4.874749, 3.444287], [7.38071, -2.446131, 3.660914], [7.377391, 0.07139, 3.444287], [7.438631, 2.476388, 3.444287], [2.744877, 5.714895, 12.399466], [7.097343, -0.768756, 12.399466], [6.598485, 2.756437, 12.399466], [8.61051, 1.24327, 12.616093], [3.243735, 2.189702, 12.399466], [6.907353, 1.003731, 10.721777], [1.471248, 1.999712, 10.721777], [8.370971, 2.946427, 10.721777], [2.934866, 3.942408, 10.721777], [7.38071, -2.446131, 10.660077], [8.61051, 1.24327, 8.965753], [3.184647, 2.222439, 8.965753], [2.71214, 5.655807, 8.965753], [7.13008, -0.709668, 8.965753], [6.657572, 2.7237, 8.965753], [2.934866, 3.942408, 7.209729], [4.92111, 2.47307, 7.27143], [6.907353, 1.003731, 7.209729], [1.471248, 1.999712, 7.209729], [8.370971, 2.946427, 7.209729], [7.097343, -0.768756, 5.532041], [6.598485, 2.756437, 5.532041], [8.61051, 1.24327, 5.315414], [3.243735, 2.189702, 5.532041], [2.744877, 5.714895, 5.532041], [2.51943, 0.016788, 14.48722], [7.322789, 4.929351, 14.48722], [4.924429, -0.044452, 14.48722], [7.38071, -2.446131, 14.270593], [4.917791, 4.990591, 14.48722], [3.707585, 1.254267, 16.164908], [6.161908, -1.232606, 16.164908], [3.680312, 6.178745, 16.164908], [6.134635, 3.691872, 16.164908], [3.69131, -1.216331, 16.226609], [4.92111, 2.47307, 0.010574], [4.908528, 4.923678, 0.010574], [2.452518, 0.026051, 0.010574], [7.389702, 4.920088, 0.010574], [4.933691, 0.022461, 0.010574], [6.134635, 3.691872, 1.766598], [3.69131, -1.216331, 1.704898], [3.707585, 1.254267, 1.766598], [6.161908, -1.232606, 1.766598], [3.680312, 6.178745, 1.766598], [7.322789, 4.929351, 3.444287], [4.924429, -0.044452, 3.444287], [4.92111, 2.47307, 3.660914], [4.917791, 4.990591, 3.444287], [2.51943, 0.016788, 3.444287], [5.204477, 0.795695, 12.399466], [4.637742, 4.150444, 12.399466], [1.679284, 0.296837, 12.399466], [3.69131, -1.216331, 12.616093], [8.162935, 4.649302, 12.399466], [4.447753, 5.922931, 10.721777], [6.390448, 4.459313, 10.721777], [3.451771, 0.486826, 10.721777], [5.394467, -0.976792, 10.721777], [4.92111, 2.47307, 10.660077], [3.69131, -1.216331, 8.965753], [8.103848, 4.68204, 8.965753], [5.17174, 0.736607, 8.965753], [4.670479, 4.209532, 8.965753], [1.738372, 0.264099, 8.965753], [5.394467, -0.976792, 7.209729], [7.38071, -2.446131, 7.27143], [4.447753, 5.922931, 7.209729], [6.390448, 4.459313, 7.209729], [3.451771, 0.486826, 7.209729], [4.637742, 4.150444, 5.532041], [1.679284, 0.296837, 5.532041], [3.69131, -1.216331, 5.315414], [8.162935, 4.649302, 5.532041], [5.204477, 0.795695, 5.532041]]}}, {"cell": "Σ5(100) twist boundary with one O", "site": "interstitial, with like sites only 2.08 Å apart, 4 neighbours at 1.84–1.86 Å and the next at 2.56", "energy_from_the_grain_eV": -1.342, "dft_version": "0.2.0", "k_mesh": [4, 4, 2], "energy_eV": -585085.963041771, "stress_GPa": [[0.1812, -0.3118, -0.1609], [-0.3118, -0.3154, -0.0922], [-0.1609, -0.0922, -1.2533]], "total_site_moment_bohr_magnetons": 81.67, "start_made_by": "relaxation in the learned potential PET-MAD", "start_angstrom": {"symbols": ["Ni", "Ni", "Ni", "Ni", "Ni", "Ni", "Ni", "Ni", "Ni", "Ni", "Ni", "Ni", "Ni", "Ni", "Ni", "Ni", "Ni", "Ni", "Ni", "Ni", "Ni", "Ni", "Ni", "Ni", "Ni", "Ni", "Ni", "Ni", "Ni", "Ni", "Ni", "Ni", "Ni", "Ni", "Ni", "Ni", "Ni", "Ni", "Ni", "Ni", "Ni", "Ni", "Ni", "Ni", "Ni", "Ni", "Ni", "Ni", "Ni", "Ni", "Ni", "Ni", "Ni", "Ni", "Ni", "Ni", "Ni", "Ni", "Ni", "Ni", "Ni", "Ni", "Ni", "Ni", "Ni", "Ni", "Ni", "Ni", "Ni", "Ni", "Ni", "Ni", "Ni", "Ni", "Ni", "Ni", "Ni", "Ni", "Ni", "Ni", "Ni", "Ni", "Ni", "Ni", "Ni", "Ni", "Ni", "Ni", "Ni", "Ni", "Ni", "Ni", "Ni", "Ni", "Ni", "Ni", "Ni", "Ni", "Ni", "Ni", "O"], "cell": [[7.378801, -2.4596, 0.0], [2.4596, 7.378801, 0.0], [0.0, 0.0, 17.910358]], "positions": [[7.251475, 2.317995, 14.532897], [2.205279, 2.320794, 14.396988], [2.268397, 4.81984, 14.508333], [4.80471, 2.433664, 14.327636], [7.153024, -0.021059, 14.50758], [8.428912, 3.617377, 16.158224], [3.498553, 3.573624, 16.152392], [5.947689, 1.155279, 16.199119], [1.033256, 1.142944, 16.174075], [8.440815, 1.122688, 16.219389], [7.176389, -2.541896, 0.008451], [7.179649, -0.103849, 0.005654], [7.193593, 2.378151, 0.004367], [2.282259, 2.347068, 0.009695], [2.274155, 4.8271, 0.008777], [1.029, 1.136253, 1.757879], [8.436729, 1.117865, 1.713345], [8.414423, 3.623888, 1.754946], [3.495655, 3.54972, 1.758516], [5.947636, 1.145529, 1.719167], [2.281306, 2.274839, 3.510027], [2.256217, 4.812917, 3.394353], [7.147066, -2.454532, 3.549959], [7.162591, -0.016689, 3.433261], [7.228727, 2.3491, 3.379933], [2.970405, 5.79406, 12.522481], [7.328265, -0.697107, 12.387293], [6.800275, 2.897564, 12.420961], [8.70693, 1.320754, 12.593948], [3.398028, 2.333911, 12.41344], [7.078371, 1.108653, 10.749103], [1.661622, 2.106089, 10.720322], [8.572293, 3.05775, 10.768961], [3.118889, 4.061577, 10.75949], [7.569598, -2.361606, 10.702802], [8.795219, 1.356, 9.005366], [3.394113, 2.33049, 9.00907], [2.906052, 5.774459, 9.002702], [7.30919, -0.61881, 9.000555], [6.842037, 2.824905, 9.021482], [3.216462, 4.032044, 7.268544], [5.149529, 2.551263, 7.301251], [7.057466, 1.072151, 7.243698], [1.65809, 2.115312, 7.275739], [8.492753, 3.108338, 7.278039], [7.253219, -0.806883, 5.557857], [6.762924, 2.848859, 5.538755], [8.508813, 1.119606, 5.185921], [3.514788, 2.365095, 5.540055], [3.30029, 6.017119, 5.188997], [2.330286, -0.141511, 14.532228], [7.12556, 4.779514, 14.397414], [4.727188, -0.098895, 14.508918], [7.264965, -2.486816, 14.327723], [4.69246, 4.897891, 14.507659], [3.507466, 1.157568, 16.155516], [5.959266, -1.344528, 16.149491], [3.485042, 6.07482, 16.200505], [5.952291, 3.602666, 16.173813], [3.516885, -1.335163, 16.217517], [4.719725, 2.36815, 0.002133], [4.712329, 4.812569, 0.005115], [2.264956, -0.084026, 0.006658], [7.197192, 4.817064, 9e-05], [4.731466, -0.090732, 0.000437], [5.950231, 3.598034, 1.73274], [3.503524, -1.336568, 1.708387], [3.503093, 1.122868, 1.765095], [5.940556, -1.327924, 1.758289], [3.47634, 6.066093, 1.727763], [7.093112, 4.795396, 3.532145], [4.713979, -0.107307, 3.428081], [4.823301, 2.382964, 3.57608], [4.692018, 4.825359, 3.391729], [2.276706, -0.190193, 3.43547], [5.433184, 0.876106, 12.526719], [4.864995, 4.222433, 12.386358], [1.87853, 0.438521, 12.42137], [3.785436, -1.140336, 12.598027], [8.322446, 4.791223, 12.413686], [4.615583, 6.037793, 10.749492], [6.580332, 4.571218, 10.731077], [3.650914, 0.597377, 10.775659], [5.579128, -0.857701, 10.767328], [5.10866, 2.550933, 10.71155], [3.87625, -1.086463, 9.009781], [8.294542, 4.800373, 9.011848], [5.360035, 0.833894, 9.0081], [4.862092, 4.313958, 9.020149], [1.932781, 0.380737, 8.999446], [5.566228, -0.87796, 7.239606], [7.585723, -2.352566, 7.272989], [4.649106, 6.081506, 7.242912], [6.554075, 4.576321, 7.2899], [3.673974, 0.63356, 7.231804], [4.966162, 4.255278, 5.562617], [1.978016, 0.621858, 5.531041], [3.778339, -1.081014, 5.377681], [8.226186, 4.794246, 5.551041], [5.443972, 0.836549, 5.437353], [2.175521, 4.837549, 5.995951]]}, "relaxed_by_dft_angstrom": {"symbols": ["Ni", "Ni", "Ni", "Ni", "Ni", "Ni", "Ni", "Ni", "Ni", "Ni", "Ni", "Ni", "Ni", "Ni", "Ni", "Ni", "Ni", "Ni", "Ni", "Ni", "Ni", "Ni", "Ni", "Ni", "Ni", "Ni", "Ni", "Ni", "Ni", "Ni", "Ni", "Ni", "Ni", "Ni", "Ni", "Ni", "Ni", "Ni", "Ni", "Ni", "Ni", "Ni", "Ni", "Ni", "Ni", "Ni", "Ni", "Ni", "Ni", "Ni", "Ni", "Ni", "Ni", "Ni", "Ni", "Ni", "Ni", "Ni", "Ni", "Ni", "Ni", "Ni", "Ni", "Ni", "Ni", "Ni", "Ni", "Ni", "Ni", "Ni", "Ni", "Ni", "Ni", "Ni", "Ni", "Ni", "Ni", "Ni", "Ni", "Ni", "Ni", "Ni", "Ni", "Ni", "Ni", "Ni", "Ni", "Ni", "Ni", "Ni", "Ni", "Ni", "Ni", "Ni", "Ni", "Ni", "Ni", "Ni", "Ni", "Ni", "O"], "cell": [[7.378801, -2.4596, 0.0], [2.4596, 7.378801, 0.0], [0.0, 0.0, 17.910358]], "positions": [[7.231561, 2.309961, 14.527321], [2.186711, 2.314835, 14.385348], [2.255815, 4.811012, 14.506056], [4.779875, 2.414087, 14.341442], [7.132003, -0.035049, 14.518165], [8.412388, 3.606626, 16.161108], [3.485016, 3.573806, 16.157706], [5.933534, 1.153544, 16.203664], [1.021694, 1.129071, 16.169552], [8.418185, 1.106822, 16.217796], [7.159941, -2.556399, 0.007083], [7.167066, -0.115875, 0.006903], [7.180344, 2.37314, 0.006174], [2.271067, 2.351881, 0.008102], [2.256762, 4.819458, 0.012339], [1.020256, 1.12708, 1.748957], [8.418298, 1.103777, 1.717784], [8.397476, 3.613593, 1.759411], [3.490456, 3.561558, 1.763829], [5.93274, 1.145475, 1.719564], [2.253623, 2.278462, 3.509975], [2.245473, 4.810033, 3.396417], [7.157083, -2.473543, 3.535155], [7.140851, -0.03964, 3.423706], [7.211983, 2.328201, 3.390689], [2.988531, 5.806263, 12.538429], [7.342941, -0.68263, 12.388787], [6.82069, 2.90981, 12.410314], [8.731259, 1.331161, 12.582736], [3.409714, 2.341229, 12.416074], [7.093841, 1.112066, 10.751649], [1.669189, 2.117511, 10.714687], [8.582382, 3.071042, 10.767451], [3.13407, 4.067843, 10.758337], [7.596598, -2.350876, 10.704804], [8.814633, 1.368472, 9.006399], [3.404434, 2.337025, 9.01185], [2.911924, 5.779957, 9.005879], [7.322876, -0.604638, 8.995171], [6.857319, 2.822525, 9.020236], [3.229588, 4.025568, 7.279808], [5.163685, 2.565043, 7.301426], [7.069951, 1.08092, 7.243973], [1.661461, 2.124298, 7.279741], [8.502437, 3.122591, 7.275373], [7.260452, -0.797272, 5.571101], [6.779558, 2.87046, 5.54907], [8.495959, 1.104251, 5.16297], [3.496582, 2.352885, 5.542468], [3.327007, 6.024686, 5.16035], [2.310869, -0.148896, 14.527567], [7.107738, 4.772717, 14.384329], [4.715183, -0.107716, 14.506506], [7.241151, -2.506994, 14.34324], [4.671719, 4.884603, 14.517715], [3.492314, 1.149884, 16.156913], [5.945217, -1.347711, 16.153304], [3.472325, 6.073092, 16.20622], [5.94045, 3.588358, 16.169218], [3.496302, -1.351623, 16.214681], [4.705358, 2.361029, 0.003895], [4.703455, 4.805624, 0.006669], [2.256432, -0.08437, 0.007478], [7.183734, 4.814069, 0.001666], [4.715808, -0.099246, -0.000395], [5.938091, 3.586993, 1.74634], [3.490341, -1.347788, 1.710742], [3.497301, 1.129917, 1.757418], [5.929074, -1.334807, 1.753564], [3.465504, 6.071982, 1.727906], [7.090278, 4.780977, 3.548114], [4.711869, -0.110159, 3.433463], [4.788746, 2.399572, 3.586467], [4.676456, 4.853078, 3.398716], [2.282601, -0.161865, 3.424881], [5.449934, 0.889014, 12.540965], [4.880745, 4.236899, 12.387033], [1.898428, 0.451728, 12.412483], [3.809996, -1.130541, 12.586115], [8.336224, 4.798216, 12.416976], [4.634537, 6.038023, 10.753222], [6.593604, 4.582809, 10.724635], [3.660548, 0.607048, 10.773421], [5.596231, -0.847882, 10.765786], [5.131417, 2.563, 10.712759], [3.899144, -1.081868, 9.009286], [8.317222, 4.805124, 9.01166], [5.365194, 0.84675, 9.00763], [4.873624, 4.325638, 9.020062], [1.94509, 0.371666, 8.995178], [5.578699, -0.87346, 7.240568], [7.609508, -2.351236, 7.274233], [4.668361, 6.070083, 7.24376], [6.571233, 4.577853, 7.292533], [3.678123, 0.639564, 7.235096], [4.965514, 4.255087, 5.568498], [1.984931, 0.610074, 5.545752], [3.796567, -1.090906, 5.378626], [8.25925, 4.797344, 5.544204], [5.454942, 0.858011, 5.425224], [2.19061, 4.822027, 5.960628]]}}, {"cell": "Σ5(100) twist boundary with one O", "site": "interstitial, with like sites only 2.21 Å apart, 6 neighbours at 1.91–2.04 Å and the next at 2.59, +0.2 µB", "energy_from_the_grain_eV": -1.271, "dft_version": "0.2.0", "k_mesh": [4, 4, 2], "energy_eV": -585085.8818980249, "stress_GPa": [[0.5057, -0.0907, 0.1501], [-0.0907, 0.4349, -0.1288], [0.1501, -0.1288, -1.5059]], "total_site_moment_bohr_magnetons": 81.68, "start_made_by": "relaxation in the learned potential PET-MAD", "start_angstrom": {"symbols": ["Ni", "Ni", "Ni", "Ni", "Ni", "Ni", "Ni", "Ni", "Ni", "Ni", "Ni", "Ni", "Ni", "Ni", "Ni", "Ni", "Ni", "Ni", "Ni", "Ni", "Ni", "Ni", "Ni", "Ni", "Ni", "Ni", "Ni", "Ni", "Ni", "Ni", "Ni", "Ni", "Ni", "Ni", "Ni", "Ni", "Ni", "Ni", "Ni", "Ni", "Ni", "Ni", "Ni", "Ni", "Ni", "Ni", "Ni", "Ni", "Ni", "Ni", "Ni", "Ni", "Ni", "Ni", "Ni", "Ni", "Ni", "Ni", "Ni", "Ni", "Ni", "Ni", "Ni", "Ni", "Ni", "Ni", "Ni", "Ni", "Ni", "Ni", "Ni", "Ni", "Ni", "Ni", "Ni", "Ni", "Ni", "Ni", "Ni", "Ni", "Ni", "Ni", "Ni", "Ni", "Ni", "Ni", "Ni", "Ni", "Ni", "Ni", "Ni", "Ni", "Ni", "Ni", "Ni", "Ni", "Ni", "Ni", "Ni", "Ni", "O"], "cell": [[7.378801, -2.4596, 0.0], [2.4596, 7.378801, 0.0], [0.0, 0.0, 17.910358]], "positions": [[7.267423, 2.604197, 14.63014], [2.362238, 2.552533, 14.499627], [2.42133, 4.996779, 14.602803], [4.853965, 2.542513, 14.310647], [7.276193, 0.171291, 14.447298], [8.566649, 3.849584, 16.227599], [3.639052, 3.790431, 16.191022], [6.062667, 1.359292, 16.212734], [1.157289, 1.3448, 16.184068], [8.536379, 1.316543, 16.256709], [7.32764, -2.329372, 0.035267], [7.303403, 0.106969, 0.037343], [7.304748, 2.595006, 0.025586], [2.404439, 2.566873, 0.038068], [2.411811, 5.042275, 0.027102], [1.15111, 1.343537, 1.798093], [8.54002, 1.339515, 1.720069], [8.565153, 3.820138, 1.760807], [3.646716, 3.795261, 1.791079], [6.08998, 1.361932, 1.781122], [2.366291, 2.584396, 3.446167], [2.373049, 4.977842, 3.421062], [7.363896, -2.387902, 3.655408], [7.29102, 0.181366, 3.504461], [7.395885, 2.597908, 3.451308], [2.88108, 5.623621, 12.3708], [7.173821, -0.862023, 12.374707], [6.639292, 2.607416, 12.346165], [8.676961, 1.049781, 12.473979], [3.318905, 2.056719, 12.444253], [6.952413, 0.885567, 10.653645], [1.549513, 1.888519, 10.689281], [8.436849, 2.863214, 10.609043], [3.030077, 3.830987, 10.691046], [7.440963, -2.536484, 10.629329], [8.686088, 1.13582, 8.941179], [3.255229, 2.121983, 8.94585], [2.78868, 5.559532, 8.941086], [7.188858, -0.815966, 8.939348], [6.702947, 2.627771, 8.936902], [2.999166, 3.840588, 7.184012], [4.965894, 2.375828, 7.252345], [6.968758, 0.90506, 7.214822], [1.539008, 1.908618, 7.191685], [8.437008, 2.859075, 7.205531], [7.179145, -0.852563, 5.537428], [6.641356, 2.643008, 5.562206], [8.65104, 1.20982, 5.32749], [3.286265, 2.070049, 5.476151], [2.829605, 5.619969, 5.522688], [2.479833, 0.119583, 14.501047], [7.282958, 5.086169, 14.526219], [4.833776, 0.084908, 14.530375], [7.401874, -2.303819, 14.329631], [4.848555, 5.087689, 14.453353], [3.63601, 1.35969, 16.209594], [6.104722, -1.107069, 16.189076], [3.648017, 6.291866, 16.205386], [6.042833, 3.83229, 16.212356], [3.625254, -1.106765, 16.254177], [4.856445, 2.583449, 0.043508], [4.841726, 5.03122, 0.04379], [2.391596, 0.134547, 0.041791], [7.324699, 5.037902, 0.039168], [4.86862, 0.123495, 0.045004], [6.070016, 3.800552, 1.794282], [3.619328, -1.124803, 1.730234], [3.647045, 1.363468, 1.771662], [6.110147, -1.127211, 1.791342], [3.624365, 6.282965, 1.78149], [7.286053, 5.036766, 3.446259], [4.836901, 0.054571, 3.421389], [4.907186, 2.531006, 3.655236], [4.828092, 5.099797, 3.50438], [2.476198, 0.13998, 3.453416], [5.294345, 0.675809, 12.401901], [4.742812, 4.058068, 12.390085], [1.732189, 0.207368, 12.370726], [3.723619, -1.245815, 12.608883], [8.20005, 4.581923, 12.418765], [4.519255, 5.832712, 10.698112], [6.446063, 4.363571, 10.695056], [3.523252, 0.397065, 10.704939], [5.447584, -1.083461, 10.720699], [4.980079, 2.365056, 10.655069], [3.756627, -1.308282, 8.947531], [8.156924, 4.598773, 8.941478], [5.226261, 0.632034, 8.943257], [4.736899, 4.109178, 8.945532], [1.803989, 0.17026, 8.941668], [5.454961, -1.077172, 7.179431], [7.427061, -2.543894, 7.256421], [4.511294, 5.82519, 7.209828], [6.455152, 4.371036, 7.191994], [3.517148, 0.399073, 7.196836], [4.719361, 4.065262, 5.535809], [1.717194, 0.181175, 5.560014], [3.732298, -1.250067, 5.323034], [8.207572, 4.52977, 5.479338], [5.292282, 0.704336, 5.519695], [8.516995, 2.784058, 13.221756]]}, "relaxed_by_dft_angstrom": {"symbols": ["Ni", "Ni", "Ni", "Ni", "Ni", "Ni", "Ni", "Ni", "Ni", "Ni", "Ni", "Ni", "Ni", "Ni", "Ni", "Ni", "Ni", "Ni", "Ni", "Ni", "Ni", "Ni", "Ni", "Ni", "Ni", "Ni", "Ni", "Ni", "Ni", "Ni", "Ni", "Ni", "Ni", "Ni", "Ni", "Ni", "Ni", "Ni", "Ni", "Ni", "Ni", "Ni", "Ni", "Ni", "Ni", "Ni", "Ni", "Ni", "Ni", "Ni", "Ni", "Ni", "Ni", "Ni", "Ni", "Ni", "Ni", "Ni", "Ni", "Ni", "Ni", "Ni", "Ni", "Ni", "Ni", "Ni", "Ni", "Ni", "Ni", "Ni", "Ni", "Ni", "Ni", "Ni", "Ni", "Ni", "Ni", "Ni", "Ni", "Ni", "Ni", "Ni", "Ni", "Ni", "Ni", "Ni", "Ni", "Ni", "Ni", "Ni", "Ni", "Ni", "Ni", "Ni", "Ni", "Ni", "Ni", "Ni", "Ni", "Ni", "O"], "cell": [[7.378801, -2.4596, 0.0], [2.4596, 7.378801, 0.0], [0.0, 0.0, 17.910358]], "positions": [[7.248586, 2.599858, 14.635764], [2.353996, 2.562883, 14.504283], [2.431628, 4.993406, 14.598528], [4.846478, 2.546365, 14.312923], [7.269885, 0.175302, 14.450873], [8.55773, 3.843172, 16.223049], [3.632672, 3.786419, 16.201303], [6.048208, 1.349567, 16.218804], [1.149178, 1.34235, 16.178688], [8.522924, 1.327529, 16.248227], [7.312577, -2.329702, 0.034485], [7.29854, 0.102781, 0.036395], [7.296457, 2.590563, 0.028525], [2.391816, 2.567356, 0.034422], [2.403062, 5.041582, 0.027451], [1.145393, 1.342118, 1.796684], [8.524749, 1.340289, 1.721638], [8.559557, 3.819728, 1.761043], [3.634044, 3.794324, 1.788459], [6.076279, 1.358083, 1.783095], [2.354057, 2.581296, 3.451499], [2.362552, 4.978709, 3.42272], [7.350504, -2.382671, 3.652979], [7.278634, 0.184175, 3.510123], [7.381984, 2.597721, 3.442167], [2.88845, 5.626706, 12.371325], [7.189978, -0.856723, 12.373788], [6.639257, 2.628264, 12.342842], [8.696125, 1.037809, 12.470773], [3.313845, 2.060249, 12.45148], [6.972709, 0.891359, 10.660374], [1.558426, 1.886894, 10.679736], [8.44292, 2.865156, 10.604429], [3.036011, 3.832783, 10.694128], [7.449618, -2.542014, 10.629239], [8.698032, 1.134456, 8.940969], [3.267161, 2.125343, 8.947645], [2.793423, 5.556155, 8.942701], [7.201047, -0.814115, 8.938195], [6.717154, 2.631006, 8.937961], [3.012318, 3.843415, 7.182431], [4.977849, 2.368075, 7.250835], [6.983837, 0.91001, 7.215098], [1.550203, 1.906197, 7.197265], [8.445937, 2.857762, 7.201438], [7.194399, -0.856509, 5.538022], [6.657132, 2.647381, 5.562855], [8.658331, 1.200587, 5.331243], [3.296732, 2.071108, 5.472153], [2.845333, 5.615272, 5.521973], [2.46884, 0.12388, 14.504804], [7.267294, 5.069876, 14.525849], [4.826854, 0.072494, 14.528141], [7.385298, -2.309778, 14.324438], [4.840612, 5.085283, 14.458745], [3.630972, 1.355758, 16.210655], [6.096504, -1.114611, 16.184201], [3.632292, 6.288915, 16.20762], [6.038355, 3.822478, 16.223484], [3.613074, -1.110619, 16.256079], [4.846051, 2.57917, 0.047143], [4.834806, 5.027704, 0.044819], [2.37762, 0.132426, 0.038355], [7.314771, 5.036995, 0.04021], [4.858521, 0.118206, 0.048009], [6.063942, 3.799684, 1.793794], [3.601041, -1.122807, 1.732065], [3.6398, 1.363602, 1.769285], [6.09727, -1.128614, 1.789787], [3.610421, 6.282079, 1.783682], [7.275685, 5.034259, 3.452876], [4.823659, 0.056628, 3.422718], [4.89368, 2.536123, 3.6508], [4.815722, 5.103075, 3.508925], [2.460835, 0.140689, 3.444704], [5.309316, 0.688746, 12.40736], [4.739307, 4.062606, 12.393987], [1.741596, 0.201468, 12.36562], [3.733636, -1.250487, 12.613483], [8.200694, 4.613099, 12.414153], [4.526334, 5.833372, 10.697168], [6.457046, 4.373286, 10.689179], [3.530158, 0.396381, 10.710988], [5.462188, -1.071994, 10.717054], [4.996613, 2.361295, 10.659155], [3.772536, -1.308691, 8.947685], [8.171564, 4.602922, 8.941736], [5.235221, 0.638683, 8.942658], [4.74648, 4.108341, 8.944391], [1.818377, 0.164986, 8.942024], [5.470147, -1.070512, 7.17993], [7.440969, -2.553198, 7.256721], [4.527397, 5.826313, 7.211926], [6.467163, 4.371125, 7.195951], [3.526493, 0.396709, 7.192441], [4.733705, 4.061364, 5.535304], [1.733107, 0.179729, 5.562462], [3.741721, -1.258867, 5.326052], [8.220272, 4.533183, 5.477606], [5.309783, 0.703237, 5.516195], [8.487325, 2.809067, 13.193138]]}}, {"cell": "Σ5(100) twist boundary with one O", "site": "interstitial, 4 neighbours at 1.79 Å and the next at 2.94, +0.2 µB", "energy_from_the_grain_eV": -1.201, "dft_version": "0.2.0", "k_mesh": [4, 4, 2], "energy_eV": -585085.8127150768, "stress_GPa": [[0.1074, -0.1609, -0.0], [-0.1609, -0.3216, 0.0], [-0.0, 0.0, -1.4984]], "total_site_moment_bohr_magnetons": 81.32, "start_made_by": "relaxation in the learned potential PET-MAD", "start_angstrom": {"symbols": ["Ni", "Ni", "Ni", "Ni", "Ni", "Ni", "Ni", "Ni", "Ni", "Ni", "Ni", "Ni", "Ni", "Ni", "Ni", "Ni", "Ni", "Ni", "Ni", "Ni", "Ni", "Ni", "Ni", "Ni", "Ni", "Ni", "Ni", "Ni", "Ni", "Ni", "Ni", "Ni", "Ni", "Ni", "Ni", "Ni", "Ni", "Ni", "Ni", "Ni", "Ni", "Ni", "Ni", "Ni", "Ni", "Ni", "Ni", "Ni", "Ni", "Ni", "Ni", "Ni", "Ni", "Ni", "Ni", "Ni", "Ni", "Ni", "Ni", "Ni", "Ni", "Ni", "Ni", "Ni", "Ni", "Ni", "Ni", "Ni", "Ni", "Ni", "Ni", "Ni", "Ni", "Ni", "Ni", "Ni", "Ni", "Ni", "Ni", "Ni", "Ni", "Ni", "Ni", "Ni", "Ni", "Ni", "Ni", "Ni", "Ni", "Ni", "Ni", "Ni", "Ni", "Ni", "Ni", "Ni", "Ni", "Ni", "Ni", "Ni", "O"], "cell": [[7.378801, -2.4596, 0.0], [2.4596, 7.378801, 0.0], [0.0, 0.0, 17.910358]], "positions": [[7.446829, 2.308574, 14.568691], [2.390188, 2.461294, 14.49867], [2.497129, 4.854641, 14.501383], [4.845085, 2.476554, 14.301314], [7.376866, -0.017805, 14.525977], [8.63875, 3.706662, 16.187987], [3.702061, 3.68983, 16.19706], [6.13836, 1.24982, 16.222766], [1.227475, 1.221543, 16.208388], [8.629366, 1.209006, 16.274123], [7.3802, -2.449985, 0.03765], [7.374065, 0.003164, 0.052628], [7.376284, 2.489871, 0.024478], [2.478042, 2.459297, 0.052664], [2.477521, 4.940571, 0.035577], [1.212374, 1.233397, 1.793072], [8.613283, 1.25004, 1.724184], [8.625813, 3.71594, 1.780519], [3.707486, 3.691025, 1.786683], [6.144048, 1.266544, 1.784977], [2.40338, 2.473967, 3.454054], [2.466049, 4.876825, 3.453619], [7.379451, -2.444369, 3.669131], [7.377504, 0.077602, 3.45379], [7.442656, 2.481599, 3.453309], [2.784799, 5.717651, 12.394036], [7.152456, -0.691035, 12.369441], [6.492278, 2.626759, 12.326727], [8.67446, 1.200096, 12.594104], [3.250422, 2.174549, 12.396748], [6.9038, 0.994674, 10.672651], [1.489334, 2.007119, 10.68703], [8.386883, 2.951064, 10.70743], [2.938043, 3.944502, 10.698358], [7.41837, -2.423983, 10.621296], [8.614431, 1.25271, 8.94741], [3.178939, 2.225664, 8.932396], [2.717555, 5.660672, 8.949483], [7.137634, -0.706129, 8.932432], [6.65749, 2.72947, 8.960582], [2.93442, 3.948713, 7.198376], [4.923992, 2.479803, 7.260877], [6.909284, 1.011466, 7.200082], [1.470141, 2.006697, 7.191987], [8.370966, 2.951403, 7.20454], [7.095723, -0.767744, 5.53127], [6.599432, 2.762675, 5.531751], [8.610462, 1.248667, 5.31593], [3.247472, 2.192603, 5.531006], [2.746624, 5.718551, 5.531441], [2.535887, 0.030949, 14.49867], [7.317647, 5.102868, 14.568691], [4.928011, 0.050447, 14.525977], [7.459792, -2.443911, 14.301314], [4.888547, 5.016402, 14.501383], [3.698601, 1.270698, 16.208388], [6.166516, -1.217179, 16.222766], [3.683614, 6.181214, 16.19706], [6.125727, 3.704782, 16.187987], [3.675511, -1.176363, 16.274123], [4.924676, 2.482628, 0.03765], [4.908155, 4.930472, 0.035577], [2.448033, 0.032945, 0.052664], [7.388192, 4.921572, 0.024478], [4.930812, 0.029478, 0.052628], [6.138664, 3.695504, 1.780519], [3.691593, -1.217397, 1.724184], [3.713702, 1.258844, 1.793072], [6.160828, -1.233903, 1.784977], [3.678189, 6.180019, 1.786683], [7.321821, 4.929843, 3.453309], [4.927372, -0.04496, 3.45379], [4.925426, 2.477012, 3.669131], [4.919627, 4.994218, 3.453619], [2.522695, 0.018276, 3.454054], [5.15242, 0.723677, 12.369441], [4.600877, 4.153392, 12.394036], [1.675654, 0.317693, 12.396748], [3.630416, -1.167453, 12.594104], [8.272198, 4.784684, 12.326727], [4.447632, 5.926541, 10.698358], [6.377593, 4.46038, 10.70743], [3.436742, 0.485122, 10.68703], [5.401077, -0.962032, 10.672651], [4.886506, 2.456626, 10.621296], [3.690445, -1.220067, 8.94741], [8.106986, 4.681974, 8.960582], [5.167242, 0.738772, 8.932432], [4.66812, 4.21037, 8.949483], [1.747137, 0.266577, 8.932396], [5.395593, -0.978824, 7.200082], [7.380884, -2.44716, 7.260877], [4.451255, 5.92233, 7.198376], [6.393509, 4.460041, 7.20454], [3.455935, 0.485544, 7.191987], [4.639051, 4.152492, 5.531441], [1.678604, 0.299639, 5.531006], [3.694414, -1.216024, 5.31593], [8.165044, 4.648768, 5.531751], [5.209153, 0.800386, 5.53127], [7.382238, 3.705721, 13.447709]]}, "relaxed_by_dft_angstrom": {"symbols": ["Ni", "Ni", "Ni", "Ni", "Ni", "Ni", "Ni", "Ni", "Ni", "Ni", "Ni", "Ni", "Ni", "Ni", "Ni", "Ni", "Ni", "Ni", "Ni", "Ni", "Ni", "Ni", "Ni", "Ni", "Ni", "Ni", "Ni", "Ni", "Ni", "Ni", "Ni", "Ni", "Ni", "Ni", "Ni", "Ni", "Ni", "Ni", "Ni", "Ni", "Ni", "Ni", "Ni", "Ni", "Ni", "Ni", "Ni", "Ni", "Ni", "Ni", "Ni", "Ni", "Ni", "Ni", "Ni", "Ni", "Ni", "Ni", "Ni", "Ni", "Ni", "Ni", "Ni", "Ni", "Ni", "Ni", "Ni", "Ni", "Ni", "Ni", "Ni", "Ni", "Ni", "Ni", "Ni", "Ni", "Ni", "Ni", "Ni", "Ni", "Ni", "Ni", "Ni", "Ni", "Ni", "Ni", "Ni", "Ni", "Ni", "Ni", "Ni", "Ni", "Ni", "Ni", "Ni", "Ni", "Ni", "Ni", "Ni", "Ni", "O"], "cell": [[7.378801, -2.4596, 0.0], [2.4596, 7.378801, 0.0], [0.0, 0.0, 17.910358]], "positions": [[7.459168, 2.309965, 14.572646], [2.387677, 2.466494, 14.497167], [2.494445, 4.857018, 14.50097], [4.853443, 2.471177, 14.298476], [7.375207, -0.002231, 14.522858], [8.638493, 3.711492, 16.196079], [3.705699, 3.687619, 16.193207], [6.12931, 1.248352, 16.220383], [1.226148, 1.225232, 16.204039], [8.625235, 1.216113, 16.27591], [7.38207, -2.44489, 0.036991], [7.375807, 0.010911, 0.052958], [7.373687, 2.490103, 0.02654], [2.478489, 2.457341, 0.049258], [2.476749, 4.939478, 0.033385], [1.213736, 1.234786, 1.792816], [8.613256, 1.251699, 1.724442], [8.626962, 3.71839, 1.781583], [3.706073, 3.690459, 1.784077], [6.141357, 1.265274, 1.784982], [2.402222, 2.474106, 3.455331], [2.467257, 4.878317, 3.452305], [7.381191, -2.444091, 3.668548], [7.377219, 0.079402, 3.454853], [7.443378, 2.481793, 3.454568], [2.781226, 5.71736, 12.394448], [7.141785, -0.702498, 12.37256], [6.48324, 2.635274, 12.322772], [8.664548, 1.200809, 12.596942], [3.25555, 2.177203, 12.398251], [6.910159, 0.988069, 10.675035], [1.486059, 2.004966, 10.691379], [8.38378, 2.947353, 10.699339], [2.933807, 3.944917, 10.702211], [7.4108, -2.42719, 10.619508], [8.61287, 1.247511, 8.948069], [3.177409, 2.224368, 8.935802], [2.717593, 5.66201, 8.951675], [7.134379, -0.713372, 8.932102], [6.659708, 2.728096, 8.95852], [2.935213, 3.947413, 7.200983], [4.92501, 2.481114, 7.260618], [6.910675, 1.008834, 7.200078], [1.470397, 2.00477, 7.192244], [8.370417, 2.948753, 7.203477], [7.094414, -0.769012, 5.530207], [6.59897, 2.763263, 5.530492], [8.611687, 1.247399, 5.316512], [3.248481, 2.192019, 5.529729], [2.746696, 5.716634, 5.532755], [2.538399, 0.025748, 14.497167], [7.305308, 5.101479, 14.572646], [4.929669, 0.034874, 14.522858], [7.451433, -2.438535, 14.298476], [4.89123, 5.014026, 14.50097], [3.699928, 1.267011, 16.204039], [6.175566, -1.21571, 16.220383], [3.679976, 6.183424, 16.193207], [6.125983, 3.699952, 16.196079], [3.679642, -1.183471, 16.27591], [4.922806, 2.477533, 0.036991], [4.908926, 4.931566, 0.033385], [2.447587, 0.034901, 0.049258], [7.390789, 4.92134, 0.02654], [4.92907, 0.021731, 0.052958], [6.137514, 3.693053, 1.781583], [3.69162, -1.219057, 1.724442], [3.71234, 1.257456, 1.792816], [6.16352, -1.232632, 1.784982], [3.679603, 6.180584, 1.784077], [7.321099, 4.92965, 3.454568], [4.927657, -0.04676, 3.454853], [4.923686, 2.476733, 3.668548], [4.918418, 4.992726, 3.452305], [2.523854, 0.018136, 3.455331], [5.163091, 0.735141, 12.37256], [4.604449, 4.153683, 12.394448], [1.670525, 0.315039, 12.398251], [3.640328, -1.168167, 12.596942], [8.281237, 4.776169, 12.322772], [4.451868, 5.926127, 10.702211], [6.380696, 4.464091, 10.699339], [3.440016, 0.487276, 10.691379], [5.394717, -0.955427, 10.675035], [4.894076, 2.459833, 10.619508], [3.692006, -1.214869, 8.948069], [8.104769, 4.683347, 8.95852], [5.170498, 0.746014, 8.932102], [4.668082, 4.209034, 8.951675], [1.748667, 0.267874, 8.935802], [5.394201, -0.976192, 7.200078], [7.379866, -2.448472, 7.260618], [4.450463, 5.923631, 7.200983], [6.39406, 4.462691, 7.203477], [3.455678, 0.487472, 7.192244], [4.638979, 4.154409, 5.532755], [1.677594, 0.300223, 5.529729], [3.693189, -1.214757, 5.316512], [8.165507, 4.648181, 5.530492], [5.210462, 0.801654, 5.530207], [7.382238, 3.705722, 13.447709]]}}, {"cell": "Σ5(100) twist boundary with one O", "site": "in place of one Ni, 1.1 Å from site 1, with like sites only 2.27 Å apart, 4 neighbours at 1.90–1.97 Å and the next at 2.63, +0.2 µB", "energy_from_the_grain_eV": -0.947, "dft_version": "0.2.0", "k_mesh": [4, 4, 2], "energy_eV": -579240.3094264371, "stress_GPa": [[1.9869, 0.0705, 0.1975], [0.0705, 1.8951, 0.5729], [0.1975, 0.5729, 0.5469]], "total_site_moment_bohr_magnetons": 81.31, "start_made_by": "relaxation in the learned potential PET-MAD", "start_angstrom": {"symbols": ["Ni", "Ni", "Ni", "Ni", "Ni", "Ni", "Ni", "Ni", "Ni", "Ni", "Ni", "Ni", "Ni", "Ni", "Ni", "Ni", "Ni", "Ni", "Ni", "Ni", "Ni", "Ni", "Ni", "Ni", "Ni", "Ni", "O", "Ni", "Ni", "Ni", "Ni", "Ni", "Ni", "Ni", "Ni", "Ni", "Ni", "Ni", "Ni", "Ni", "Ni", "Ni", "Ni", "Ni", "Ni", "Ni", "Ni", "Ni", "Ni", "Ni", "Ni", "Ni", "Ni", "Ni", "Ni", "Ni", "Ni", "Ni", "Ni", "Ni", "Ni", "Ni", "Ni", "Ni", "Ni", "Ni", "Ni", "Ni", "Ni", "Ni", "Ni", "Ni", "Ni", "Ni", "Ni", "Ni", "Ni", "Ni", "Ni", "Ni", "Ni", "Ni", "Ni", "Ni", "Ni", "Ni", "Ni", "Ni", "Ni", "Ni", "Ni", "Ni", "Ni", "Ni", "Ni", "Ni", "Ni", "Ni", "Ni", "Ni"], "cell": [[7.378801, -2.4596, 0.0], [2.4596, 7.378801, 0.0], [0.0, 0.0, 17.910358]], "positions": [[7.417064, 2.299932, 14.535774], [2.371104, 2.2795, 14.455543], [2.518381, 4.71919, 14.446618], [4.884779, 2.414825, 14.31867], [7.320366, -0.209852, 14.254727], [8.621847, 3.542793, 16.167149], [3.674745, 3.535924, 16.177781], [6.134095, 1.07584, 16.129894], [1.18069, 1.088733, 16.169086], [8.591871, 1.057958, 16.182757], [7.359833, -2.596718, 0.010003], [7.352156, -0.143828, 0.010632], [7.36573, 2.318004, 0.001988], [2.453138, 2.309538, 0.010794], [2.452188, 4.782493, 0.010117], [1.206951, 1.089027, 1.755046], [8.612101, 1.100336, 1.715537], [8.615322, 3.563858, 1.783698], [3.67961, 3.535994, 1.770345], [6.121737, 1.110775, 1.764796], [2.376483, 2.294916, 3.485595], [2.480935, 4.747666, 3.48772], [7.362394, -2.521988, 3.647301], [7.382788, -0.066993, 3.41727], [7.412034, 2.304905, 3.430693], [2.712216, 5.833257, 12.409216], [7.068398, 0.304985, 12.459189], [6.619093, 3.124635, 12.539541], [8.607619, 1.3703, 12.594688], [3.289015, 2.307818, 12.389318], [6.941594, 1.15391, 10.725704], [1.522312, 2.091476, 10.691183], [8.369667, 3.141907, 10.750321], [2.928077, 4.077951, 10.70758], [7.414652, -2.293033, 10.668731], [8.623089, 1.385615, 8.971921], [3.222252, 2.347023, 8.970612], [2.721693, 5.794235, 8.969693], [7.155363, -0.579929, 8.964576], [6.679677, 2.864029, 8.976835], [2.947104, 4.078413, 7.233541], [4.951487, 2.600054, 7.273118], [6.917983, 1.14562, 7.207024], [1.492712, 2.122007, 7.224364], [8.37993, 3.078285, 7.199361], [7.105029, -0.64452, 5.563137], [6.619035, 2.921927, 5.478003], [8.606305, 1.305525, 5.337349], [3.277016, 2.354714, 5.561625], [2.750765, 5.814956, 5.521593], [2.454971, -0.161404, 14.514518], [7.322288, 4.754015, 14.465112], [4.850057, -0.167321, 14.481487], [7.369062, -2.638547, 14.345795], [4.956741, 4.850132, 14.538376], [3.679328, 1.107231, 16.163368], [6.146049, -1.379175, 16.135847], [3.674658, 6.016224, 16.196282], [6.130799, 3.534622, 16.192091], [3.694615, -1.365426, 16.242872], [4.90528, 2.311676, 0.00747], [4.900122, 4.772256, 0.020952], [2.445851, -0.120803, 0.018248], [7.389648, 4.766244, 0.0128], [4.926707, -0.124237, 0.005938], [6.130949, 3.543452, 1.74968], [3.69937, -1.357895, 1.709733], [3.697093, 1.107262, 1.783944], [6.140831, -1.37988, 1.774038], [3.659405, 6.029818, 1.759284], [7.295676, 4.756351, 3.481776], [4.936728, -0.169654, 3.487471], [4.90367, 2.399231, 3.645083], [4.925785, 4.850847, 3.409009], [2.490553, -0.157697, 3.425061], [5.282284, 0.928376, 12.461468], [4.571586, 4.295991, 12.395948], [1.626464, 0.482534, 12.479673], [3.672886, -1.155311, 12.610026], [8.27878, 4.953959, 12.40524], [4.439376, 6.079834, 10.744834], [6.402083, 4.622111, 10.721226], [3.477105, 0.602499, 10.764262], [5.420632, -0.840611, 10.703139], [4.958851, 2.622872, 10.689675], [3.697021, -1.070951, 8.969375], [8.126348, 4.821927, 8.966412], [5.192709, 0.876507, 8.98023], [4.685799, 4.348368, 8.979904], [1.76336, 0.39076, 8.964865], [5.404689, -0.841042, 7.229101], [7.410964, -2.324153, 7.267108], [4.459395, 6.06288, 7.206163], [6.403772, 4.582864, 7.224], [3.468909, 0.617385, 7.195838], [4.642389, 4.275992, 5.556868], [1.703811, 0.461442, 5.475354], [3.686064, -1.153623, 5.334448], [8.192957, 4.812432, 5.559937], [5.213774, 0.897477, 5.518576]]}, "relaxed_by_dft_angstrom": {"symbols": ["Ni", "Ni", "Ni", "Ni", "Ni", "Ni", "Ni", "Ni", "Ni", "Ni", "Ni", "Ni", "Ni", "Ni", "Ni", "Ni", "Ni", "Ni", "Ni", "Ni", "Ni", "Ni", "Ni", "Ni", "Ni", "Ni", "O", "Ni", "Ni", "Ni", "Ni", "Ni", "Ni", "Ni", "Ni", "Ni", "Ni", "Ni", "Ni", "Ni", "Ni", "Ni", "Ni", "Ni", "Ni", "Ni", "Ni", "Ni", "Ni", "Ni", "Ni", "Ni", "Ni", "Ni", "Ni", "Ni", "Ni", "Ni", "Ni", "Ni", "Ni", "Ni", "Ni", "Ni", "Ni", "Ni", "Ni", "Ni", "Ni", "Ni", "Ni", "Ni", "Ni", "Ni", "Ni", "Ni", "Ni", "Ni", "Ni", "Ni", "Ni", "Ni", "Ni", "Ni", "Ni", "Ni", "Ni", "Ni", "Ni", "Ni", "Ni", "Ni", "Ni", "Ni", "Ni", "Ni", "Ni", "Ni", "Ni", "Ni"], "cell": [[7.378801, -2.4596, 0.0], [2.4596, 7.378801, 0.0], [0.0, 0.0, 17.910358]], "positions": [[7.415468, 2.264556, 14.525586], [2.389818, 2.22485, 14.464828], [2.514598, 4.675544, 14.421237], [4.901127, 2.361089, 14.330628], [7.356725, -0.26676, 14.254367], [8.617326, 3.496509, 16.168863], [3.683303, 3.492409, 16.172459], [6.140776, 1.038577, 16.141191], [1.173052, 1.042916, 16.155622], [8.6026, 1.00884, 16.176366], [7.366516, -2.64747, 0.008166], [7.360702, -0.185724, 0.0074], [7.371728, 2.275449, 0.005822], [2.46195, 2.26581, 0.00707], [2.447621, 4.734711, 0.006201], [1.208919, 1.040441, 1.74747], [8.623948, 1.049087, 1.718827], [8.616402, 3.518993, 1.785245], [3.68646, 3.495585, 1.769742], [6.128675, 1.067021, 1.761142], [2.379851, 2.245219, 3.485423], [2.493832, 4.704625, 3.506292], [7.366843, -2.564441, 3.628822], [7.390766, -0.118534, 3.404047], [7.413606, 2.259625, 3.43602], [2.729257, 5.887197, 12.413721], [7.054215, 0.298422, 12.461568], [6.623791, 3.140597, 12.550505], [8.600993, 1.420413, 12.563773], [3.271786, 2.392895, 12.393508], [6.923178, 1.195201, 10.708403], [1.519272, 2.150062, 10.688171], [8.376781, 3.182124, 10.757309], [2.933623, 4.122106, 10.701543], [7.420741, -2.246429, 10.665659], [8.617804, 1.439185, 8.973171], [3.213856, 2.398066, 8.969303], [2.718836, 5.845331, 8.965752], [7.149904, -0.539448, 8.966576], [6.675493, 2.890074, 8.993013], [2.941625, 4.120786, 7.242701], [4.952061, 2.652158, 7.270691], [6.908346, 1.185292, 7.209123], [1.487944, 2.171079, 7.221419], [8.371258, 3.125214, 7.200258], [7.093949, -0.587412, 5.576274], [6.614011, 2.967118, 5.459633], [8.605969, 1.34515, 5.354896], [3.275937, 2.40194, 5.556065], [2.742759, 5.848734, 5.520843], [2.459645, -0.211057, 14.505826], [7.313639, 4.710166, 14.467584], [4.876707, -0.209318, 14.476295], [7.358085, -2.67589, 14.381209], [4.949955, 4.78989, 14.544984], [3.680969, 1.056915, 16.161439], [6.14767, -1.414659, 16.14771], [3.674709, 5.964554, 16.193042], [6.131324, 3.489065, 16.197064], [3.698681, -1.413982, 16.237543], [4.910051, 2.260951, 0.006949], [4.900666, 4.727993, 0.022904], [2.449896, -0.167503, 0.014176], [7.395352, 4.725795, 0.012653], [4.923236, -0.171726, 0.009542], [6.132471, 3.496753, 1.745567], [3.707894, -1.407252, 1.713917], [3.698621, 1.06052, 1.784954], [6.148511, -1.417313, 1.773175], [3.662797, 5.983745, 1.753794], [7.299189, 4.707433, 3.481411], [4.950895, -0.210813, 3.506479], [4.907984, 2.358307, 3.630563], [4.931944, 4.800858, 3.39534], [2.490985, -0.202584, 3.431845], [5.26026, 0.95857, 12.454093], [4.591712, 4.355315, 12.372716], [1.595621, 0.576136, 12.51829], [3.680936, -1.102579, 12.592569], [8.279963, 4.995796, 12.419492], [4.433264, 6.127367, 10.74424], [6.403456, 4.671008, 10.72712], [3.455477, 0.664592, 10.770978], [5.401043, -0.80402, 10.688905], [4.956687, 2.671386, 10.69522], [3.693531, -1.017717, 8.969576], [8.115602, 4.857404, 8.971341], [5.181514, 0.928912, 8.979506], [4.693008, 4.394474, 8.979021], [1.75918, 0.436326, 8.966306], [5.39763, -0.803384, 7.237051], [7.412727, -2.270737, 7.264897], [4.4559, 6.104249, 7.206804], [6.402066, 4.623322, 7.222144], [3.460802, 0.666746, 7.198436], [4.635756, 4.327406, 5.569154], [1.693626, 0.508819, 5.455933], [3.685001, -1.115832, 5.350149], [8.193182, 4.860838, 5.555743], [5.202845, 0.931802, 5.519298]]}}], "run_times": ["r²SCAN equation of state in the DFT code (1 atoms): 30 s on 16 vCPUs (AMD EPYC).", "vibrations with the learned potential PET-OMat (108 atoms): 71 s on 16 vCPUs (AMD EPYC).", "search for sites, and vibrations, with the learned potential PET-MAD, 4 runs (88 to 108 atoms): 299 to 1,059 s each on 16 vCPUs (AMD EPYC, Intel Xeon).", "r²SCAN relaxation, 5 runs (100 to 109 atoms): 260 to 3,467 s each on 16 vCPUs (AMD EPYC, Intel Xeon).", "r²SCAN relaxation, 14 runs (88 to 108 atoms): 182 to 5,394 s each on 60 vCPUs (AMD EPYC).", "search for the boundary's structure with the learned potential PET-OMat, 3 runs (88 to 100 atoms): 43 to 80 s each on 16 vCPUs (AMD EPYC, Intel Xeon)."]}